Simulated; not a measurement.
{"material": "O in Ag at 850 K", "family": "solutes at the grain boundaries of a chip's metals", "design": {"metal": "Ag", "solute": "O", "kelvin": 850}, "subject": "A solute's segregation to high-angle grain boundaries of a metal", "method": "The DFT code: r²SCAN with PAW at 420 eV and Gaussian smearing of 0.2 eV, extrapolated to none, with spin where the host is Ni, and a starting spin on solutes that may keep one. One solute lies in a cube of 108 atoms, or at one of three high-angle boundaries in a periodic bicrystal of 88 to 100. The learned potential PET-OMat (or PET-MAD, for O and F in Ni) picks up to four sites at each, and DFT relaxes them. The boundaries' widths, the harmonic vibrations and the thermal expansion come from such a potential. White and Coghlan's isotherm combines the sites. Each energy is corrected, from DFT's stress, for the strain that the cell would release if the grain could swell or the boundary widen. The boundary's stiffness is the potential's.", "check_against_measurements": {"summary": "Fourteen pairs, eleven in Cu or Ni and one each in Al, Pt and Nb, were compared with tracer diffusion, Auger spectra, microanalysis and boundary energies (among them Divinski and co-workers' on Ag, Bi, Ge and Ni in Cu), whose methods can differ by 0.3 eV, and by 0.9 for Fe in Cu. The change between two solutes, which was tested only in Cu and Ni, was 0.28 eV off, against 0.46 for predicting no change (in Cu alone, 0.27 against 0.34), with 17 of 18 large changes in the right direction, and our values were on average 0.2 eV too strong, and up to 0.5, or 0.7 for Co in Nb, a metal that isn't offered because one of our boundaries in it is unsound. The measured values were about 0.6 of ours, so the error grows with the strength, and none stronger than −1.1 eV was checked outside Fe. In Fe, which isn't offered, ten pairs did worse than predicting no change (0.55 against 0.35). Six more pairs, whose measurements are probably only bounds, came out 0.2 to 0.7 eV stronger than those, and nothing checks a solute in Ag, the deepest site or the added volume. The clean boundaries' energies, which the reports print, failed a check against hot metals (0.92 J/m² in Cu, against 0.63).", "properties": {"free energy of segregation to the boundaries": {"bar": "missed, with an error in a change of 0.28 eV on the fourteen pairs that we picked after seeing the measurements and before calculating, which is just at the bar and beats the 0.46 of predicting no change, and of 0.47 eV, with 12 of 18 large changes in the right direction, under the rules as first written, where predicting no change gives 0.39", "least_change_taken_as_resolved": "0.55 eV"}}, "failed": {"a clean boundary's energy": "an error in a change of 0.60 in the logarithm, against a bar of 0.30 and 0.50 for predicting no change"}}, "limits": "Three ordered boundaries stand for a polycrystal's. The sites fill independently, so solutes neither attract nor repel one another, beyond their own images 7 to 10 Å away. Whether the solute would dissolve or precipitate isn't tested. A site is set aside if the boundary rebuilds around it and stays so without the solute. In the small cell one grain can slide about 1 Å towards a solute. Such sites are kept, and their number is rough. A solute with no preference comes out near −0.05 eV, since the sites that are counted can make several monolayers. A solute with spin starts from one state in each cell, and no lower one is sought. In test cells of non-magnetic metals, of which only Cu's had a grain boundary, other starts lowered none by more than 0.13 eV, except Co in Au (0.7 eV).", "values": [{"property": "volume that one dissolved atom adds", "value": 13.242, "unit": "Å³"}, {"property": "free energy of segregation to the boundaries", "value": -0.281, "unit": "eV"}, {"property": "segregation energy at the deepest site that was calculated", "value": -0.703, "unit": "eV"}], "free_energy_of_segregation_eV_by_kelvin": {"400": -0.469, "500": -0.425, "600": -0.382, "700": -0.341, "800": -0.301, "900": -0.261}, "report": "Ag is fcc here, with a = 4.105 Å and a bulk modulus of 102 GPa.\nIn the grain, O (interstitial, 6 neighbours at 2.24 Å and the next at 3.57) changes the volume by +13.24 Å³, or +77% of one Ag atom's. The learned potential PET-OMat relaxed that cell, and r²SCAN's forces on it were too small to ask for a further step.\nAnother site there (interstitial, 4 neighbours at 2.11 Å and the next at 3.43) is 0.37 eV higher.\nAnother site there (in place of one Ag, 3 neighbours at 2.29 Å and the next at 2.99) is 0.49 eV higher.\nThe energy to move one O from the grain to each site, without vibrations, so that a negative one attracts it. The learned potential PET-OMat picked and first relaxed these sites, and r²SCAN in the DFT code relaxed them further wherever its forces asked for that. A site's number names a place in that clean boundary, and is the same for every solute in this metal. Its count can take in other sites that are nearly alike.\n  Σ5(210) tilt, clean 0.58 J/m² at 0 K:\n    -0.70 eV, counted as 5.3 sites/nm² (interstitial, 7 neighbours at 2.35–2.48 Å and the next at 3.28)\n    -0.68 eV, counted as 5.3 sites/nm² (interstitial, 5 neighbours at 2.24–2.29 Å and the next at 3.32)\n    -0.55 eV, counted as 5.3 sites/nm² (interstitial, 6 neighbours at 2.30–2.33 Å and the next at 3.70)\n    -0.52 eV, counted as 5.3 sites/nm² (in place of one Ag, 0.4 Å from site 1, with like sites only 2.62 Å apart, 7 neighbours at 2.31–2.72 Å and the next at 3.37)\n    Sites set aside, since the metal stayed rebuilt in the potential once the solute was gone: 1.\n  Σ9(221) tilt, clean 0.45 J/m² at 0 K:\n    -0.66 eV, counted as 4.0 sites/nm² (interstitial, with like sites only 2.89 Å apart, 8 neighbours at 2.27–2.64 Å and the next at 3.62)\n    -0.65 eV, counted as 4.0 sites/nm² (interstitial, with like sites only 2.89 Å apart, 8 neighbours at 2.28–2.82 Å and the next at 3.64)\n    -0.50 eV, counted as 4.0 sites/nm² (interstitial, with like sites only 2.89 Å apart, 5 neighbours at 2.22–2.33 Å and the next at 3.05)\n    -0.28 eV, counted as 7.9 sites/nm² (in place of one Ag, 1.0 Å from site 1, with like sites only 2.90 Å apart, 5 neighbours at 2.31–2.34 Å and the next at 3.09)\n  Σ5(100) twist, clean 0.47 J/m² at 0 K:\n    -0.66 eV, counted as 9.5 sites/nm² (interstitial, 6 neighbours at 2.28–2.41 Å and the next at 2.97)\n    -0.62 eV, counted as 19.0 sites/nm² (interstitial, 6 neighbours at 2.26–2.40 Å and the next at 2.94)\n    -0.28 eV, counted as 9.5 sites/nm² (in place of one Ag, with the grains slid, 5 neighbours at 2.26–2.44 Å and the next at 2.75)\nTo the three boundaries together, at 850 K and a quarter of a monolayer, the free energy of segregation is -0.28 eV. It would be -0.67 without the vibrations and thermal expansion, which are the learned potential's, on the structures that it relaxed.", "cells": [{"cell": "clean grain", "dft_version": "0.2.0", "k_mesh": [6, 6, 6], "energy_eV": -821225.5032094361, "stress_GPa": [[0.0319, -0.0, 0.0], [-0.0, 0.0319, -0.0], [0.0, -0.0, 0.0319]], "total_site_moment_bohr_magnetons": 0.0, "start_made_by": "the ideal lattice", "start_angstrom": {"symbols": ["Ag", "Ag", "Ag", "Ag", "Ag", "Ag", "Ag", "Ag", "Ag", "Ag", "Ag", "Ag", "Ag", "Ag", "Ag", "Ag", "Ag", "Ag", "Ag", "Ag", "Ag", "Ag", "Ag", "Ag", "Ag", "Ag", "Ag", "Ag", "Ag", "Ag", "Ag", "Ag", "Ag", "Ag", "Ag", "Ag", "Ag", "Ag", "Ag", "Ag", "Ag", "Ag", "Ag", "Ag", "Ag", "Ag", "Ag", "Ag", "Ag", "Ag", "Ag", "Ag", "Ag", "Ag", "Ag", "Ag", "Ag", "Ag", "Ag", "Ag", "Ag", "Ag", "Ag", "Ag", "Ag", "Ag", "Ag", "Ag", "Ag", "Ag", "Ag", "Ag", "Ag", "Ag", "Ag", "Ag", "Ag", "Ag", "Ag", "Ag", "Ag", "Ag", "Ag", "Ag", "Ag", "Ag", "Ag", "Ag", "Ag", "Ag", "Ag", "Ag", "Ag", "Ag", "Ag", "Ag", "Ag", "Ag", "Ag", "Ag", "Ag", "Ag", "Ag", "Ag", "Ag", "Ag", "Ag", "Ag"], "cell": [[12.3144, 0.0, 0.0], [0.0, 12.3144, 0.0], [0.0, 0.0, 12.3144]], "positions": [[0.0, 0.0, 0.0], [0.0, 2.0524, 2.0524], [2.0524, 0.0, 2.0524], [2.0524, 2.0524, 0.0], [0.0, 0.0, 4.1048], [0.0, 2.0524, 6.1572], [2.0524, 0.0, 6.1572], [2.0524, 2.0524, 4.1048], [0.0, 0.0, 8.2096], [0.0, 2.0524, 10.262], [2.0524, 0.0, 10.262], [2.0524, 2.0524, 8.2096], [0.0, 4.1048, 0.0], [0.0, 6.1572, 2.0524], [2.0524, 4.1048, 2.0524], [2.0524, 6.1572, 0.0], [0.0, 4.1048, 4.1048], [0.0, 6.1572, 6.1572], [2.0524, 4.1048, 6.1572], [2.0524, 6.1572, 4.1048], [0.0, 4.1048, 8.2096], [0.0, 6.1572, 10.262], [2.0524, 4.1048, 10.262], [2.0524, 6.1572, 8.2096], [0.0, 8.2096, 0.0], [0.0, 10.262, 2.0524], [2.0524, 8.2096, 2.0524], [2.0524, 10.262, 0.0], [0.0, 8.2096, 4.1048], [0.0, 10.262, 6.1572], [2.0524, 8.2096, 6.1572], [2.0524, 10.262, 4.1048], [0.0, 8.2096, 8.2096], [0.0, 10.262, 10.262], [2.0524, 8.2096, 10.262], [2.0524, 10.262, 8.2096], [4.1048, 0.0, 0.0], [4.1048, 2.0524, 2.0524], [6.1572, 0.0, 2.0524], [6.1572, 2.0524, 0.0], [4.1048, 0.0, 4.1048], [4.1048, 2.0524, 6.1572], [6.1572, 0.0, 6.1572], [6.1572, 2.0524, 4.1048], [4.1048, 0.0, 8.2096], [4.1048, 2.0524, 10.262], [6.1572, 0.0, 10.262], [6.1572, 2.0524, 8.2096], [4.1048, 4.1048, 0.0], [4.1048, 6.1572, 2.0524], [6.1572, 4.1048, 2.0524], [6.1572, 6.1572, 0.0], [4.1048, 4.1048, 4.1048], [4.1048, 6.1572, 6.1572], [6.1572, 4.1048, 6.1572], [6.1572, 6.1572, 4.1048], [4.1048, 4.1048, 8.2096], [4.1048, 6.1572, 10.262], [6.1572, 4.1048, 10.262], [6.1572, 6.1572, 8.2096], [4.1048, 8.2096, 0.0], [4.1048, 10.262, 2.0524], [6.1572, 8.2096, 2.0524], [6.1572, 10.262, 0.0], [4.1048, 8.2096, 4.1048], [4.1048, 10.262, 6.1572], [6.1572, 8.2096, 6.1572], [6.1572, 10.262, 4.1048], [4.1048, 8.2096, 8.2096], [4.1048, 10.262, 10.262], [6.1572, 8.2096, 10.262], [6.1572, 10.262, 8.2096], [8.2096, 0.0, 0.0], [8.2096, 2.0524, 2.0524], [10.262, 0.0, 2.0524], [10.262, 2.0524, 0.0], [8.2096, 0.0, 4.1048], [8.2096, 2.0524, 6.1572], [10.262, 0.0, 6.1572], [10.262, 2.0524, 4.1048], [8.2096, 0.0, 8.2096], [8.2096, 2.0524, 10.262], [10.262, 0.0, 10.262], [10.262, 2.0524, 8.2096], [8.2096, 4.1048, 0.0], [8.2096, 6.1572, 2.0524], [10.262, 4.1048, 2.0524], [10.262, 6.1572, 0.0], [8.2096, 4.1048, 4.1048], [8.2096, 6.1572, 6.1572], [10.262, 4.1048, 6.1572], [10.262, 6.1572, 4.1048], [8.2096, 4.1048, 8.2096], [8.2096, 6.1572, 10.262], [10.262, 4.1048, 10.262], [10.262, 6.1572, 8.2096], [8.2096, 8.2096, 0.0], [8.2096, 10.262, 2.0524], [10.262, 8.2096, 2.0524], [10.262, 10.262, 0.0], [8.2096, 8.2096, 4.1048], [8.2096, 10.262, 6.1572], [10.262, 8.2096, 6.1572], [10.262, 10.262, 4.1048], [8.2096, 8.2096, 8.2096], [8.2096, 10.262, 10.262], [10.262, 8.2096, 10.262], [10.262, 10.262, 8.2096]]}, "relaxed_by_dft_angstrom": {"symbols": ["Ag", "Ag", "Ag", "Ag", "Ag", "Ag", "Ag", "Ag", "Ag", "Ag", "Ag", "Ag", "Ag", "Ag", "Ag", "Ag", "Ag", "Ag", "Ag", "Ag", "Ag", "Ag", "Ag", "Ag", "Ag", "Ag", "Ag", "Ag", "Ag", "Ag", "Ag", "Ag", "Ag", "Ag", "Ag", "Ag", "Ag", "Ag", "Ag", "Ag", "Ag", "Ag", "Ag", "Ag", "Ag", "Ag", "Ag", "Ag", "Ag", "Ag", "Ag", "Ag", "Ag", "Ag", "Ag", "Ag", "Ag", "Ag", "Ag", "Ag", "Ag", "Ag", "Ag", "Ag", "Ag", "Ag", "Ag", "Ag", "Ag", "Ag", "Ag", "Ag", "Ag", "Ag", "Ag", "Ag", "Ag", "Ag", "Ag", "Ag", "Ag", "Ag", "Ag", "Ag", "Ag", "Ag", "Ag", "Ag", "Ag", "Ag", "Ag", "Ag", "Ag", "Ag", "Ag", "Ag", "Ag", "Ag", "Ag", "Ag", "Ag", "Ag", "Ag", "Ag", "Ag", "Ag", "Ag", "Ag"], "cell": [[12.3144, 0.0, 0.0], [0.0, 12.3144, 0.0], [0.0, 0.0, 12.3144]], "positions": [[0.0, 0.0, 0.0], [0.0, 2.0524, 2.0524], [2.0524, 0.0, 2.0524], [2.0524, 2.0524, 0.0], [0.0, 0.0, 4.1048], [0.0, 2.0524, 6.1572], [2.0524, 0.0, 6.1572], [2.0524, 2.0524, 4.1048], [0.0, 0.0, 8.2096], [0.0, 2.0524, 10.262], [2.0524, 0.0, 10.262], [2.0524, 2.0524, 8.2096], [0.0, 4.1048, 0.0], [0.0, 6.1572, 2.0524], [2.0524, 4.1048, 2.0524], [2.0524, 6.1572, 0.0], [0.0, 4.1048, 4.1048], [0.0, 6.1572, 6.1572], [2.0524, 4.1048, 6.1572], [2.0524, 6.1572, 4.1048], [0.0, 4.1048, 8.2096], [0.0, 6.1572, 10.262], [2.0524, 4.1048, 10.262], [2.0524, 6.1572, 8.2096], [0.0, 8.2096, 0.0], [0.0, 10.262, 2.0524], [2.0524, 8.2096, 2.0524], [2.0524, 10.262, 0.0], [0.0, 8.2096, 4.1048], [0.0, 10.262, 6.1572], [2.0524, 8.2096, 6.1572], [2.0524, 10.262, 4.1048], [0.0, 8.2096, 8.2096], [0.0, 10.262, 10.262], [2.0524, 8.2096, 10.262], [2.0524, 10.262, 8.2096], [4.1048, 0.0, 0.0], [4.1048, 2.0524, 2.0524], [6.1572, 0.0, 2.0524], [6.1572, 2.0524, 0.0], [4.1048, 0.0, 4.1048], [4.1048, 2.0524, 6.1572], [6.1572, 0.0, 6.1572], [6.1572, 2.0524, 4.1048], [4.1048, 0.0, 8.2096], [4.1048, 2.0524, 10.262], [6.1572, 0.0, 10.262], [6.1572, 2.0524, 8.2096], [4.1048, 4.1048, 0.0], [4.1048, 6.1572, 2.0524], [6.1572, 4.1048, 2.0524], [6.1572, 6.1572, 0.0], [4.1048, 4.1048, 4.1048], [4.1048, 6.1572, 6.1572], [6.1572, 4.1048, 6.1572], [6.1572, 6.1572, 4.1048], [4.1048, 4.1048, 8.2096], [4.1048, 6.1572, 10.262], [6.1572, 4.1048, 10.262], [6.1572, 6.1572, 8.2096], [4.1048, 8.2096, 0.0], [4.1048, 10.262, 2.0524], [6.1572, 8.2096, 2.0524], [6.1572, 10.262, 0.0], [4.1048, 8.2096, 4.1048], [4.1048, 10.262, 6.1572], [6.1572, 8.2096, 6.1572], [6.1572, 10.262, 4.1048], [4.1048, 8.2096, 8.2096], [4.1048, 10.262, 10.262], [6.1572, 8.2096, 10.262], [6.1572, 10.262, 8.2096], [8.2096, 0.0, 0.0], [8.2096, 2.0524, 2.0524], [10.262, 0.0, 2.0524], [10.262, 2.0524, 0.0], [8.2096, 0.0, 4.1048], [8.2096, 2.0524, 6.1572], [10.262, 0.0, 6.1572], [10.262, 2.0524, 4.1048], [8.2096, 0.0, 8.2096], [8.2096, 2.0524, 10.262], [10.262, 0.0, 10.262], [10.262, 2.0524, 8.2096], [8.2096, 4.1048, 0.0], [8.2096, 6.1572, 2.0524], [10.262, 4.1048, 2.0524], [10.262, 6.1572, 0.0], [8.2096, 4.1048, 4.1048], [8.2096, 6.1572, 6.1572], [10.262, 4.1048, 6.1572], [10.262, 6.1572, 4.1048], [8.2096, 4.1048, 8.2096], [8.2096, 6.1572, 10.262], [10.262, 4.1048, 10.262], [10.262, 6.1572, 8.2096], [8.2096, 8.2096, 0.0], [8.2096, 10.262, 2.0524], [10.262, 8.2096, 2.0524], [10.262, 10.262, 0.0], [8.2096, 8.2096, 4.1048], [8.2096, 10.262, 6.1572], [10.262, 8.2096, 6.1572], [10.262, 10.262, 4.1048], [8.2096, 8.2096, 8.2096], [8.2096, 10.262, 10.262], [10.262, 8.2096, 10.262], [10.262, 10.262, 8.2096]]}}, {"cell": "grain with one O", "site": "interstitial, 6 neighbours at 2.24 Å and the next at 3.57", "energy_from_the_grain_eV": 0.0, "k_mesh": [6, 6, 6], "energy_eV": -821791.3746448563, "stress_GPa": [[-0.6928, 0.0, -0.0], [0.0, -0.6928, -0.0], [-0.0, -0.0, -0.6928]], "total_site_moment_bohr_magnetons": 0.0, "start_made_by": "relaxation in the learned potential PET-OMat", "start_angstrom": {"symbols": ["Ag", "Ag", "Ag", "Ag", "Ag", "Ag", "Ag", "Ag", "Ag", "Ag", "Ag", "Ag", "Ag", "Ag", "Ag", "Ag", "Ag", "Ag", "Ag", "Ag", "Ag", "Ag", "Ag", "Ag", "Ag", "Ag", "Ag", "Ag", "Ag", "Ag", "Ag", "Ag", "Ag", "Ag", "Ag", "Ag", "Ag", "Ag", "Ag", "Ag", "Ag", "Ag", "Ag", "Ag", "Ag", "Ag", "Ag", "Ag", "Ag", "Ag", "Ag", "Ag", "Ag", "Ag", "Ag", "Ag", "Ag", "Ag", "Ag", "Ag", "Ag", "Ag", "Ag", "Ag", "Ag", "Ag", "Ag", "Ag", "Ag", "Ag", "Ag", "Ag", "Ag", "Ag", "Ag", "Ag", "Ag", "Ag", "Ag", "Ag", "Ag", "Ag", "Ag", "Ag", "Ag", "Ag", "Ag", "Ag", "Ag", "Ag", "Ag", "Ag", "Ag", "Ag", "Ag", "Ag", "Ag", "Ag", "Ag", "Ag", "Ag", "Ag", "Ag", "Ag", "Ag", "Ag", "Ag", "Ag", "O"], "cell": [[12.3144, 0.0, 0.0], [0.0, 12.3144, 0.0], [0.0, 0.0, 12.3144]], "positions": [[-0.190444, 0.002831, 0.005463], [-0.010243, 2.066833, 2.069465], [2.053759, 0.002831, 2.249666], [2.053759, 2.247034, 0.005463], [-0.023863, 0.002831, 4.140507], [-0.007825, 2.064415, 6.162663], [2.053759, 0.002831, 6.162663], [2.053759, 2.080453, 4.140507], [-0.023863, 0.002831, 8.184819], [-0.010243, 2.066833, 10.255861], [2.053759, 0.002831, 10.07566], [2.053759, 2.080453, 8.184819], [-0.023863, 4.137875, 0.005463], [-0.007825, 6.160031, 2.067047], [2.053759, 4.137875, 2.083085], [2.053759, 6.160031, 0.005463], [-0.00451, 4.113282, 4.115914], [-0.005287, 6.160031, 6.162663], [2.053759, 4.119724, 6.162663], [2.053759, 6.160031, 4.122356], [-0.00451, 4.113282, 8.209412], [-0.007825, 6.160031, 10.258279], [2.053759, 4.137875, 10.242241], [2.053759, 6.160031, 8.20297], [-0.023863, 8.182186, 0.005463], [-0.010243, 10.253229, 2.069465], [2.053759, 8.182186, 2.083085], [2.053759, 10.073028, 0.005463], [-0.00451, 8.20678, 4.115914], [-0.007825, 10.255647, 6.162663], [2.053759, 8.200338, 6.162663], [2.053759, 10.239609, 4.140507], [-0.00451, 8.20678, 8.209412], [-0.010243, 10.253229, 10.255861], [2.053759, 8.182186, 10.242241], [2.053759, 10.239609, 8.184819], [4.297962, 0.002831, 0.005463], [4.117761, 2.066833, 2.069465], [6.188803, 0.002831, 2.083085], [6.188803, 2.080453, 0.005463], [4.131381, 0.002831, 4.140507], [4.115343, 2.064415, 6.162663], [6.170652, 0.002831, 6.162663], [6.16421, 2.0611, 4.115914], [4.131381, 0.002831, 8.184819], [4.117761, 2.066833, 10.255861], [6.188803, 0.002831, 10.242241], [6.16421, 2.0611, 8.209412], [4.131381, 4.137875, 0.005463], [4.115343, 6.160031, 2.067047], [6.16421, 4.113282, 2.063732], [6.170652, 6.160031, 0.005463], [4.112028, 4.113282, 4.115914], [4.112805, 6.160031, 6.162663], [6.162193, 4.111265, 6.162663], [6.162193, 6.160031, 4.113897], [4.112028, 4.113282, 8.209412], [4.115343, 6.160031, 10.258279], [6.16421, 4.113282, 10.261594], [6.162193, 6.160031, 8.211429], [4.131381, 8.182186, 0.005463], [4.117761, 10.253229, 2.069465], [6.16421, 8.20678, 2.063732], [6.188803, 10.239609, 0.005463], [4.112028, 8.20678, 4.115914], [4.115343, 10.255647, 6.162663], [6.162193, 8.208797, 6.162663], [6.16421, 10.258962, 4.115914], [4.112028, 8.20678, 8.209412], [4.117761, 10.253229, 10.255861], [6.16421, 8.20678, 10.261594], [6.16421, 10.258962, 8.209412], [8.210959, 0.002831, 0.005463], [8.210959, 2.064415, 2.067047], [10.233115, 0.002831, 2.083085], [10.233115, 2.080453, 0.005463], [8.210959, 0.002831, 4.122356], [8.210959, 2.061877, 6.162663], [10.251266, 0.002831, 6.162663], [10.257708, 2.0611, 4.115914], [8.210959, 0.002831, 8.20297], [8.210959, 2.064415, 10.258279], [10.233115, 0.002831, 10.242241], [10.257708, 2.0611, 8.209412], [8.210959, 4.119724, 0.005463], [8.210959, 6.160031, 2.064509], [10.257708, 4.113282, 2.063732], [10.251266, 6.160031, 0.005463], [8.210959, 4.111265, 4.113897], [8.210959, 6.160031, 6.162663], [10.259725, 4.111265, 6.162663], [10.259725, 6.160031, 4.113897], [8.210959, 4.111265, 8.211429], [8.210959, 6.160031, 10.260817], [10.257708, 4.113282, 10.261594], [10.259725, 6.160031, 8.211429], [8.210959, 8.200338, 0.005463], [8.210959, 10.255647, 2.067047], [10.257708, 8.20678, 2.063732], [10.233115, 10.239609, 0.005463], [8.210959, 8.208797, 4.113897], [8.210959, 10.258185, 6.162663], [10.259725, 8.208797, 6.162663], [10.257708, 10.258962, 4.115914], [8.210959, 8.208797, 8.211429], [8.210959, 10.255647, 10.258279], [10.257708, 8.20678, 10.261594], [10.257708, 10.258962, 8.209412], [2.053759, 0.002831, 0.005463]]}, "relaxed_by_dft_angstrom": {"symbols": ["Ag", "Ag", "Ag", "Ag", "Ag", "Ag", "Ag", "Ag", "Ag", "Ag", "Ag", "Ag", "Ag", "Ag", "Ag", "Ag", "Ag", "Ag", "Ag", "Ag", "Ag", "Ag", "Ag", "Ag", "Ag", "Ag", "Ag", "Ag", "Ag", "Ag", "Ag", "Ag", "Ag", "Ag", "Ag", "Ag", "Ag", "Ag", "Ag", "Ag", "Ag", "Ag", "Ag", "Ag", "Ag", "Ag", "Ag", "Ag", "Ag", "Ag", "Ag", "Ag", "Ag", "Ag", "Ag", "Ag", "Ag", "Ag", "Ag", "Ag", "Ag", "Ag", "Ag", "Ag", "Ag", "Ag", "Ag", "Ag", "Ag", "Ag", "Ag", "Ag", "Ag", "Ag", "Ag", "Ag", "Ag", "Ag", "Ag", "Ag", "Ag", "Ag", "Ag", "Ag", "Ag", "Ag", "Ag", "Ag", "Ag", "Ag", "Ag", "Ag", "Ag", "Ag", "Ag", "Ag", "Ag", "Ag", "Ag", "Ag", "Ag", "Ag", "Ag", "Ag", "Ag", "Ag", "Ag", "Ag", "O"], "cell": [[12.3144, 0.0, 0.0], [0.0, 12.3144, 0.0], [0.0, 0.0, 12.3144]], "positions": [[-0.190444, 0.002831, 0.005463], [-0.010243, 2.066833, 2.069465], [2.053759, 0.002831, 2.249666], [2.053759, 2.247034, 0.005463], [-0.023863, 0.002831, 4.140507], [-0.007825, 2.064415, 6.162663], [2.053759, 0.002831, 6.162663], [2.053759, 2.080453, 4.140507], [-0.023863, 0.002831, 8.184819], [-0.010243, 2.066833, 10.255861], [2.053759, 0.002831, 10.07566], [2.053759, 2.080453, 8.184819], [-0.023863, 4.137875, 0.005463], [-0.007825, 6.160031, 2.067047], [2.053759, 4.137875, 2.083085], [2.053759, 6.160031, 0.005463], [-0.00451, 4.113282, 4.115914], [-0.005287, 6.160031, 6.162663], [2.053759, 4.119724, 6.162663], [2.053759, 6.160031, 4.122356], [-0.00451, 4.113282, 8.209412], [-0.007825, 6.160031, 10.258279], [2.053759, 4.137875, 10.242241], [2.053759, 6.160031, 8.20297], [-0.023863, 8.182187, 0.005463], [-0.010243, 10.253229, 2.069465], [2.053759, 8.182187, 2.083085], [2.053759, 10.073028, 0.005463], [-0.00451, 8.20678, 4.115914], [-0.007825, 10.255647, 6.162663], [2.053759, 8.200338, 6.162663], [2.053759, 10.239609, 4.140507], [-0.00451, 8.20678, 8.209412], [-0.010243, 10.253229, 10.255861], [2.053759, 8.182187, 10.242241], [2.053759, 10.239609, 8.184819], [4.297962, 0.002831, 0.005463], [4.117761, 2.066833, 2.069465], [6.188803, 0.002831, 2.083085], [6.188803, 2.080453, 0.005463], [4.131381, 0.002831, 4.140507], [4.115343, 2.064415, 6.162663], [6.170652, 0.002831, 6.162663], [6.16421, 2.0611, 4.115914], [4.131381, 0.002831, 8.184819], [4.117761, 2.066833, 10.255861], [6.188803, 0.002831, 10.242241], [6.16421, 2.0611, 8.209412], [4.131381, 4.137875, 0.005463], [4.115343, 6.160031, 2.067047], [6.16421, 4.113282, 2.063732], [6.170652, 6.160031, 0.005463], [4.112028, 4.113282, 4.115914], [4.112805, 6.160031, 6.162663], [6.162193, 4.111265, 6.162663], [6.162193, 6.160031, 4.113897], [4.112028, 4.113282, 8.209412], [4.115343, 6.160031, 10.258279], [6.16421, 4.113282, 10.261594], [6.162193, 6.160031, 8.211429], [4.131381, 8.182187, 0.005463], [4.117761, 10.253229, 2.069465], [6.16421, 8.20678, 2.063732], [6.188803, 10.239609, 0.005463], [4.112028, 8.20678, 4.115914], [4.115343, 10.255647, 6.162663], [6.162193, 8.208797, 6.162663], [6.16421, 10.258962, 4.115914], [4.112028, 8.20678, 8.209412], [4.117761, 10.253229, 10.255861], [6.16421, 8.20678, 10.261594], [6.16421, 10.258962, 8.209412], [8.210959, 0.002831, 0.005463], [8.210959, 2.064415, 2.067047], [10.233115, 0.002831, 2.083085], [10.233115, 2.080453, 0.005463], [8.210959, 0.002831, 4.122356], [8.210959, 2.061877, 6.162663], [10.251266, 0.002831, 6.162663], [10.257708, 2.0611, 4.115914], [8.210959, 0.002831, 8.20297], [8.210959, 2.064415, 10.258279], [10.233115, 0.002831, 10.242241], [10.257708, 2.0611, 8.209412], [8.210959, 4.119724, 0.005463], [8.210959, 6.160031, 2.064509], [10.257708, 4.113282, 2.063732], [10.251266, 6.160031, 0.005463], [8.210959, 4.111265, 4.113897], [8.210959, 6.160031, 6.162663], [10.259725, 4.111265, 6.162663], [10.259725, 6.160031, 4.113897], [8.210959, 4.111265, 8.211429], [8.210959, 6.160031, 10.260817], [10.257708, 4.113282, 10.261594], [10.259725, 6.160031, 8.211429], [8.210959, 8.200338, 0.005463], [8.210959, 10.255647, 2.067047], [10.257708, 8.20678, 2.063732], [10.233115, 10.239609, 0.005463], [8.210959, 8.208797, 4.113897], [8.210959, 10.258185, 6.162663], [10.259725, 8.208797, 6.162663], [10.257708, 10.258962, 4.115914], [8.210959, 8.208797, 8.211429], [8.210959, 10.255647, 10.258279], [10.257708, 8.20678, 10.261594], [10.257708, 10.258962, 8.209412], [2.053759, 0.002831, 0.005463]]}}, {"cell": "grain with one O", "site": "interstitial, 4 neighbours at 2.11 Å and the next at 3.43", "energy_from_the_grain_eV": 0.373, "k_mesh": [6, 6, 6], "energy_eV": -821790.9854858466, "stress_GPa": [[-0.8704, 0.0, -0.0], [0.0, -0.8704, 0.0], [-0.0, 0.0, -0.8704]], "total_site_moment_bohr_magnetons": 0.0, "start_made_by": "relaxation in the learned potential PET-OMat", "start_angstrom": {"symbols": ["Ag", "Ag", "Ag", "Ag", "Ag", "Ag", "Ag", "Ag", "Ag", "Ag", "Ag", "Ag", "Ag", "Ag", "Ag", "Ag", "Ag", "Ag", "Ag", "Ag", "Ag", "Ag", "Ag", "Ag", "Ag", "Ag", "Ag", "Ag", "Ag", "Ag", "Ag", "Ag", "Ag", "Ag", "Ag", "Ag", "Ag", "Ag", "Ag", "Ag", "Ag", "Ag", "Ag", "Ag", "Ag", "Ag", "Ag", "Ag", "Ag", "Ag", "Ag", "Ag", "Ag", "Ag", "Ag", "Ag", "Ag", "Ag", "Ag", "Ag", "Ag", "Ag", "Ag", "Ag", "Ag", "Ag", "Ag", "Ag", "Ag", "Ag", "Ag", "Ag", "Ag", "Ag", "Ag", "Ag", "Ag", "Ag", "Ag", "Ag", "Ag", "Ag", "Ag", "Ag", "Ag", "Ag", "Ag", "Ag", "Ag", "Ag", "Ag", "Ag", "Ag", "Ag", "Ag", "Ag", "Ag", "Ag", "Ag", "Ag", "Ag", "Ag", "Ag", "Ag", "Ag", "Ag", "Ag", "Ag", "O"], "cell": [[12.3144, 0.0, 0.0], [0.0, 12.3144, 0.0], [0.0, 0.0, 12.3144]], "positions": [[-0.191824, -0.190352, -0.18772], [-0.191824, 2.248414, 2.251046], [2.246942, -0.190352, 2.251046], [2.246942, 2.248414, -0.18772], [-0.005094, -0.003622, 4.130312], [-0.000681, 2.057271, 6.161519], [2.055799, 0.000791, 6.161519], [2.060212, 2.061684, 4.130312], [-0.000681, 0.000791, 8.216207], [-0.005094, 2.061684, 10.247414], [2.060212, -0.003622, 10.247414], [2.055799, 2.057271, 8.216207], [-0.005094, 4.12768, -0.00099], [-0.000681, 6.158887, 2.059903], [2.060212, 4.12768, 2.064316], [2.055799, 6.158887, 0.003423], [-0.010386, 4.174862, 4.177494], [-0.003397, 6.174094, 6.176725], [2.058665, 4.113477, 6.17343], [2.058665, 6.170799, 4.116108], [-0.003547, 4.113477, 8.204295], [-0.003547, 6.170799, 10.261617], [2.065504, 4.174862, 10.200232], [2.058515, 6.174094, 8.201001], [-0.000681, 8.213575, 0.003423], [-0.005094, 10.244782, 2.064316], [2.055799, 8.213575, 2.059903], [2.060212, 10.244782, -0.00099], [-0.003547, 8.201664, 4.116108], [-0.003547, 10.258986, 6.17343], [2.058515, 8.198369, 6.176725], [2.065504, 10.1976, 4.177494], [-0.003397, 8.198369, 8.201001], [-0.010386, 10.1976, 10.200232], [2.058665, 8.201664, 10.261617], [2.058665, 10.258986, 8.204295], [4.126208, -0.003622, -0.00099], [4.126208, 2.061684, 2.064316], [6.157415, 0.000791, 2.059903], [6.157415, 2.057271, 0.003423], [4.17339, -0.008914, 4.177494], [4.112005, 2.060137, 6.17343], [6.172621, -0.001924, 6.176725], [6.169327, 2.060137, 4.116108], [4.112005, -0.002075, 8.204295], [4.17339, 2.066976, 10.200232], [6.169327, -0.002075, 10.261617], [6.172621, 2.059987, 8.201001], [4.17339, 4.174862, -0.006282], [4.112005, 6.170799, 2.062769], [6.169327, 4.113477, 2.062769], [6.172621, 6.174094, 0.000707], [4.103845, 4.105317, 4.107949], [4.11131, 6.157769, 6.160401], [6.156297, 4.112782, 6.160401], [6.156297, 6.157769, 4.115414], [4.120652, 4.122124, 8.195381], [4.120652, 6.179713, 10.25297], [6.178241, 4.122124, 10.25297], [6.163359, 6.164831, 8.210263], [4.112005, 8.201664, 0.000557], [4.17339, 10.1976, 2.069608], [6.172621, 8.198369, 2.062619], [6.169327, 10.258986, 0.000557], [4.120652, 8.192749, 4.124756], [4.120652, 10.250338, 6.182345], [6.163359, 8.207631, 6.167463], [6.178241, 10.250338, 4.124756], [4.11131, 8.214693, 8.217325], [4.103845, 10.267145, 10.269777], [6.156297, 8.214693, 10.262312], [6.156297, 10.25968, 8.217325], [8.212103, 0.000791, 0.003423], [8.212103, 2.057271, 2.059903], [10.24331, -0.003622, 2.064316], [10.24331, 2.061684, -0.00099], [8.200192, -0.002075, 4.116108], [8.196897, 2.059987, 6.176725], [10.257514, -0.002075, 6.17343], [10.196128, 2.066976, 4.177494], [8.196897, -0.001924, 8.201001], [8.200192, 2.060137, 10.261617], [10.196128, -0.008914, 10.200232], [10.257514, 2.060137, 8.204295], [8.200192, 4.113477, 0.000557], [8.196897, 6.174094, 2.062619], [10.196128, 4.174862, 2.069608], [10.257514, 6.170799, 0.000557], [8.191277, 4.122124, 4.124756], [8.206159, 6.164831, 6.167463], [10.248866, 4.122124, 6.182345], [10.248866, 6.179713, 4.124756], [8.213221, 4.112782, 8.217325], [8.213221, 6.157769, 10.262312], [10.265673, 4.105317, 10.269777], [10.258208, 6.157769, 8.217325], [8.196897, 8.198369, 0.000707], [8.200192, 10.258986, 2.062769], [10.257514, 8.201664, 2.062769], [10.196128, 10.1976, -0.006282], [8.213221, 8.214693, 4.115414], [8.213221, 10.25968, 6.160401], [10.258208, 8.214693, 6.160401], [10.265673, 10.267145, 4.107949], [8.206159, 8.207631, 8.210263], [8.191277, 10.250338, 10.25297], [10.248866, 8.192749, 10.25297], [10.248866, 10.250338, 8.195381], [1.027559, 1.029031, 1.031663]]}, "relaxed_by_dft_angstrom": {"symbols": ["Ag", "Ag", "Ag", "Ag", "Ag", "Ag", "Ag", "Ag", "Ag", "Ag", "Ag", "Ag", "Ag", "Ag", "Ag", "Ag", "Ag", "Ag", "Ag", "Ag", "Ag", "Ag", "Ag", "Ag", "Ag", "Ag", "Ag", "Ag", "Ag", "Ag", "Ag", "Ag", "Ag", "Ag", "Ag", "Ag", "Ag", "Ag", "Ag", "Ag", "Ag", "Ag", "Ag", "Ag", "Ag", "Ag", "Ag", "Ag", "Ag", "Ag", "Ag", "Ag", "Ag", "Ag", "Ag", "Ag", "Ag", "Ag", "Ag", "Ag", "Ag", "Ag", "Ag", "Ag", "Ag", "Ag", "Ag", "Ag", "Ag", "Ag", "Ag", "Ag", "Ag", "Ag", "Ag", "Ag", "Ag", "Ag", "Ag", "Ag", "Ag", "Ag", "Ag", "Ag", "Ag", "Ag", "Ag", "Ag", "Ag", "Ag", "Ag", "Ag", "Ag", "Ag", "Ag", "Ag", "Ag", "Ag", "Ag", "Ag", "Ag", "Ag", "Ag", "Ag", "Ag", "Ag", "Ag", "Ag", "O"], "cell": [[12.3144, 0.0, 0.0], [0.0, 12.3144, 0.0], [0.0, 0.0, 12.3144]], "positions": [[-0.191824, -0.190352, -0.18772], [-0.191824, 2.248414, 2.251046], [2.246942, -0.190352, 2.251046], [2.246942, 2.248414, -0.18772], [-0.005094, -0.003622, 4.130312], [-0.000681, 2.057271, 6.161519], [2.055799, 0.000791, 6.161519], [2.060212, 2.061684, 4.130312], [-0.000681, 0.000791, 8.216207], [-0.005094, 2.061684, 10.247414], [2.060212, -0.003622, 10.247414], [2.055799, 2.057271, 8.216207], [-0.005094, 4.12768, -0.00099], [-0.000681, 6.158887, 2.059903], [2.060212, 4.12768, 2.064316], [2.055799, 6.158887, 0.003423], [-0.010386, 4.174862, 4.177494], [-0.003397, 6.174093, 6.176725], [2.058665, 4.113477, 6.17343], [2.058665, 6.170799, 4.116108], [-0.003547, 4.113477, 8.204295], [-0.003547, 6.170799, 10.261617], [2.065504, 4.174862, 10.200232], [2.058515, 6.174093, 8.201001], [-0.000681, 8.213575, 0.003423], [-0.005094, 10.244782, 2.064316], [2.055799, 8.213575, 2.059903], [2.060212, 10.244782, -0.00099], [-0.003547, 8.201664, 4.116108], [-0.003547, 10.258986, 6.17343], [2.058515, 8.198369, 6.176725], [2.065504, 10.1976, 4.177494], [-0.003397, 8.198369, 8.201001], [-0.010386, 10.1976, 10.200232], [2.058665, 8.201664, 10.261617], [2.058665, 10.258986, 8.204295], [4.126208, -0.003622, -0.00099], [4.126208, 2.061684, 2.064316], [6.157415, 0.000791, 2.059903], [6.157415, 2.057271, 0.003423], [4.17339, -0.008914, 4.177494], [4.112005, 2.060137, 6.17343], [6.172621, -0.001925, 6.176725], [6.169327, 2.060137, 4.116108], [4.112005, -0.002075, 8.204295], [4.17339, 2.066976, 10.200232], [6.169327, -0.002075, 10.261617], [6.172621, 2.059987, 8.201001], [4.17339, 4.174862, -0.006282], [4.112005, 6.170799, 2.062769], [6.169327, 4.113477, 2.062769], [6.172621, 6.174093, 0.000707], [4.103845, 4.105317, 4.107949], [4.11131, 6.157769, 6.160401], [6.156297, 4.112782, 6.160401], [6.156297, 6.157769, 4.115414], [4.120652, 4.122124, 8.195381], [4.120652, 6.179713, 10.25297], [6.178241, 4.122124, 10.25297], [6.163359, 6.164831, 8.210263], [4.112005, 8.201664, 0.000557], [4.17339, 10.1976, 2.069608], [6.172621, 8.198369, 2.062619], [6.169327, 10.258986, 0.000557], [4.120652, 8.192749, 4.124756], [4.120652, 10.250338, 6.182345], [6.163359, 8.207631, 6.167463], [6.178241, 10.250338, 4.124756], [4.11131, 8.214693, 8.217325], [4.103845, 10.267145, 10.269777], [6.156297, 8.214693, 10.262312], [6.156297, 10.25968, 8.217325], [8.212103, 0.000791, 0.003423], [8.212103, 2.057271, 2.059903], [10.24331, -0.003622, 2.064316], [10.24331, 2.061684, -0.00099], [8.200192, -0.002075, 4.116108], [8.196897, 2.059987, 6.176725], [10.257514, -0.002075, 6.17343], [10.196128, 2.066976, 4.177494], [8.196897, -0.001925, 8.201001], [8.200192, 2.060137, 10.261617], [10.196128, -0.008914, 10.200232], [10.257514, 2.060137, 8.204295], [8.200192, 4.113477, 0.000557], [8.196897, 6.174093, 2.062619], [10.196128, 4.174862, 2.069608], [10.257514, 6.170799, 0.000557], [8.191277, 4.122124, 4.124756], [8.206159, 6.164831, 6.167463], [10.248866, 4.122124, 6.182345], [10.248866, 6.179713, 4.124756], [8.213221, 4.112782, 8.217325], [8.213221, 6.157769, 10.262312], [10.265673, 4.105317, 10.269777], [10.258208, 6.157769, 8.217325], [8.196897, 8.198369, 0.000707], [8.200192, 10.258986, 2.062769], [10.257514, 8.201664, 2.062769], [10.196128, 10.1976, -0.006282], [8.213221, 8.214693, 4.115414], [8.213221, 10.25968, 6.160401], [10.258208, 8.214693, 6.160401], [10.265673, 10.267145, 4.107949], [8.206159, 8.207631, 8.210263], [8.191277, 10.250338, 10.25297], [10.248866, 8.192749, 10.25297], [10.248866, 10.250338, 8.195381], [1.027559, 1.029031, 1.031663]]}}, {"cell": "grain with one O", "site": "in place of one Ag, 3 neighbours at 2.29 Å and the next at 2.99", "energy_from_the_grain_eV": 0.489, "k_mesh": [6, 6, 6], "energy_eV": -814186.9723982599, "stress_GPa": [[0.2685, 0.013, 0.013], [0.013, 0.2685, -0.013], [0.013, -0.013, 0.2685]], "total_site_moment_bohr_magnetons": 0.0, "start_made_by": "relaxation in the learned potential PET-OMat", "start_angstrom": {"symbols": ["O", "Ag", "Ag", "Ag", "Ag", "Ag", "Ag", "Ag", "Ag", "Ag", "Ag", "Ag", "Ag", "Ag", "Ag", "Ag", "Ag", "Ag", "Ag", "Ag", "Ag", "Ag", "Ag", "Ag", "Ag", "Ag", "Ag", "Ag", "Ag", "Ag", "Ag", "Ag", "Ag", "Ag", "Ag", "Ag", "Ag", "Ag", "Ag", "Ag", "Ag", "Ag", "Ag", "Ag", "Ag", "Ag", "Ag", "Ag", "Ag", "Ag", "Ag", "Ag", "Ag", "Ag", "Ag", "Ag", "Ag", "Ag", "Ag", "Ag", "Ag", "Ag", "Ag", "Ag", "Ag", "Ag", "Ag", "Ag", "Ag", "Ag", "Ag", "Ag", "Ag", "Ag", "Ag", "Ag", "Ag", "Ag", "Ag", "Ag", "Ag", "Ag", "Ag", "Ag", "Ag", "Ag", "Ag", "Ag", "Ag", "Ag", "Ag", "Ag", "Ag", "Ag", "Ag", "Ag", "Ag", "Ag", "Ag", "Ag", "Ag", "Ag", "Ag", "Ag", "Ag", "Ag", "Ag", "Ag"], "cell": [[12.3144, 0.0, 0.0], [0.0, 12.3144, 0.0], [0.0, 0.0, 12.3144]], "positions": [[0.477037, -0.473391, -0.470119], [-0.010002, 2.041371, 2.044644], [2.018734, 0.012099, 2.040193], [2.018734, 2.036921, 0.015371], [-0.005588, 0.009233, 4.110251], [-0.004749, 2.062834, 6.167415], [2.047929, 0.007852, 6.168224], [2.040251, 2.053181, 4.10528], [-0.005217, 0.008862, 8.206407], [-0.008454, 2.036921, 10.302583], [2.057979, 0.027311, 10.263339], [2.044125, 2.060941, 8.22258], [-0.005588, 4.106979, 0.012506], [-0.004749, 6.164143, 2.066106], [2.040251, 4.102008, 2.056454], [2.047929, 6.164952, 0.011125], [-0.004582, 4.115298, 4.11857], [-0.004659, 6.1723, 6.175572], [2.047318, 4.106919, 6.164483], [2.047318, 6.161211, 4.110192], [-0.002726, 4.107418, 8.228185], [-0.004207, 6.164952, 10.273389], [2.04285, 4.103019, 10.278467], [2.047524, 6.158612, 8.218814], [-0.005217, 8.203135, 0.012135], [-0.008454, 10.299311, 2.040193], [2.044125, 8.219308, 2.064213], [2.057979, 10.260067, 0.030583], [-0.002726, 8.224912, 4.11069], [-0.004207, 10.270116, 6.168224], [2.047524, 8.215542, 6.161885], [2.04285, 10.275195, 4.106291], [-0.004083, 8.231695, 8.234967], [-0.023666, 10.260067, 10.263339], [2.05168, 8.210494, 10.269637], [2.05168, 10.266365, 8.213766], [4.11491, 0.008862, 0.012135], [4.088315, 2.052097, 2.055369], [6.153902, 0.008394, 2.066106], [6.153902, 2.062834, 0.011666], [4.093133, 0.006371, 4.11069], [4.099381, 2.057495, 6.163868], [6.145745, 0.008305, 6.175572], [6.152544, 2.057705, 4.110798], [4.08635, 0.007728, 8.234967], [4.098737, 2.060941, 10.277193], [6.153094, 0.007852, 10.273389], [6.15745, 2.057495, 8.221936], [4.093133, 4.107418, 0.009643], [4.099381, 6.160596, 2.060767], [6.152544, 4.107526, 2.060977], [6.145745, 6.1723, 0.011577], [4.097013, 4.106781, 4.110054], [4.100115, 6.163001, 6.166273], [6.15418, 4.109776, 6.167137], [6.15418, 6.163865, 4.113048], [4.100242, 4.1094, 8.221075], [4.102503, 6.158612, 10.273793], [6.156834, 4.106919, 10.273999], [6.155044, 6.163001, 8.221203], [4.08635, 8.231695, 0.011], [4.098737, 10.273921, 2.064213], [6.15745, 8.218664, 2.060767], [6.153094, 10.270116, 0.011125], [4.100242, 8.217803, 4.112673], [4.102503, 10.270521, 6.161885], [6.155044, 8.217931, 6.166273], [6.156834, 10.270727, 4.110192], [4.102308, 8.215737, 8.21901], [4.107551, 10.266365, 10.269637], [6.159433, 8.215542, 10.273793], [6.159433, 10.270521, 8.218814], [8.211067, 0.009233, 0.012506], [8.213135, 2.055285, 2.058557], [10.276674, 0.013647, 2.044644], [10.276674, 2.041371, 0.01692], [8.202747, 0.008227, 4.11857], [8.210519, 2.057705, 6.168773], [10.255212, 0.008394, 6.167415], [10.26276, 2.055285, 4.108182], [8.210627, 0.006371, 8.228185], [8.216038, 2.053181, 10.281066], [10.281124, 0.012099, 10.302583], [10.265948, 2.052097, 8.233002], [8.202747, 4.115298, 0.011499], [8.210519, 6.165501, 2.060977], [10.26276, 4.10491, 2.058557], [10.255212, 6.164143, 0.011666], [8.209105, 4.108941, 4.112213], [8.20827, 6.163865, 6.167137], [10.260341, 4.107526, 6.168773], [10.260341, 6.165501, 4.110798], [8.211264, 4.106781, 8.224304], [8.211126, 6.161211, 10.273999], [10.264864, 4.102008, 10.281066], [10.26055, 6.160596, 8.221936], [8.210627, 8.224912, 0.009643], [8.216038, 10.277794, 2.056454], [10.265948, 8.22973, 2.055369], [10.281124, 10.299311, 0.015371], [8.211264, 8.221032, 4.110054], [8.211126, 10.270727, 6.164483], [10.26055, 8.218664, 6.163868], [10.264864, 10.277794, 4.10528], [8.208645, 8.217803, 8.221075], [8.215026, 10.275195, 10.278467], [10.257105, 8.219308, 10.277193], [10.257105, 10.273921, 8.22258]]}, "relaxed_by_dft_angstrom": {"symbols": ["O", "Ag", "Ag", "Ag", "Ag", "Ag", "Ag", "Ag", "Ag", "Ag", "Ag", "Ag", "Ag", "Ag", "Ag", "Ag", "Ag", "Ag", "Ag", "Ag", "Ag", "Ag", "Ag", "Ag", "Ag", "Ag", "Ag", "Ag", "Ag", "Ag", "Ag", "Ag", "Ag", "Ag", "Ag", "Ag", "Ag", "Ag", "Ag", "Ag", "Ag", "Ag", "Ag", "Ag", "Ag", "Ag", "Ag", "Ag", "Ag", "Ag", "Ag", "Ag", "Ag", "Ag", "Ag", "Ag", "Ag", "Ag", "Ag", "Ag", "Ag", "Ag", "Ag", "Ag", "Ag", "Ag", "Ag", "Ag", "Ag", "Ag", "Ag", "Ag", "Ag", "Ag", "Ag", "Ag", "Ag", "Ag", "Ag", "Ag", "Ag", "Ag", "Ag", "Ag", "Ag", "Ag", "Ag", "Ag", "Ag", "Ag", "Ag", "Ag", "Ag", "Ag", "Ag", "Ag", "Ag", "Ag", "Ag", "Ag", "Ag", "Ag", "Ag", "Ag", "Ag", "Ag", "Ag", "Ag"], "cell": [[12.3144, 0.0, 0.0], [0.0, 12.3144, 0.0], [0.0, 0.0, 12.3144]], "positions": [[0.477037, -0.473391, -0.470119], [-0.010002, 2.041371, 2.044644], [2.018734, 0.012099, 2.040193], [2.018734, 2.036921, 0.015371], [-0.005588, 0.009233, 4.110251], [-0.004749, 2.062834, 6.167415], [2.047929, 0.007852, 6.168224], [2.040251, 2.053181, 4.10528], [-0.005217, 0.008862, 8.206407], [-0.008454, 2.036921, 10.302583], [2.057979, 0.027311, 10.263339], [2.044125, 2.060941, 8.22258], [-0.005588, 4.106979, 0.012506], [-0.004749, 6.164143, 2.066106], [2.040251, 4.102008, 2.056454], [2.047929, 6.164952, 0.011125], [-0.004582, 4.115298, 4.11857], [-0.004659, 6.1723, 6.175572], [2.047318, 4.106919, 6.164483], [2.047318, 6.161211, 4.110192], [-0.002726, 4.107418, 8.228185], [-0.004207, 6.164952, 10.273389], [2.04285, 4.103019, 10.278467], [2.047524, 6.158612, 8.218814], [-0.005217, 8.203135, 0.012135], [-0.008454, 10.299311, 2.040193], [2.044125, 8.219308, 2.064213], [2.057979, 10.260067, 0.030583], [-0.002726, 8.224912, 4.11069], [-0.004207, 10.270116, 6.168224], [2.047524, 8.215542, 6.161885], [2.04285, 10.275195, 4.106291], [-0.004083, 8.231695, 8.234967], [-0.023666, 10.260067, 10.263339], [2.05168, 8.210494, 10.269637], [2.05168, 10.266365, 8.213766], [4.11491, 0.008862, 0.012135], [4.088315, 2.052097, 2.055369], [6.153902, 0.008394, 2.066106], [6.153902, 2.062834, 0.011666], [4.093133, 0.006371, 4.11069], [4.099381, 2.057495, 6.163868], [6.145745, 0.008305, 6.175572], [6.152544, 2.057705, 4.110798], [4.08635, 0.007728, 8.234967], [4.098737, 2.060941, 10.277193], [6.153094, 0.007852, 10.273389], [6.15745, 2.057495, 8.221936], [4.093133, 4.107418, 0.009643], [4.099381, 6.160596, 2.060767], [6.152544, 4.107526, 2.060977], [6.145745, 6.1723, 0.011577], [4.097013, 4.106781, 4.110054], [4.100115, 6.163001, 6.166273], [6.15418, 4.109776, 6.167137], [6.15418, 6.163865, 4.113048], [4.100242, 4.1094, 8.221075], [4.102503, 6.158612, 10.273793], [6.156834, 4.106919, 10.273999], [6.155044, 6.163001, 8.221203], [4.08635, 8.231695, 0.011], [4.098737, 10.273921, 2.064213], [6.15745, 8.218664, 2.060767], [6.153094, 10.270116, 0.011125], [4.100242, 8.217803, 4.112673], [4.102503, 10.270521, 6.161885], [6.155044, 8.217931, 6.166273], [6.156834, 10.270727, 4.110192], [4.102308, 8.215737, 8.21901], [4.107551, 10.266365, 10.269637], [6.159433, 8.215542, 10.273793], [6.159433, 10.270521, 8.218814], [8.211067, 0.009233, 0.012506], [8.213135, 2.055285, 2.058557], [10.276674, 0.013647, 2.044644], [10.276674, 2.041371, 0.01692], [8.202747, 0.008227, 4.11857], [8.210519, 2.057705, 6.168773], [10.255212, 0.008394, 6.167415], [10.26276, 2.055285, 4.108182], [8.210627, 0.006371, 8.228185], [8.216038, 2.053181, 10.281066], [10.281124, 0.012099, 10.302583], [10.265948, 2.052097, 8.233002], [8.202747, 4.115298, 0.011499], [8.210519, 6.165501, 2.060977], [10.26276, 4.10491, 2.058557], [10.255212, 6.164143, 0.011666], [8.209105, 4.108941, 4.112213], [8.20827, 6.163865, 6.167137], [10.260341, 4.107526, 6.168773], [10.260341, 6.165501, 4.110798], [8.211264, 4.106781, 8.224304], [8.211126, 6.161211, 10.273999], [10.264864, 4.102008, 10.281066], [10.26055, 6.160596, 8.221936], [8.210627, 8.224912, 0.009643], [8.216038, 10.277794, 2.056454], [10.265948, 8.22973, 2.055369], [10.281124, 10.299311, 0.015371], [8.211264, 8.221032, 4.110054], [8.211126, 10.270727, 6.164483], [10.26055, 8.218664, 6.163868], [10.264864, 10.277794, 4.10528], [8.208645, 8.217803, 8.221075], [8.215026, 10.275195, 10.278467], [10.257105, 8.219308, 10.277193], [10.257105, 10.273921, 8.22258]]}}, {"cell": "clean Σ5(210) tilt boundary", "dft_version": "0.2.0", "k_mesh": [4, 4, 2], "energy_eV": -669141.2362920506, "stress_GPa": [[1.3057, 0.0132, -0.051], [0.0132, 1.2014, -0.0034], [-0.051, -0.0034, -0.1308]], "total_site_moment_bohr_magnetons": 0.0, "start_made_by": "relaxation in the learned potential PET-OMat", "start_angstrom": {"symbols": ["Ag", "Ag", "Ag", "Ag", "Ag", "Ag", "Ag", "Ag", "Ag", "Ag", "Ag", "Ag", "Ag", "Ag", "Ag", "Ag", "Ag", "Ag", "Ag", "Ag", "Ag", "Ag", "Ag", "Ag", "Ag", "Ag", "Ag", "Ag", "Ag", "Ag", "Ag", "Ag", "Ag", "Ag", "Ag", "Ag", "Ag", "Ag", "Ag", "Ag", "Ag", "Ag", "Ag", "Ag", "Ag", "Ag", "Ag", "Ag", "Ag", "Ag", "Ag", "Ag", "Ag", "Ag", "Ag", "Ag", "Ag", "Ag", "Ag", "Ag", "Ag", "Ag", "Ag", "Ag", "Ag", "Ag", "Ag", "Ag", "Ag", "Ag", "Ag", "Ag", "Ag", "Ag", "Ag", "Ag", "Ag", "Ag", "Ag", "Ag", "Ag", "Ag", "Ag", "Ag", "Ag", "Ag", "Ag", "Ag"], "cell": [[8.2096, 0.0, 0.0], [0.0, 9.178612, 0.0], [-2.086607, -0.99435, 21.018016]], "positions": [[4.089024, 8.256293, 16.627989], [6.142003, 0.903099, 17.234686], [4.088238, 2.681106, 18.264628], [4.086568, -0.025591, 19.234458], [6.138613, 1.785437, 20.091038], [6.138216, -0.969937, 21.029287], [2.067226, 1.858345, 0.949521], [4.119271, 3.669373, 1.806101], [4.117601, 0.962676, 2.775931], [2.063837, 2.740683, 3.805873], [2.064415, -0.023205, 4.41257], [4.09485, 1.889257, 15.314004], [6.152598, 3.696164, 14.006377], [2.047159, 0.931087, 13.394127], [4.10083, 2.707846, 12.372194], [4.102263, 0.012988, 11.399989], [2.05052, 1.821891, 10.520279], [4.103576, 3.630794, 9.64057], [4.10501, 0.935936, 8.668365], [6.158681, 2.712695, 7.646432], [2.053241, -0.052382, 7.034182], [4.11099, 1.754525, 5.726555], [6.141424, 3.666987, 16.627989], [-0.015197, 5.492405, 17.234686], [6.140638, 7.270412, 18.264628], [6.138968, 4.563715, 19.234458], [-0.018587, 6.374743, 20.091038], [-0.018984, 3.619369, 21.029287], [4.119626, 6.447651, 0.949521], [6.171671, 8.258678, 1.806101], [6.170001, 5.551982, 2.775931], [4.116237, 7.329989, 3.805873], [4.116815, 4.566101, 4.41257], [6.14725, 6.478562, 15.314004], [-0.004602, 8.28547, 14.006377], [4.099559, 5.520393, 13.394127], [6.15323, 7.297152, 12.372194], [6.154663, 4.602294, 11.399989], [4.10292, 6.411197, 10.520279], [6.155976, 8.2201, 9.64057], [6.15741, 5.525242, 8.668365], [0.001481, 7.302001, 7.646432], [4.105641, 4.536924, 7.034182], [6.16339, 6.343831, 5.726555], [-0.015776, 8.256293, 16.627989], [2.037203, 0.903099, 17.234686], [-0.016562, 2.681106, 18.264628], [-0.018232, -0.025591, 19.234458], [2.033813, 1.785437, 20.091038], [2.033416, -0.969937, 21.029287], [6.172026, 1.858345, 0.949521], [0.014471, 3.669373, 1.806101], [0.012801, 0.962676, 2.775931], [6.168637, 2.740683, 3.805873], [6.169215, -0.023205, 4.41257], [-0.00995, 1.889257, 15.314004], [2.047798, 3.696164, 14.006377], [6.151959, 0.931087, 13.394127], [-0.00397, 2.707846, 12.372194], [-0.002537, 0.012988, 11.399989], [6.15532, 1.821891, 10.520279], [-0.001224, 3.630794, 9.64057], [0.00021, 0.935936, 8.668365], [2.053881, 2.712695, 7.646432], [6.158041, -0.052382, 7.034182], [0.00619, 1.754525, 5.726555], [2.036624, 3.666987, 16.627989], [4.089603, 5.492405, 17.234686], [2.035838, 7.270412, 18.264628], [2.034168, 4.563715, 19.234458], [4.086213, 6.374743, 20.091038], [4.085816, 3.619369, 21.029287], [0.014826, 6.447651, 0.949521], [2.066871, 8.258678, 1.806101], [2.065201, 5.551982, 2.775931], [0.011437, 7.329989, 3.805873], [0.012015, 4.566101, 4.41257], [2.04245, 6.478562, 15.314004], [4.100198, 8.28547, 14.006377], [-0.005241, 5.520393, 13.394127], [2.04843, 7.297152, 12.372194], [2.049863, 4.602294, 11.399989], [-0.00188, 6.411197, 10.520279], [2.051176, 8.2201, 9.64057], [2.05261, 5.525242, 8.668365], [4.106281, 7.302001, 7.646432], [0.000841, 4.536924, 7.034182], [2.05859, 6.343831, 5.726555]]}, "relaxed_by_dft_angstrom": {"symbols": ["Ag", "Ag", "Ag", "Ag", "Ag", "Ag", "Ag", "Ag", "Ag", "Ag", "Ag", "Ag", "Ag", "Ag", "Ag", "Ag", "Ag", "Ag", "Ag", "Ag", "Ag", "Ag", "Ag", "Ag", "Ag", "Ag", "Ag", "Ag", "Ag", "Ag", "Ag", "Ag", "Ag", "Ag", "Ag", "Ag", "Ag", "Ag", "Ag", "Ag", "Ag", "Ag", "Ag", "Ag", "Ag", "Ag", "Ag", "Ag", "Ag", "Ag", "Ag", "Ag", "Ag", "Ag", "Ag", "Ag", "Ag", "Ag", "Ag", "Ag", "Ag", "Ag", "Ag", "Ag", "Ag", "Ag", "Ag", "Ag", "Ag", "Ag", "Ag", "Ag", "Ag", "Ag", "Ag", "Ag", "Ag", "Ag", "Ag", "Ag", "Ag", "Ag", "Ag", "Ag", "Ag", "Ag", "Ag", "Ag"], "cell": [[8.2096, 0.0, 0.0], [0.0, 9.178612, 0.0], [-2.086607, -0.99435, 21.018016]], "positions": [[4.089024, 8.256293, 16.627989], [6.142003, 0.903099, 17.234686], [4.088238, 2.681106, 18.264628], [4.086568, -0.025591, 19.234458], [6.138613, 1.785437, 20.091038], [6.138216, -0.969937, 21.029287], [2.067226, 1.858345, 0.949521], [4.119271, 3.669373, 1.806101], [4.117601, 0.962676, 2.775931], [2.063837, 2.740683, 3.805873], [2.064415, -0.023205, 4.41257], [4.09485, 1.889257, 15.314004], [6.152598, 3.696164, 14.006377], [2.047159, 0.931087, 13.394127], [4.10083, 2.707846, 12.372194], [4.102263, 0.012988, 11.399989], [2.05052, 1.821891, 10.520279], [4.103576, 3.630794, 9.64057], [4.10501, 0.935936, 8.668365], [6.158681, 2.712695, 7.646432], [2.053241, -0.052382, 7.034182], [4.11099, 1.754525, 5.726555], [6.141424, 3.666987, 16.627989], [-0.015197, 5.492405, 17.234686], [6.140638, 7.270412, 18.264628], [6.138968, 4.563715, 19.234458], [-0.018587, 6.374743, 20.091038], [-0.018984, 3.619369, 21.029287], [4.119626, 6.447651, 0.949521], [6.171671, 8.258679, 1.806101], [6.170001, 5.551982, 2.775931], [4.116237, 7.329989, 3.805873], [4.116815, 4.566101, 4.41257], [6.14725, 6.478563, 15.314004], [-0.004602, 8.28547, 14.006377], [4.099559, 5.520393, 13.394127], [6.15323, 7.297152, 12.372194], [6.154663, 4.602294, 11.399989], [4.10292, 6.411197, 10.520279], [6.155976, 8.2201, 9.64057], [6.15741, 5.525242, 8.668365], [0.001481, 7.302001, 7.646432], [4.105641, 4.536924, 7.034182], [6.16339, 6.343831, 5.726555], [-0.015776, 8.256293, 16.627989], [2.037203, 0.903099, 17.234686], [-0.016562, 2.681106, 18.264628], [-0.018232, -0.025591, 19.234458], [2.033813, 1.785437, 20.091038], [2.033416, -0.969937, 21.029287], [6.172026, 1.858345, 0.949521], [0.014471, 3.669373, 1.806101], [0.012801, 0.962676, 2.775931], [6.168637, 2.740683, 3.805873], [6.169215, -0.023205, 4.41257], [-0.00995, 1.889257, 15.314004], [2.047798, 3.696164, 14.006377], [6.151959, 0.931087, 13.394127], [-0.00397, 2.707846, 12.372194], [-0.002537, 0.012988, 11.399989], [6.15532, 1.821891, 10.520279], [-0.001224, 3.630794, 9.64057], [0.00021, 0.935936, 8.668365], [2.053881, 2.712695, 7.646432], [6.158041, -0.052382, 7.034182], [0.00619, 1.754525, 5.726555], [2.036624, 3.666987, 16.627989], [4.089603, 5.492405, 17.234686], [2.035838, 7.270412, 18.264628], [2.034168, 4.563715, 19.234458], [4.086213, 6.374743, 20.091038], [4.085816, 3.619369, 21.029287], [0.014826, 6.447651, 0.949521], [2.066871, 8.258679, 1.806101], [2.065201, 5.551982, 2.775931], [0.011437, 7.329989, 3.805873], [0.012015, 4.566101, 4.41257], [2.04245, 6.478563, 15.314004], [4.100198, 8.28547, 14.006377], [-0.005241, 5.520393, 13.394127], [2.04843, 7.297152, 12.372194], [2.049863, 4.602294, 11.399989], [-0.00188, 6.411197, 10.520279], [2.051176, 8.2201, 9.64057], [2.05261, 5.525242, 8.668365], [4.106281, 7.302001, 7.646432], [0.000841, 4.536924, 7.034182], [2.05859, 6.343831, 5.726555]]}}, {"cell": "Σ5(210) tilt boundary with one O", "site": "interstitial, 7 neighbours at 2.35–2.48 Å and the next at 3.28", "energy_from_the_grain_eV": -0.703, "k_mesh": [4, 4, 2], "energy_eV": -669707.8407098402, "stress_GPa": [[1.0908, 0.005, -0.0528], [0.005, 0.9644, 0.0012], [-0.0528, 0.0012, -0.2112]], "total_site_moment_bohr_magnetons": 0.0, "start_made_by": "relaxation in the learned potential PET-OMat", "start_angstrom": {"symbols": ["Ag", "Ag", "Ag", "Ag", "Ag", "Ag", "Ag", "Ag", "Ag", "Ag", "Ag", "Ag", "Ag", "Ag", "Ag", "Ag", "Ag", "Ag", "Ag", "Ag", "Ag", "Ag", "Ag", "Ag", "Ag", "Ag", "Ag", "Ag", "Ag", "Ag", "Ag", "Ag", "Ag", "Ag", "Ag", "Ag", "Ag", "Ag", "Ag", "Ag", "Ag", "Ag", "Ag", "Ag", "Ag", "Ag", "Ag", "Ag", "Ag", "Ag", "Ag", "Ag", "Ag", "Ag", "Ag", "Ag", "Ag", "Ag", "Ag", "Ag", "Ag", "Ag", "Ag", "Ag", "Ag", "Ag", "Ag", "Ag", "Ag", "Ag", "Ag", "Ag", "Ag", "Ag", "Ag", "Ag", "Ag", "Ag", "Ag", "Ag", "Ag", "Ag", "Ag", "Ag", "Ag", "Ag", "Ag", "Ag", "O"], "cell": [[8.2096, 0.0, 0.0], [0.0, 9.178612, 0.0], [-2.086607, -0.99435, 21.018016]], "positions": [[4.099417, 8.237381, 16.646305], [6.144395, 0.902272, 17.242544], [4.092453, 2.679329, 18.277216], [4.093984, -0.026475, 19.251174], [6.142462, 1.79128, 20.104608], [6.141524, -0.96309, 21.048689], [2.069606, 1.869109, 0.960334], [4.122637, 3.677711, 1.806853], [4.121305, 0.977051, 2.784867], [2.066462, 2.754778, 3.813533], [2.069497, -0.008265, 4.41785], [4.133986, 1.965778, 15.316554], [6.153586, 3.699627, 14.007463], [2.049166, 0.955772, 13.375628], [4.104797, 2.707094, 12.368824], [4.107414, 0.010393, 11.393908], [2.051901, 1.819929, 10.537082], [4.102214, 3.634353, 9.636329], [4.104459, 0.940683, 8.669037], [6.158051, 2.720587, 7.647816], [2.052236, -0.045235, 7.035706], [4.111717, 1.765296, 5.731013], [6.144538, 3.666953, 16.638808], [-0.021875, 5.48187, 17.282124], [6.143861, 7.285468, 18.258568], [6.143177, 4.563777, 19.252274], [-0.023293, 6.383003, 20.103928], [-0.015065, 3.626604, 21.041219], [4.122869, 6.458608, 0.959415], [6.172751, 8.268213, 1.817552], [6.174337, 5.564059, 2.783048], [4.119722, 7.341812, 3.816534], [4.120298, 4.577767, 4.412329], [6.148331, 6.454738, 15.320893], [-0.013963, 8.27475, 14.00077], [4.107992, 5.512958, 13.363013], [6.154663, 7.311255, 12.391405], [6.155429, 4.600485, 11.393309], [4.114118, 6.416065, 10.521792], [6.156844, 8.222438, 9.635615], [6.156955, 5.531032, 8.669155], [0.002131, 7.308021, 7.647831], [4.104314, 4.544679, 7.033407], [6.165433, 6.352732, 5.731032], [-0.020426, 8.238079, 16.646073], [2.039362, 0.928663, 17.26166], [-0.013947, 2.679052, 18.277193], [-0.017793, -0.026492, 19.251432], [2.037926, 1.7856, 20.086609], [2.037137, -0.957888, 21.048272], [6.176167, 1.868755, 0.960438], [0.017493, 3.680483, 1.815888], [0.016388, 0.975552, 2.786753], [6.172932, 2.754975, 3.814293], [6.171862, -0.008694, 4.41799], [-0.045964, 1.963989, 15.317081], [2.049164, 3.708085, 14.007294], [6.152709, 0.933258, 13.395141], [-0.004962, 2.70638, 12.36997], [-0.005707, 0.010415, 11.3938], [6.15604, 1.826497, 10.515022], [0.002101, 3.633957, 9.63879], [0.001439, 0.942173, 8.669708], [2.05485, 2.717859, 7.655705], [6.158561, -0.043967, 7.036337], [0.009561, 1.765858, 5.732573], [2.039637, 3.683084, 16.634285], [4.101314, 5.481668, 17.284164], [2.038695, 7.260098, 18.314059], [2.03763, 4.561001, 19.253562], [4.098382, 6.382899, 20.103762], [4.088915, 3.626788, 21.041362], [0.017958, 6.458591, 0.959377], [2.071923, 8.268751, 1.8173], [2.068344, 5.564142, 2.782142], [0.01499, 7.344818, 3.813755], [0.016206, 4.581239, 4.418046], [2.044389, 6.314935, 15.325402], [4.111719, 8.273874, 14.000972], [-0.010912, 5.512949, 13.363487], [2.049529, 7.285571, 12.33836], [2.051285, 4.59903, 11.391474], [-0.011186, 6.415635, 10.521708], [2.052061, 8.226918, 9.635649], [2.053755, 5.533877, 8.670072], [4.105915, 7.308592, 7.646565], [0.00117, 4.543521, 7.037665], [2.060068, 6.35106, 5.729381], [2.049041, -0.486623, 15.318769]]}, "relaxed_by_dft_angstrom": {"symbols": ["Ag", "Ag", "Ag", "Ag", "Ag", "Ag", "Ag", "Ag", "Ag", "Ag", "Ag", "Ag", "Ag", "Ag", "Ag", "Ag", "Ag", "Ag", "Ag", "Ag", "Ag", "Ag", "Ag", "Ag", "Ag", "Ag", "Ag", "Ag", "Ag", "Ag", "Ag", "Ag", "Ag", "Ag", "Ag", "Ag", "Ag", "Ag", "Ag", "Ag", "Ag", "Ag", "Ag", "Ag", "Ag", "Ag", "Ag", "Ag", "Ag", "Ag", "Ag", "Ag", "Ag", "Ag", "Ag", "Ag", "Ag", "Ag", "Ag", "Ag", "Ag", "Ag", "Ag", "Ag", "Ag", "Ag", "Ag", "Ag", "Ag", "Ag", "Ag", "Ag", "Ag", "Ag", "Ag", "Ag", "Ag", "Ag", "Ag", "Ag", "Ag", "Ag", "Ag", "Ag", "Ag", "Ag", "Ag", "Ag", "O"], "cell": [[8.2096, 0.0, 0.0], [0.0, 9.178612, 0.0], [-2.086607, -0.99435, 21.018016]], "positions": [[4.090133, 8.238209, 16.643981], [6.144265, 0.894002, 17.211945], [4.094244, 2.670826, 18.270661], [4.087757, -0.031377, 19.246897], [6.142103, 1.784651, 20.097951], [6.141463, -0.964388, 21.04613], [2.068571, 1.866668, 0.958929], [4.122225, 3.678803, 1.805793], [4.120803, 0.982823, 2.790544], [2.065762, 2.762071, 3.822119], [2.069162, -0.003639, 4.419367], [4.134239, 1.978993, 15.316736], [6.154271, 3.70968, 14.009728], [2.04944, 0.958009, 13.403712], [4.106052, 2.698261, 12.375115], [4.101282, 0.007365, 11.397777], [2.051947, 1.817523, 10.537633], [4.10462, 3.631661, 9.639901], [4.106453, 0.941096, 8.670652], [6.158881, 2.728617, 7.638625], [2.054684, -0.03314, 7.030714], [4.112649, 1.781125, 5.728939], [6.144892, 3.676234, 16.6376], [-0.017215, 5.483462, 17.274258], [6.143963, 7.285361, 18.247398], [6.141808, 4.559125, 19.25335], [-0.029225, 6.378957, 20.102998], [-0.015955, 3.622694, 21.039943], [4.122545, 6.459387, 0.959643], [6.173322, 8.269139, 1.81836], [6.172702, 5.570212, 2.786465], [4.119761, 7.349681, 3.829707], [4.120862, 4.582058, 4.414312], [6.148854, 6.452541, 15.320248], [-0.006257, 8.275559, 14.003172], [4.105716, 5.516385, 13.365771], [6.154806, 7.314926, 12.394003], [6.155716, 4.60007, 11.391134], [4.113866, 6.41438, 10.516246], [6.15623, 8.222201, 9.636469], [6.156322, 5.533166, 8.662841], [0.002974, 7.31781, 7.633696], [4.102279, 4.550079, 7.030789], [6.166058, 6.364062, 5.730617], [-0.011494, 8.239723, 16.64366], [2.041124, 0.930873, 17.242841], [-0.015088, 2.669347, 18.267985], [-0.012144, -0.032388, 19.247487], [2.036926, 1.782827, 20.083624], [2.036788, -0.958553, 21.053085], [6.176825, 1.866495, 0.962513], [0.017688, 3.681088, 1.816425], [0.016264, 0.979679, 2.790015], [6.174031, 2.763764, 3.824465], [6.171484, -0.001585, 4.420374], [-0.045009, 1.979089, 15.318888], [2.049142, 3.704086, 14.009059], [6.153606, 0.928614, 13.425865], [-0.006068, 2.697797, 12.374013], [-0.000399, 0.007265, 11.39764], [6.155313, 1.818952, 10.519572], [-0.000582, 3.631422, 9.641659], [7.2e-05, 0.941006, 8.670743], [2.054746, 2.724999, 7.655609], [6.157538, -0.036373, 7.033023], [0.010327, 1.779711, 5.731582], [2.04044, 3.678937, 16.634058], [4.097569, 5.48323, 17.274999], [2.038713, 7.251806, 18.321532], [2.039003, 4.556316, 19.257004], [4.104335, 6.379169, 20.103223], [4.089711, 3.622046, 21.042092], [0.018287, 6.456234, 0.965591], [2.071398, 8.269946, 1.8172], [2.069403, 5.569608, 2.784448], [0.014861, 7.352976, 3.825269], [0.015776, 4.588095, 4.420449], [2.044528, 6.267236, 15.320214], [4.104705, 8.276664, 14.004337], [-0.007168, 5.515352, 13.363496], [2.050476, 7.283077, 12.331471], [2.049867, 4.595847, 11.388641], [-0.011301, 6.413882, 10.514603], [2.053535, 8.227285, 9.631233], [2.054427, 5.536718, 8.66943], [4.105011, 7.31676, 7.634833], [0.003984, 4.551013, 7.035534], [2.061541, 6.363942, 5.72795], [2.037335, -0.561652, 15.336093]]}}, {"cell": "Σ5(210) tilt boundary with one O", "site": "interstitial, 5 neighbours at 2.24–2.29 Å and the next at 3.32", "energy_from_the_grain_eV": -0.68, "k_mesh": [4, 4, 2], "energy_eV": -669707.8149781312, "stress_GPa": [[0.8531, 0.0217, -0.0472], [0.0217, 0.7388, 0.0112], [-0.0472, 0.0112, -0.3888]], "total_site_moment_bohr_magnetons": 0.0, "start_made_by": "relaxation in the learned potential PET-OMat", "start_angstrom": {"symbols": ["Ag", "Ag", "Ag", "Ag", "Ag", "Ag", "Ag", "Ag", "Ag", "Ag", "Ag", "Ag", "Ag", "Ag", "Ag", "Ag", "Ag", "Ag", "Ag", "Ag", "Ag", "Ag", "Ag", "Ag", "Ag", "Ag", "Ag", "Ag", "Ag", "Ag", "Ag", "Ag", "Ag", "Ag", "Ag", "Ag", "Ag", "Ag", "Ag", "Ag", "Ag", "Ag", "Ag", "Ag", "Ag", "Ag", "Ag", "Ag", "Ag", "Ag", "Ag", "Ag", "Ag", "Ag", "Ag", "Ag", "Ag", "Ag", "Ag", "Ag", "Ag", "Ag", "Ag", "Ag", "Ag", "Ag", "Ag", "Ag", "Ag", "Ag", "Ag", "Ag", "Ag", "Ag", "Ag", "Ag", "Ag", "Ag", "Ag", "Ag", "Ag", "Ag", "Ag", "Ag", "Ag", "Ag", "Ag", "Ag", "O"], "cell": [[8.2096, 0.0, 0.0], [0.0, 9.178612, 0.0], [-2.086607, -0.99435, 21.018016]], "positions": [[4.124417, 8.265184, 16.641671], [6.138411, 0.916992, 17.296965], [4.095674, 2.676354, 18.289353], [4.085975, -0.029239, 19.260412], [6.144905, 1.792173, 20.116854], [6.142881, -0.961044, 21.058018], [2.076427, 1.871342, 0.968971], [4.12713, 3.682305, 1.818066], [4.12502, 0.97961, 2.791706], [2.069729, 2.762023, 3.818038], [2.068032, -0.003051, 4.415689], [4.145174, 1.802741, 15.320248], [6.187038, 3.671039, 14.008257], [2.048587, 0.883364, 13.388458], [4.103348, 2.691432, 12.363729], [4.097231, -0.00274, 11.385042], [2.052907, 1.809189, 10.517698], [4.097232, 3.623159, 9.637067], [4.106137, 0.930954, 8.663983], [6.158338, 2.707673, 7.639827], [2.056905, -0.058931, 7.031115], [4.110042, 1.758558, 5.730496], [6.174399, 3.652267, 16.63855], [-0.018628, 5.501522, 17.278989], [6.145804, 7.282432, 18.307721], [6.15176, 4.557765, 19.257876], [-0.007647, 6.378214, 20.116789], [-0.014341, 3.624468, 21.053327], [4.125066, 6.458002, 0.967612], [6.174982, 8.268911, 1.813827], [6.175994, 5.569075, 2.784368], [4.121228, 7.34898, 3.822457], [4.12565, 4.584897, 4.417943], [6.195807, 6.472658, 15.318657], [-0.054898, 8.3051, 14.001246], [4.152685, 5.509421, 13.305037], [6.154148, 7.295333, 12.342386], [6.160157, 4.582514, 11.387626], [4.097434, 6.395116, 10.521233], [6.151903, 8.208853, 9.622342], [6.158197, 5.51554, 8.663017], [0.00132, 7.297967, 7.64147], [4.106379, 4.529655, 7.034903], [6.166596, 6.349085, 5.728342], [-0.063548, 8.284368, 16.643426], [2.04084, 0.86496, 17.254095], [-0.001007, 2.672149, 18.291638], [-0.019556, -0.025809, 19.266074], [2.042266, 1.790093, 20.105681], [2.038145, -0.959015, 21.052886], [6.177614, 1.869799, 0.964773], [0.014929, 3.681753, 1.819978], [0.019539, 0.981887, 2.787045], [6.173532, 2.757054, 3.821832], [6.17858, -0.007465, 4.412523], [-0.03716, 1.858255, 15.320825], [2.000073, 3.601479, 13.986687], [6.144396, 0.934266, 13.346743], [0.005519, 2.682749, 12.352379], [-0.012267, -0.002957, 11.377573], [6.154575, 1.814554, 10.503588], [-0.002555, 3.618273, 9.628069], [0.003673, 0.928599, 8.660114], [2.054085, 2.707857, 7.647915], [6.156607, -0.054133, 7.028954], [0.010545, 1.760014, 5.73087], [2.003725, 3.582337, 16.655993], [4.147246, 5.494935, 17.343193], [2.032724, 7.290262, 18.287036], [2.031681, 4.565805, 19.249906], [4.088188, 6.374035, 20.105592], [4.087333, 3.629681, 21.044516], [0.021529, 6.458253, 0.967051], [2.074111, 8.270568, 1.820352], [2.072773, 5.566362, 2.787832], [0.018904, 7.347811, 3.8165], [0.01593, 4.586159, 4.416284], [1.902738, 6.780146, 15.31658], [4.130216, 8.281757, 14.000999], [-0.012957, 5.520814, 13.35974], [2.039722, 7.305904, 12.360462], [2.040283, 4.590205, 11.395523], [0.002164, 6.400308, 10.502357], [2.052178, 8.212274, 9.629199], [2.054001, 5.518486, 8.661717], [4.108394, 7.293613, 7.649404], [0.002962, 4.533097, 7.032428], [2.062923, 6.34849, 5.728408], [3.217856, 4.988296, 15.326467]]}, "relaxed_by_dft_angstrom": {"symbols": ["Ag", "Ag", "Ag", "Ag", "Ag", "Ag", "Ag", "Ag", "Ag", "Ag", "Ag", "Ag", "Ag", "Ag", "Ag", "Ag", "Ag", "Ag", "Ag", "Ag", "Ag", "Ag", "Ag", "Ag", "Ag", "Ag", "Ag", "Ag", "Ag", "Ag", "Ag", "Ag", "Ag", "Ag", "Ag", "Ag", "Ag", "Ag", "Ag", "Ag", "Ag", "Ag", "Ag", "Ag", "Ag", "Ag", "Ag", "Ag", "Ag", "Ag", "Ag", "Ag", "Ag", "Ag", "Ag", "Ag", "Ag", "Ag", "Ag", "Ag", "Ag", "Ag", "Ag", "Ag", "Ag", "Ag", "Ag", "Ag", "Ag", "Ag", "Ag", "Ag", "Ag", "Ag", "Ag", "Ag", "Ag", "Ag", "Ag", "Ag", "Ag", "Ag", "Ag", "Ag", "Ag", "Ag", "Ag", "Ag", "O"], "cell": [[8.2096, 0.0, 0.0], [0.0, 9.178612, 0.0], [-2.086607, -0.99435, 21.018016]], "positions": [[4.125861, 8.26051, 16.640497], [6.138219, 0.913363, 17.289356], [4.093984, 2.671068, 18.283457], [4.084722, -0.030296, 19.260727], [6.145377, 1.789579, 20.114107], [6.139882, -0.964047, 21.059542], [2.076454, 1.870474, 0.971657], [4.124954, 3.683971, 1.817354], [4.123686, 0.986443, 2.795144], [2.066005, 2.769863, 3.830477], [2.068771, 0.001858, 4.418353], [4.150091, 1.78441, 15.318965], [6.18467, 3.667551, 14.008391], [2.052781, 0.875996, 13.400089], [4.102774, 2.687938, 12.364011], [4.094012, -0.004624, 11.384735], [2.051532, 1.808033, 10.514898], [4.096085, 3.622488, 9.638196], [4.105231, 0.932826, 8.662842], [6.156019, 2.715364, 7.62935], [2.054641, -0.050977, 7.028637], [4.109351, 1.768745, 5.729068], [6.172929, 3.651391, 16.634748], [-0.014748, 5.495573, 17.269572], [6.146402, 7.277526, 18.303044], [6.149942, 4.553405, 19.254931], [-0.00744, 6.375781, 20.114111], [-0.015791, 3.623565, 21.050274], [4.123676, 6.456374, 0.969793], [6.173385, 8.268217, 1.816054], [6.173601, 5.573636, 2.78911], [4.120506, 7.35607, 3.833628], [4.121819, 4.589036, 4.420442], [6.207303, 6.469664, 15.319715], [-0.053565, 8.303186, 14.00541], [4.159175, 5.506917, 13.310696], [6.157408, 7.289872, 12.346377], [6.160907, 4.579667, 11.386666], [4.099174, 6.392249, 10.523559], [6.150728, 8.207246, 9.625203], [6.156939, 5.518568, 8.661138], [0.000212, 7.304999, 7.630346], [4.107058, 4.540624, 7.031739], [6.162629, 6.365323, 5.72807], [-0.061728, 8.284494, 16.644138], [2.043803, 0.860561, 17.237389], [-0.000263, 2.668286, 18.28541], [-0.020791, -0.029528, 19.268944], [2.041526, 1.78788, 20.10428], [2.039079, -0.962384, 21.05376], [6.177331, 1.869312, 0.966978], [0.014903, 3.68222, 1.820588], [0.019396, 0.987109, 2.792122], [6.171074, 2.766122, 3.832217], [6.177282, -0.000806, 4.415813], [-0.040569, 1.846719, 15.319603], [2.003977, 3.592908, 13.987878], [6.146239, 0.92969, 13.34959], [0.007673, 2.681318, 12.353732], [-0.011358, -0.003974, 11.377277], [6.153179, 1.812169, 10.501905], [-0.003935, 3.617213, 9.627561], [0.002876, 0.931531, 8.65838], [2.054415, 2.716405, 7.637688], [6.155235, -0.048515, 7.027453], [0.009251, 1.773189, 5.729134], [2.002042, 3.577834, 16.652297], [4.149897, 5.493265, 17.335503], [2.033716, 7.287592, 18.28111], [2.033139, 4.564128, 19.2453], [4.08535, 6.372094, 20.10186], [4.086096, 3.627193, 21.045597], [0.019061, 6.458462, 0.96919], [2.071663, 8.271834, 1.820787], [2.071048, 5.572144, 2.790409], [0.016291, 7.358159, 3.828632], [0.013716, 4.594148, 4.418013], [1.905548, 6.774728, 15.320672], [4.13481, 8.274332, 14.005607], [-0.007016, 5.514728, 13.37226], [2.040008, 7.302609, 12.3646], [2.041096, 4.590309, 11.398005], [0.000153, 6.398968, 10.500699], [2.052044, 8.210465, 9.631971], [2.051603, 5.518691, 8.660781], [4.105009, 7.301387, 7.647162], [0.00098, 4.539336, 7.02879], [2.061917, 6.360319, 5.728688], [3.234867, 4.971124, 15.324335]]}}, {"cell": "Σ5(210) tilt boundary with one O", "site": "interstitial, 6 neighbours at 2.30–2.33 Å and the next at 3.70", "energy_from_the_grain_eV": -0.553, "k_mesh": [4, 4, 2], "energy_eV": -669707.6795235819, "stress_GPa": [[0.7189, 0.0004, -0.0397], [0.0004, 0.6558, 0.0171], [-0.0397, 0.0171, -0.615]], "total_site_moment_bohr_magnetons": 0.0, "start_made_by": "relaxation in the learned potential PET-OMat", "start_angstrom": {"symbols": ["Ag", "Ag", "Ag", "Ag", "Ag", "Ag", "Ag", "Ag", "Ag", "Ag", "Ag", "Ag", "Ag", "Ag", "Ag", "Ag", "Ag", "Ag", "Ag", "Ag", "Ag", "Ag", "Ag", "Ag", "Ag", "Ag", "Ag", "Ag", "Ag", "Ag", "Ag", "Ag", "Ag", "Ag", "Ag", "Ag", "Ag", "Ag", "Ag", "Ag", "Ag", "Ag", "Ag", "Ag", "Ag", "Ag", "Ag", "Ag", "Ag", "Ag", "Ag", "Ag", "Ag", "Ag", "Ag", "Ag", "Ag", "Ag", "Ag", "Ag", "Ag", "Ag", "Ag", "Ag", "Ag", "Ag", "Ag", "Ag", "Ag", "Ag", "Ag", "Ag", "Ag", "Ag", "Ag", "Ag", "Ag", "Ag", "Ag", "Ag", "Ag", "Ag", "Ag", "Ag", "Ag", "Ag", "Ag", "Ag", "O"], "cell": [[8.2096, 0.0, 0.0], [0.0, 9.178612, 0.0], [-2.086607, -0.99435, 21.018016]], "positions": [[4.087014, 8.240313, 16.633859], [6.142343, 0.884624, 17.22846], [4.089503, 2.663976, 18.255552], [4.089708, -0.034656, 19.22928], [6.140536, 1.779291, 20.078885], [6.139866, -0.977789, 21.015668], [2.068178, 1.857257, 0.927633], [4.119905, 3.66051, 1.784165], [4.118925, 0.974262, 2.774621], [2.045159, 2.734983, 3.775964], [2.04579, -0.000459, 4.413034], [4.094322, 1.883938, 15.318562], [6.151571, 3.700986, 14.021667], [2.046012, 0.937787, 13.413518], [4.10018, 2.719989, 12.392231], [4.101029, 0.033293, 11.424155], [2.047572, 1.837446, 10.556057], [4.101902, 3.638221, 9.671571], [4.103011, 0.963349, 8.686304], [6.174497, 2.722934, 7.685762], [2.03014, -0.013838, 7.051371], [4.11003, 1.752131, 5.732844], [6.141578, 3.649006, 16.632703], [-0.01461, 5.474469, 17.225445], [6.140692, 7.257769, 18.26027], [6.14066, 4.554588, 19.222194], [-0.015063, 6.369166, 20.071508], [-0.018612, 3.611609, 21.005039], [4.120248, 6.44384, 0.919381], [6.165239, 8.26859, 1.785611], [6.168679, 5.53539, 2.73523], [4.12034, 7.376103, 3.672645], [4.121503, 4.482304, 4.381256], [6.146608, 6.476108, 15.328026], [-0.005117, 8.293682, 14.022838], [4.098956, 5.52783, 13.418913], [6.150812, 7.306875, 12.40414], [6.154223, 4.61295, 11.431488], [4.10121, 6.421535, 10.564666], [6.149338, 8.24499, 9.677659], [6.152385, 5.525024, 8.717282], [-0.002463, 7.338776, 7.79653], [4.102475, 4.472613, 7.074495], [6.436377, 6.476567, 5.726195], [-0.014184, 8.238919, 16.635834], [2.037186, 0.885779, 17.231989], [-0.016383, 2.664109, 18.255386], [-0.0179, -0.03441, 19.229582], [2.035393, 1.780015, 20.078499], [2.034667, -0.966906, 21.017354], [6.173882, 1.857812, 0.926969], [0.01591, 3.670807, 1.792562], [0.015475, 0.966717, 2.742934], [6.191335, 2.734426, 3.773445], [6.191936, 0.001706, 4.412183], [-0.010293, 1.883916, 15.319876], [2.048389, 3.701183, 14.022731], [6.152532, 0.937931, 13.411914], [-0.003768, 2.720634, 12.393071], [-0.003172, 0.023773, 11.427774], [6.15585, 1.837582, 10.556041], [-0.002934, 3.649113, 9.663724], [-0.002401, 0.9571, 8.713523], [2.032413, 2.722827, 7.6869], [6.174119, -0.014043, 7.050617], [0.004793, 1.790005, 5.73418], [2.036704, 3.649151, 16.634201], [4.089978, 5.474252, 17.225093], [2.036934, 7.257536, 18.264333], [2.036099, 4.553628, 19.226317], [4.085885, 6.369397, 20.071955], [4.088684, 3.611425, 21.004994], [0.016428, 6.44578, 0.910303], [2.075605, 8.267768, 1.786264], [2.070286, 5.535046, 2.737748], [0.013583, 7.352252, 3.671184], [0.012855, 4.575453, 4.405406], [2.042856, 6.475953, 15.32871], [4.100892, 8.296781, 14.020545], [-0.005326, 5.526702, 13.421892], [2.050615, 7.307199, 12.405212], [2.048055, 4.613022, 11.432119], [-0.003233, 6.423833, 10.576645], [2.055327, 8.245088, 9.677882], [2.052829, 5.524685, 8.717346], [4.102895, 7.366524, 7.798824], [-0.002375, 4.561486, 7.051271], [1.784449, 6.473874, 5.738034], [4.109059, 6.335286, 5.733823]]}, "relaxed_by_dft_angstrom": {"symbols": ["Ag", "Ag", "Ag", "Ag", "Ag", "Ag", "Ag", "Ag", "Ag", "Ag", "Ag", "Ag", "Ag", "Ag", "Ag", "Ag", "Ag", "Ag", "Ag", "Ag", "Ag", "Ag", "Ag", "Ag", "Ag", "Ag", "Ag", "Ag", "Ag", "Ag", "Ag", "Ag", "Ag", "Ag", "Ag", "Ag", "Ag", "Ag", "Ag", "Ag", "Ag", "Ag", "Ag", "Ag", "Ag", "Ag", "Ag", "Ag", "Ag", "Ag", "Ag", "Ag", "Ag", "Ag", "Ag", "Ag", "Ag", "Ag", "Ag", "Ag", "Ag", "Ag", "Ag", "Ag", "Ag", "Ag", "Ag", "Ag", "Ag", "Ag", "Ag", "Ag", "Ag", "Ag", "Ag", "Ag", "Ag", "Ag", "Ag", "Ag", "Ag", "Ag", "Ag", "Ag", "Ag", "Ag", "Ag", "Ag", "O"], "cell": [[8.2096, 0.0, 0.0], [0.0, 9.178612, 0.0], [-2.086607, -0.99435, 21.018016]], "positions": [[4.084817, 8.233514, 16.628807], [6.142775, 0.873604, 17.215464], [4.090295, 2.657353, 18.250682], [4.090237, -0.037718, 19.226871], [6.140342, 1.778284, 20.075335], [6.139149, -0.976937, 21.014646], [2.068744, 1.858951, 0.930663], [4.120211, 3.668071, 1.78799], [4.118565, 0.979821, 2.774157], [2.051407, 2.743794, 3.78636], [2.049783, 0.00449, 4.41476], [4.092659, 1.867951, 15.322275], [6.151556, 3.698062, 14.024391], [2.046069, 0.933142, 13.422622], [4.099866, 2.720307, 12.391215], [4.100692, 0.032714, 11.42258], [2.049267, 1.838485, 10.558472], [4.102593, 3.642066, 9.670164], [4.103086, 0.966089, 8.687656], [6.169933, 2.73156, 7.675104], [2.034965, -0.007841, 7.048945], [4.110613, 1.757692, 5.730236], [6.140667, 3.639564, 16.629639], [-0.013553, 5.462765, 17.217238], [6.139756, 7.252035, 18.25521], [6.140583, 4.552452, 19.222981], [-0.01653, 6.368429, 20.071203], [-0.018375, 3.611358, 21.003263], [4.121726, 6.441626, 0.922634], [6.168184, 8.269918, 1.785637], [6.168851, 5.541904, 2.746214], [4.121381, 7.385543, 3.666703], [4.121854, 4.49446, 4.386592], [6.144542, 6.461859, 15.325397], [-0.004433, 8.29079, 14.027562], [4.097853, 5.522494, 13.426375], [6.153279, 7.306494, 12.406621], [6.153801, 4.615138, 11.429129], [4.101141, 6.42038, 10.564858], [6.151168, 8.244672, 9.677738], [6.152557, 5.528514, 8.70795], [-0.002429, 7.346803, 7.779422], [4.100494, 4.480941, 7.07078], [6.43585, 6.473059, 5.726497], [-0.010752, 8.228506, 16.634259], [2.036806, 0.876729, 17.223671], [-0.017085, 2.658157, 18.249738], [-0.019231, -0.03678, 19.229175], [2.035148, 1.779482, 20.079944], [2.034765, -0.967056, 21.018571], [6.173925, 1.859032, 0.927963], [0.017336, 3.671198, 1.792342], [0.015482, 0.971377, 2.748927], [6.185571, 2.744008, 3.783864], [6.188561, 0.007028, 4.413368], [-0.008843, 1.872785, 15.324604], [2.048418, 3.698021, 14.026453], [6.153341, 0.933814, 13.421786], [-0.004293, 2.720764, 12.39402], [-0.00387, 0.025655, 11.428277], [6.152841, 1.838337, 10.55641], [-0.002801, 3.647187, 9.66488], [-0.003421, 0.960829, 8.709844], [2.036622, 2.731081, 7.677777], [6.170601, -0.00947, 7.047811], [0.006778, 1.795641, 5.732171], [2.037724, 3.640751, 16.631995], [4.088322, 5.464347, 17.215281], [2.038218, 7.251583, 18.263853], [2.035723, 4.551678, 19.225957], [4.086903, 6.366978, 20.070208], [4.088534, 3.611715, 21.00561], [0.015735, 6.444793, 0.919447], [2.073241, 8.270063, 1.787017], [2.0716, 5.542004, 2.747089], [0.014444, 7.361594, 3.687258], [0.0137, 4.573628, 4.40691], [2.043593, 6.462857, 15.327411], [4.099193, 8.290203, 14.020793], [-0.004603, 5.522245, 13.428852], [2.047675, 7.306258, 12.403759], [2.047186, 4.613639, 11.429915], [-0.003201, 6.422981, 10.569895], [2.05288, 8.244722, 9.677923], [2.051501, 5.528276, 8.710901], [4.102141, 7.375526, 7.808985], [-0.001441, 4.558937, 7.048592], [1.78471, 6.473704, 5.740123], [4.108919, 6.369987, 5.739198]]}}, {"cell": "Σ5(210) tilt boundary with one O", "site": "in place of one Ag, 0.4 Å from site 1, with like sites only 2.62 Å apart, 7 neighbours at 2.31–2.72 Å and the next at 3.37", "energy_from_the_grain_eV": -0.524, "k_mesh": [4, 4, 2], "energy_eV": -662103.6579630547, "stress_GPa": [[1.8955, 0.0086, -0.0498], [0.0086, 1.8907, 0.0371], [-0.0498, 0.0371, 1.0406]], "total_site_moment_bohr_magnetons": 0.0, "start_made_by": "relaxation in the learned potential PET-OMat", "start_angstrom": {"symbols": ["Ag", "Ag", "Ag", "Ag", "Ag", "Ag", "Ag", "Ag", "Ag", "Ag", "Ag", "Ag", "Ag", "Ag", "Ag", "Ag", "Ag", "Ag", "Ag", "Ag", "Ag", "Ag", "Ag", "Ag", "Ag", "Ag", "Ag", "Ag", "Ag", "Ag", "Ag", "Ag", "Ag", "Ag", "Ag", "Ag", "Ag", "Ag", "Ag", "Ag", "Ag", "Ag", "Ag", "Ag", "O", "Ag", "Ag", "Ag", "Ag", "Ag", "Ag", "Ag", "Ag", "Ag", "Ag", "Ag", "Ag", "Ag", "Ag", "Ag", "Ag", "Ag", "Ag", "Ag", "Ag", "Ag", "Ag", "Ag", "Ag", "Ag", "Ag", "Ag", "Ag", "Ag", "Ag", "Ag", "Ag", "Ag", "Ag", "Ag", "Ag", "Ag", "Ag", "Ag", "Ag", "Ag", "Ag", "Ag"], "cell": [[8.2096, 0.0, 0.0], [0.0, 9.178612, 0.0], [-2.086607, -0.99435, 21.018016]], "positions": [[4.08898, 8.297899, 16.638584], [6.351464, 0.813088, 16.968747], [4.08994, 2.554001, 18.199156], [4.085555, -0.057528, 19.216754], [6.146274, 1.775801, 20.012307], [6.155168, -0.976763, 20.98501], [2.068084, 1.84461, 0.877065], [4.121968, 3.657529, 1.769775], [4.11673, 0.947873, 2.75408], [2.065474, 2.71784, 3.76117], [2.067458, -0.035743, 4.428363], [4.095628, 1.843132, 15.329592], [6.080133, 3.730846, 13.993795], [1.982505, 0.930421, 13.518583], [4.100762, 2.672318, 12.371506], [4.101994, 0.006313, 11.438365], [2.030257, 1.824252, 10.582766], [4.102663, 3.645564, 9.661807], [4.103942, 0.934238, 8.720811], [6.159705, 2.710787, 7.689086], [2.048065, -0.047688, 7.06886], [4.108987, 1.7526, 5.74244], [6.093213, 3.651918, 16.628369], [-0.014313, 5.537403, 17.024256], [6.221777, 7.283995, 18.158668], [6.146681, 4.585053, 19.208839], [-0.017611, 6.368835, 20.06869], [-0.017598, 3.614231, 21.000283], [4.127604, 6.444628, 0.925271], [6.172304, 8.261792, 1.791674], [6.170277, 5.533814, 2.744552], [4.11919, 7.313559, 3.785486], [4.120458, 4.543594, 4.401906], [5.966641, 6.385176, 15.309015], [-0.005025, 8.310803, 14.665859], [4.099249, 5.564878, 13.256761], [6.260717, 7.345652, 12.513142], [6.164257, 4.650985, 11.40029], [4.10247, 6.462312, 10.532019], [6.189124, 8.238629, 9.713095], [6.159033, 5.545843, 8.671337], [-0.000404, 7.305022, 7.659187], [4.102645, 4.538373, 7.037625], [6.158787, 6.341691, 5.722139], [-0.036296, 8.195703, 16.962425], [1.838909, 0.819491, 16.985913], [-0.015466, 2.738522, 18.228736], [-0.015141, -0.013875, 19.142529], [2.029283, 1.777552, 20.014285], [2.018132, -0.977931, 20.984866], [6.172648, 1.85114, 0.902458], [0.013109, 3.656501, 1.765428], [0.016058, 0.947639, 2.756434], [6.169624, 2.717639, 3.771683], [6.168671, -0.035028, 4.426224], [-0.007141, 2.209974, 15.245456], [2.120109, 3.729554, 13.994242], [6.215112, 0.93064, 13.519663], [-0.004135, 2.784822, 12.385582], [-0.004567, 0.013248, 11.630609], [6.173946, 1.825106, 10.582548], [-0.001896, 3.649864, 9.645211], [-0.001687, 0.92306, 8.745963], [2.049156, 2.710684, 7.690831], [6.159276, -0.048097, 7.067938], [0.007775, 1.75218, 5.740843], [2.087188, 3.656353, 16.628912], [4.090327, 5.502393, 17.328017], [1.953018, 7.286651, 18.155385], [2.028937, 4.587769, 19.208568], [4.088614, 6.406382, 20.052128], [4.086142, 3.607499, 20.965687], [0.008604, 6.444233, 0.926457], [2.067029, 8.254377, 1.800115], [2.067757, 5.535609, 2.755378], [0.010594, 7.314885, 3.788525], [0.011445, 4.54416, 4.392461], [2.223003, 6.385096, 15.307967], [4.099211, 8.308382, 14.017075], [-0.005663, 5.554863, 13.573354], [1.938749, 7.345703, 12.513064], [2.039195, 4.650773, 11.400806], [-0.0031, 6.433564, 10.564689], [2.016152, 8.238895, 9.713654], [2.048138, 5.546684, 8.672283], [4.10453, 7.312707, 7.681641], [-0.000896, 4.53603, 7.024021], [2.062568, 6.340315, 5.722706]]}, "relaxed_by_dft_angstrom": {"symbols": ["Ag", "Ag", "Ag", "Ag", "Ag", "Ag", "Ag", "Ag", "Ag", "Ag", "Ag", "Ag", "Ag", "Ag", "Ag", "Ag", "Ag", "Ag", "Ag", "Ag", "Ag", "Ag", "Ag", "Ag", "Ag", "Ag", "Ag", "Ag", "Ag", "Ag", "Ag", "Ag", "Ag", "Ag", "Ag", "Ag", "Ag", "Ag", "Ag", "Ag", "Ag", "Ag", "Ag", "Ag", "O", "Ag", "Ag", "Ag", "Ag", "Ag", "Ag", "Ag", "Ag", "Ag", "Ag", "Ag", "Ag", "Ag", "Ag", "Ag", "Ag", "Ag", "Ag", "Ag", "Ag", "Ag", "Ag", "Ag", "Ag", "Ag", "Ag", "Ag", "Ag", "Ag", "Ag", "Ag", "Ag", "Ag", "Ag", "Ag", "Ag", "Ag", "Ag", "Ag", "Ag", "Ag", "Ag", "Ag"], "cell": [[8.2096, 0.0, 0.0], [0.0, 9.178612, 0.0], [-2.086607, -0.99435, 21.018016]], "positions": [[4.088822, 8.291119, 16.643134], [6.367009, 0.794381, 16.935329], [4.089145, 2.5405, 18.1888], [4.085863, -0.06643, 19.216455], [6.144141, 1.771797, 20.007029], [6.155841, -0.983449, 20.987389], [2.066887, 1.841173, 0.885934], [4.124829, 3.654714, 1.770781], [4.119353, 0.947378, 2.760403], [2.067037, 2.725908, 3.759033], [2.066841, -0.024117, 4.434265], [4.09368, 1.838068, 15.327375], [6.080813, 3.723986, 13.99427], [1.970922, 0.916303, 13.526839], [4.101869, 2.664332, 12.374486], [4.101009, 0.000514, 11.438136], [2.033236, 1.822327, 10.585511], [4.102289, 3.645274, 9.661332], [4.103236, 0.937661, 8.716898], [6.159915, 2.722285, 7.676424], [2.047438, -0.03704, 7.066432], [4.106862, 1.774882, 5.738912], [6.100164, 3.648085, 16.627387], [-0.016648, 5.540422, 16.987895], [6.231047, 7.274053, 18.156604], [6.149654, 4.583542, 19.207749], [-0.018633, 6.361853, 20.077184], [-0.016814, 3.609324, 21.001771], [4.131748, 6.440964, 0.930209], [6.17276, 8.25852, 1.793887], [6.171085, 5.534054, 2.752596], [4.119849, 7.324774, 3.800549], [4.114416, 4.556049, 4.404154], [5.956273, 6.372623, 15.309217], [-0.004837, 8.287288, 14.685625], [4.100362, 5.556424, 13.257129], [6.271299, 7.342758, 12.518957], [6.162596, 4.651063, 11.396168], [4.100652, 6.46435, 10.532015], [6.190731, 8.237039, 9.712342], [6.156338, 5.553769, 8.666853], [0.00059, 7.316295, 7.643829], [4.103748, 4.546017, 7.034064], [6.161586, 6.356773, 5.721059], [-0.023876, 8.257829, 16.995156], [1.819778, 0.801239, 16.955891], [-0.016423, 2.72744, 18.22675], [-0.017572, -0.015497, 19.164048], [2.02957, 1.774466, 20.011444], [2.015937, -0.983707, 20.98551], [6.17265, 1.84373, 0.909588], [0.009724, 3.655128, 1.765516], [0.01345, 0.947151, 2.761708], [6.16909, 2.728769, 3.787059], [6.169812, -0.026419, 4.432221], [-0.006321, 2.208217, 15.23583], [2.121403, 3.720741, 13.99776], [6.228847, 0.91768, 13.53151], [-0.005061, 2.789129, 12.380835], [-0.004958, 0.015373, 11.618995], [6.171122, 1.822345, 10.581818], [-0.001934, 3.65013, 9.642864], [-0.001424, 0.925462, 8.745735], [2.049155, 2.720815, 7.680277], [6.159833, -0.035893, 7.066546], [0.011618, 1.768435, 5.740738], [2.078938, 3.652862, 16.63111], [4.090526, 5.494566, 17.317252], [1.94277, 7.275289, 18.15197], [2.024803, 4.586913, 19.21029], [4.087335, 6.402756, 20.046161], [4.085132, 3.600407, 20.963331], [0.003336, 6.440578, 0.928441], [2.066682, 8.251835, 1.807014], [2.067131, 5.540947, 2.751243], [0.011367, 7.325314, 3.801642], [0.019141, 4.552838, 4.395596], [2.231824, 6.371076, 15.306153], [4.100896, 8.304581, 14.021818], [-0.004905, 5.547659, 13.596863], [1.929419, 7.343604, 12.518795], [2.039115, 4.650054, 11.398689], [-0.001806, 6.429785, 10.559297], [2.014176, 8.238728, 9.713449], [2.049656, 5.551814, 8.668179], [4.103454, 7.323406, 7.666338], [-0.000893, 4.547235, 7.021405], [2.060714, 6.358871, 5.724597]]}}, {"cell": "clean Σ9(221) tilt boundary", "dft_version": "0.2.0", "k_mesh": [4, 4, 2], "energy_eV": -729973.9654584253, "stress_GPa": [[0.9094, 0.0, -0.0], [0.0, -0.1898, 0.0012], [-0.0, 0.0012, -0.1653]], "total_site_moment_bohr_magnetons": 0.0, "start_made_by": "relaxation in the learned potential PET-OMat", "start_angstrom": {"symbols": ["Ag", "Ag", "Ag", "Ag", "Ag", "Ag", "Ag", "Ag", "Ag", "Ag", "Ag", "Ag", "Ag", "Ag", "Ag", "Ag", "Ag", "Ag", "Ag", "Ag", "Ag", "Ag", "Ag", "Ag", "Ag", "Ag", "Ag", "Ag", "Ag", "Ag", "Ag", "Ag", "Ag", "Ag", "Ag", "Ag", "Ag", "Ag", "Ag", "Ag", "Ag", "Ag", "Ag", "Ag", "Ag", "Ag", "Ag", "Ag", "Ag", "Ag", "Ag", "Ag", "Ag", "Ag", "Ag", "Ag", "Ag", "Ag", "Ag", "Ag", "Ag", "Ag", "Ag", "Ag", "Ag", "Ag", "Ag", "Ag", "Ag", "Ag", "Ag", "Ag", "Ag", "Ag", "Ag", "Ag", "Ag", "Ag", "Ag", "Ag", "Ag", "Ag", "Ag", "Ag", "Ag", "Ag", "Ag", "Ag", "Ag", "Ag", "Ag", "Ag", "Ag", "Ag", "Ag", "Ag"], "cell": [[8.707596, 0.0, -0.0], [-0.0, 8.707596, -0.0], [0.0, -0.87076, 22.539511]], "positions": [[0.721107, 5.164327, 16.982692], [2.172373, 0.85327, 18.207372], [0.721107, 3.188183, 18.85959], [2.172373, 5.669962, 19.395938], [0.721107, -0.659623, 20.12996], [2.172373, 1.745143, 20.911504], [0.721107, 4.210205, 21.51801], [2.172373, 6.636723, 22.15543], [0.721107, 1.18628, 0.41057], [2.172373, 3.612797, 1.04799], [0.721107, 6.07786, 1.654497], [2.172373, 8.482626, 2.43604], [0.721107, 2.153041, 3.170062], [2.172373, 4.634819, 3.706411], [0.721107, 6.969732, 4.358628], [2.172373, 2.658675, 5.583309], [2.172373, 7.520952, 16.382705], [0.721107, 1.277627, 15.784224], [2.172373, 3.648886, 15.05628], [0.721107, 6.07953, 14.312937], [2.172373, -0.187838, 13.683051], [0.721107, 2.218915, 13.018023], [2.172373, 4.634779, 12.289835], [0.721107, 7.057175, 11.613167], [2.172373, 0.765828, 10.952833], [0.721107, 3.188224, 10.276165], [2.172373, 5.604088, 9.547977], [0.721107, 8.010841, 8.882949], [2.172373, 1.743473, 8.253064], [0.721107, 4.174116, 7.50972], [2.172373, 6.545376, 6.781776], [0.721107, 0.302051, 6.183296], [3.623639, 5.164327, 16.982692], [5.074905, 0.85327, 18.207372], [3.623639, 3.188183, 18.85959], [5.074905, 5.669962, 19.395938], [3.623639, -0.659623, 20.12996], [5.074905, 1.745143, 20.911504], [3.623639, 4.210205, 21.51801], [5.074905, 6.636723, 22.15543], [3.623639, 1.18628, 0.41057], [5.074905, 3.612797, 1.04799], [3.623639, 6.07786, 1.654497], [5.074905, 8.482626, 2.43604], [3.623639, 2.153041, 3.170062], [5.074905, 4.634819, 3.706411], [3.623639, 6.969732, 4.358628], [5.074905, 2.658675, 5.583309], [5.074905, 7.520952, 16.382705], [3.623639, 1.277627, 15.784224], [5.074905, 3.648886, 15.05628], [3.623639, 6.07953, 14.312937], [5.074905, -0.187838, 13.683051], [3.623639, 2.218915, 13.018023], [5.074905, 4.634779, 12.289835], [3.623639, 7.057175, 11.613167], [5.074905, 0.765828, 10.952833], [3.623639, 3.188224, 10.276165], [5.074905, 5.604088, 9.547977], [3.623639, 8.010841, 8.882949], [5.074905, 1.743473, 8.253064], [3.623639, 4.174116, 7.50972], [5.074905, 6.545376, 6.781776], [3.623639, 0.302051, 6.183296], [6.526171, 5.164327, 16.982692], [7.977437, 0.85327, 18.207372], [6.526171, 3.188183, 18.85959], [7.977437, 5.669962, 19.395938], [6.526171, -0.659623, 20.12996], [7.977437, 1.745143, 20.911504], [6.526171, 4.210205, 21.51801], [7.977437, 6.636723, 22.15543], [6.526171, 1.18628, 0.41057], [7.977437, 3.612797, 1.04799], [6.526171, 6.07786, 1.654497], [7.977437, 8.482626, 2.43604], [6.526171, 2.153041, 3.170062], [7.977437, 4.634819, 3.706411], [6.526171, 6.969732, 4.358628], [7.977437, 2.658675, 5.583309], [7.977437, 7.520952, 16.382705], [6.526171, 1.277627, 15.784224], [7.977437, 3.648886, 15.05628], [6.526171, 6.07953, 14.312937], [7.977437, -0.187838, 13.683051], [6.526171, 2.218915, 13.018023], [7.977437, 4.634779, 12.289835], [6.526171, 7.057175, 11.613167], [7.977437, 0.765828, 10.952833], [6.526171, 3.188224, 10.276165], [7.977437, 5.604088, 9.547977], [6.526171, 8.010841, 8.882949], [7.977437, 1.743473, 8.253064], [6.526171, 4.174116, 7.50972], [7.977437, 6.545376, 6.781776], [6.526171, 0.302051, 6.183296]]}, "relaxed_by_dft_angstrom": {"symbols": ["Ag", "Ag", "Ag", "Ag", "Ag", "Ag", "Ag", "Ag", "Ag", "Ag", "Ag", "Ag", "Ag", "Ag", "Ag", "Ag", "Ag", "Ag", "Ag", "Ag", "Ag", "Ag", "Ag", "Ag", "Ag", "Ag", "Ag", "Ag", "Ag", "Ag", "Ag", "Ag", "Ag", "Ag", "Ag", "Ag", "Ag", "Ag", "Ag", "Ag", "Ag", "Ag", "Ag", "Ag", "Ag", "Ag", "Ag", "Ag", "Ag", "Ag", "Ag", "Ag", "Ag", "Ag", "Ag", "Ag", "Ag", "Ag", "Ag", "Ag", "Ag", "Ag", "Ag", "Ag", "Ag", "Ag", "Ag", "Ag", "Ag", "Ag", "Ag", "Ag", "Ag", "Ag", "Ag", "Ag", "Ag", "Ag", "Ag", "Ag", "Ag", "Ag", "Ag", "Ag", "Ag", "Ag", "Ag", "Ag", "Ag", "Ag", "Ag", "Ag", "Ag", "Ag", "Ag", "Ag"], "cell": [[8.707596, 0.0, 0.0], [0.0, 8.707596, 0.0], [0.0, -0.87076, 22.539511]], "positions": [[0.721107, 5.164327, 16.982692], [2.172373, 0.85327, 18.207372], [0.721107, 3.188183, 18.85959], [2.172373, 5.669962, 19.395938], [0.721107, -0.659623, 20.12996], [2.172373, 1.745143, 20.911504], [0.721107, 4.210205, 21.51801], [2.172373, 6.636723, 22.15543], [0.721107, 1.18628, 0.41057], [2.172373, 3.612797, 1.04799], [0.721107, 6.07786, 1.654497], [2.172373, 8.482626, 2.43604], [0.721107, 2.153041, 3.170062], [2.172373, 4.634819, 3.706411], [0.721107, 6.969732, 4.358628], [2.172373, 2.658675, 5.583309], [2.172373, 7.520952, 16.382705], [0.721107, 1.277627, 15.784224], [2.172373, 3.648886, 15.05628], [0.721107, 6.07953, 14.312937], [2.172373, -0.187838, 13.683051], [0.721107, 2.218915, 13.018023], [2.172373, 4.634779, 12.289835], [0.721107, 7.057175, 11.613167], [2.172373, 0.765828, 10.952833], [0.721107, 3.188224, 10.276165], [2.172373, 5.604088, 9.547977], [0.721107, 8.010841, 8.882949], [2.172373, 1.743473, 8.253064], [0.721107, 4.174116, 7.50972], [2.172373, 6.545376, 6.781776], [0.721107, 0.302051, 6.183296], [3.623639, 5.164327, 16.982692], [5.074905, 0.85327, 18.207372], [3.623639, 3.188183, 18.85959], [5.074905, 5.669962, 19.395938], [3.623639, -0.659623, 20.12996], [5.074905, 1.745143, 20.911504], [3.623639, 4.210205, 21.51801], [5.074905, 6.636723, 22.15543], [3.623639, 1.18628, 0.41057], [5.074905, 3.612797, 1.04799], [3.623639, 6.07786, 1.654497], [5.074905, 8.482626, 2.43604], [3.623639, 2.153041, 3.170062], [5.074905, 4.634819, 3.706411], [3.623639, 6.969732, 4.358628], [5.074905, 2.658675, 5.583309], [5.074905, 7.520952, 16.382705], [3.623639, 1.277627, 15.784224], [5.074905, 3.648886, 15.05628], [3.623639, 6.07953, 14.312937], [5.074905, -0.187838, 13.683051], [3.623639, 2.218915, 13.018023], [5.074905, 4.634779, 12.289835], [3.623639, 7.057175, 11.613167], [5.074905, 0.765828, 10.952833], [3.623639, 3.188224, 10.276165], [5.074905, 5.604088, 9.547977], [3.623639, 8.010841, 8.882949], [5.074905, 1.743473, 8.253064], [3.623639, 4.174116, 7.50972], [5.074905, 6.545376, 6.781776], [3.623639, 0.302051, 6.183296], [6.526171, 5.164327, 16.982692], [7.977437, 0.85327, 18.207372], [6.526171, 3.188183, 18.85959], [7.977437, 5.669962, 19.395938], [6.526171, -0.659623, 20.12996], [7.977437, 1.745143, 20.911504], [6.526171, 4.210205, 21.51801], [7.977437, 6.636723, 22.15543], [6.526171, 1.18628, 0.41057], [7.977437, 3.612797, 1.04799], [6.526171, 6.07786, 1.654497], [7.977437, 8.482626, 2.43604], [6.526171, 2.153041, 3.170062], [7.977437, 4.634819, 3.706411], [6.526171, 6.969732, 4.358628], [7.977437, 2.658675, 5.583309], [7.977437, 7.520952, 16.382705], [6.526171, 1.277627, 15.784224], [7.977437, 3.648886, 15.05628], [6.526171, 6.07953, 14.312937], [7.977437, -0.187838, 13.683051], [6.526171, 2.218915, 13.018023], [7.977437, 4.634779, 12.289835], [6.526171, 7.057175, 11.613167], [7.977437, 0.765828, 10.952833], [6.526171, 3.188224, 10.276165], [7.977437, 5.604088, 9.547977], [6.526171, 8.010841, 8.882949], [7.977437, 1.743473, 8.253064], [6.526171, 4.174116, 7.50972], [7.977437, 6.545376, 6.781776], [6.526171, 0.302051, 6.183296]]}}, {"cell": "Σ9(221) tilt boundary with one O", "site": "interstitial, with like sites only 2.89 Å apart, 8 neighbours at 2.27–2.64 Å and the next at 3.62", "energy_from_the_grain_eV": -0.66, "k_mesh": [4, 4, 2], "energy_eV": -730540.5254096668, "stress_GPa": [[0.6838, -0.0, -0.0], [-0.0, -0.3258, -0.0021], [-0.0, -0.0021, -0.3208]], "total_site_moment_bohr_magnetons": 0.0, "start_made_by": "relaxation in the learned potential PET-OMat", "start_angstrom": {"symbols": ["Ag", "Ag", "Ag", "Ag", "Ag", "Ag", "Ag", "Ag", "Ag", "Ag", "Ag", "Ag", "Ag", "Ag", "Ag", "Ag", "Ag", "Ag", "Ag", "Ag", "Ag", "Ag", "Ag", "Ag", "Ag", "Ag", "Ag", "Ag", "Ag", "Ag", "Ag", "Ag", "Ag", "Ag", "Ag", "Ag", "Ag", "Ag", "Ag", "Ag", "Ag", "Ag", "Ag", "Ag", "Ag", "Ag", "Ag", "Ag", "Ag", "Ag", "Ag", "Ag", "Ag", "Ag", "Ag", "Ag", "Ag", "Ag", "Ag", "Ag", "Ag", "Ag", "Ag", "Ag", "Ag", "Ag", "Ag", "Ag", "Ag", "Ag", "Ag", "Ag", "Ag", "Ag", "Ag", "Ag", "Ag", "Ag", "Ag", "Ag", "Ag", "Ag", "Ag", "Ag", "Ag", "Ag", "Ag", "Ag", "Ag", "Ag", "Ag", "Ag", "Ag", "Ag", "Ag", "Ag", "O"], "cell": [[8.707596, 0.0, 0.0], [0.0, 8.707596, 0.0], [0.0, -0.87076, 22.539511]], "positions": [[0.741, 5.143665, 16.974689], [2.182391, 0.845725, 18.220644], [0.757762, 3.195603, 18.924047], [2.175155, 5.688486, 19.399065], [0.723931, -0.649298, 20.151378], [2.171824, 1.752509, 20.93265], [0.720768, 4.227336, 21.533696], [2.172139, 6.6445, 22.171679], [0.722573, 1.189113, 0.432093], [2.173407, 3.622473, 1.06176], [0.721955, 6.084165, 1.670105], [2.175158, 8.487473, 2.453262], [0.722085, 2.159023, 3.179342], [2.173161, 4.638293, 3.718723], [0.721993, 6.971018, 4.368487], [2.173829, 2.66125, 5.58978], [2.160589, 7.505679, 16.401414], [0.735257, 1.263956, 15.774485], [2.187654, 3.64462, 15.026237], [0.728659, 6.094589, 14.306354], [2.169829, -0.180981, 13.695502], [0.730553, 2.206814, 12.985579], [2.171764, 4.639199, 12.287411], [0.723002, 7.064113, 11.609369], [2.176426, 0.76102, 10.945885], [0.723448, 3.190573, 10.26338], [2.173227, 5.607102, 9.553806], [0.722624, 8.012299, 8.879231], [2.174867, 1.743918, 8.253028], [0.721837, 4.179114, 7.508083], [2.172839, 6.54675, 6.788036], [0.722641, 0.305769, 6.182715], [3.624113, 5.149935, 16.981908], [5.065835, 0.845725, 18.220644], [3.624113, 3.192384, 18.882414], [5.073071, 5.688486, 19.399065], [3.624113, -0.650571, 20.159295], [5.076402, 1.752509, 20.93265], [3.624113, 4.22379, 21.528938], [5.076087, 6.6445, 22.171679], [3.624113, 1.196102, 0.426434], [5.074819, 3.622473, 1.06176], [3.624113, 6.084112, 1.664239], [5.073067, 8.487473, 2.453262], [3.624113, 2.157279, 3.180407], [5.075065, 4.638293, 3.718723], [3.624113, 6.968022, 4.368375], [5.074396, 2.66125, 5.58978], [5.087637, 7.505679, 16.401414], [3.624113, 1.26474, 15.794925], [5.060571, 3.64462, 15.026237], [3.624113, 6.088169, 14.320905], [5.078397, -0.180981, 13.695502], [3.624113, 2.210923, 13.005858], [5.076462, 4.639199, 12.287411], [3.624113, 7.062271, 11.627985], [5.0718, 0.76102, 10.945885], [3.624113, 3.190406, 10.277663], [5.074999, 5.607102, 9.553806], [3.624113, 8.007737, 8.884042], [5.073359, 1.743918, 8.253028], [3.624113, 4.177074, 7.515228], [5.075387, 6.54675, 6.788036], [3.624113, 0.303126, 6.184394], [6.507226, 5.143665, 16.974689], [7.977911, 0.822362, 18.248338], [6.490464, 3.195603, 18.924047], [7.977911, 5.707625, 19.399834], [6.524295, -0.649298, 20.151378], [7.977911, 1.75058, 20.947171], [6.527457, 4.227336, 21.533696], [7.977911, 6.643257, 22.176976], [6.525653, 1.189113, 0.432093], [7.977911, 3.623751, 1.067204], [6.526271, 6.084165, 1.670105], [7.977911, 8.488872, 2.456944], [6.52614, 2.159023, 3.179342], [7.977911, 4.639905, 3.722761], [6.526233, 6.971018, 4.368487], [7.977911, 2.660066, 5.588794], [7.977911, 7.499581, 16.398361], [6.512968, 1.263956, 15.774485], [7.977911, 3.683333, 14.922575], [6.519567, 6.094589, 14.306354], [7.977911, -0.185731, 13.683828], [6.517673, 2.206814, 12.985579], [7.977911, 4.64004, 12.275035], [6.525224, 7.064113, 11.609369], [7.977911, 0.762468, 10.941885], [6.524778, 3.190573, 10.26338], [7.977911, 5.606369, 9.550074], [6.525602, 8.012299, 8.879231], [7.977911, 1.743915, 8.250569], [6.526389, 4.179114, 7.508083], [7.977911, 6.548939, 6.788363], [6.525585, 0.305769, 6.182715], [7.977911, 2.98248, 17.090145]]}, "relaxed_by_dft_angstrom": {"symbols": ["Ag", "Ag", "Ag", "Ag", "Ag", "Ag", "Ag", "Ag", "Ag", "Ag", "Ag", "Ag", "Ag", "Ag", "Ag", "Ag", "Ag", "Ag", "Ag", "Ag", "Ag", "Ag", "Ag", "Ag", "Ag", "Ag", "Ag", "Ag", "Ag", "Ag", "Ag", "Ag", "Ag", "Ag", "Ag", "Ag", "Ag", "Ag", "Ag", "Ag", "Ag", "Ag", "Ag", "Ag", "Ag", "Ag", "Ag", "Ag", "Ag", "Ag", "Ag", "Ag", "Ag", "Ag", "Ag", "Ag", "Ag", "Ag", "Ag", "Ag", "Ag", "Ag", "Ag", "Ag", "Ag", "Ag", "Ag", "Ag", "Ag", "Ag", "Ag", "Ag", "Ag", "Ag", "Ag", "Ag", "Ag", "Ag", "Ag", "Ag", "Ag", "Ag", "Ag", "Ag", "Ag", "Ag", "Ag", "Ag", "Ag", "Ag", "Ag", "Ag", "Ag", "Ag", "Ag", "Ag", "O"], "cell": [[8.707596, 0.0, 0.0], [0.0, 8.707596, 0.0], [0.0, -0.87076, 22.539511]], "positions": [[0.741612, 5.13882, 16.975524], [2.182244, 0.842694, 18.230464], [0.756143, 3.195031, 18.915537], [2.172811, 5.69688, 19.391825], [0.723576, -0.652386, 20.152828], [2.173125, 1.756518, 20.927688], [0.720185, 4.23205, 21.523177], [2.171176, 6.645468, 22.179141], [0.72153, 1.191974, 0.42939], [2.173052, 3.625452, 1.063972], [0.722046, 6.079945, 1.672914], [2.176123, 8.490863, 2.45817], [0.723126, 2.151065, 3.18021], [2.174161, 4.633975, 3.729742], [0.722518, 6.966907, 4.363545], [2.172389, 2.656092, 5.589385], [2.15969, 7.507463, 16.421141], [0.739843, 1.271572, 15.791099], [2.190234, 3.64291, 15.028102], [0.72802, 6.096413, 14.316534], [2.167805, -0.175658, 13.708619], [0.729959, 2.209559, 12.988996], [2.17126, 4.641165, 12.289491], [0.722376, 7.068528, 11.613217], [2.175087, 0.762954, 10.94526], [0.723961, 3.193172, 10.255578], [2.173984, 5.608575, 9.552691], [0.722116, 8.009918, 8.873356], [2.175226, 1.738041, 8.24783], [0.721728, 4.184194, 7.49629], [2.172958, 6.54145, 6.781962], [0.722385, 0.301973, 6.169073], [3.624113, 5.149617, 16.97705], [5.065982, 0.842694, 18.230464], [3.624113, 3.19403, 18.864596], [5.075415, 5.69688, 19.391825], [3.624113, -0.661155, 20.153418], [5.075101, 1.756518, 20.927688], [3.624113, 4.227666, 21.52256], [5.07705, 6.645468, 22.179141], [3.624113, 1.199485, 0.421987], [5.075174, 3.625452, 1.063972], [3.624113, 6.082868, 1.668588], [5.072103, 8.490863, 2.45817], [3.624113, 2.14891, 3.182689], [5.074065, 4.633975, 3.729742], [3.624113, 6.963511, 4.363596], [5.075837, 2.656092, 5.589385], [5.088536, 7.507463, 16.421141], [3.624113, 1.274089, 15.805708], [5.057992, 3.64291, 15.028102], [3.624113, 6.095986, 14.323859], [5.080421, -0.175658, 13.708619], [3.624113, 2.213887, 13.000607], [5.076966, 4.641165, 12.289491], [3.624113, 7.067891, 11.630575], [5.073139, 0.762954, 10.94526], [3.624113, 3.194261, 10.267416], [5.074242, 5.608575, 9.552691], [3.624113, 8.006547, 8.878811], [5.073, 1.738041, 8.24783], [3.624113, 4.179943, 7.502823], [5.075267, 6.54145, 6.781962], [3.624113, 0.298936, 6.168549], [6.506614, 5.13882, 16.975524], [7.977911, 0.813631, 18.263159], [6.492083, 3.195031, 18.915537], [7.977911, 5.713816, 19.394792], [6.52465, -0.652386, 20.152828], [7.977911, 1.75681, 20.940752], [6.528041, 4.23205, 21.523177], [7.977911, 6.644428, 22.18376], [6.526695, 1.191974, 0.42939], [7.977911, 3.623439, 1.069016], [6.52618, 6.079945, 1.672914], [7.977911, 8.492372, 2.463276], [6.5251, 2.151065, 3.18021], [7.977911, 4.636581, 3.73311], [6.525708, 6.966907, 4.363545], [7.977911, 2.656203, 5.588046], [7.977911, 7.497937, 16.420083], [6.508383, 1.271572, 15.791099], [7.977911, 3.688796, 14.919138], [6.520206, 6.096413, 14.316534], [7.977911, -0.179739, 13.699135], [6.518267, 2.209559, 12.988996], [7.977911, 4.641695, 12.277427], [6.52585, 7.068528, 11.613217], [7.977911, 0.765962, 10.94043], [6.524265, 3.193172, 10.255578], [7.977911, 5.605796, 9.552506], [6.52611, 8.009918, 8.873356], [7.977911, 1.741479, 8.244622], [6.526498, 4.184194, 7.49629], [7.977911, 6.544905, 6.783718], [6.525841, 0.301973, 6.169073], [7.977911, 2.947308, 17.064391]]}}, {"cell": "Σ9(221) tilt boundary with one O", "site": "interstitial, with like sites only 2.89 Å apart, 8 neighbours at 2.28–2.82 Å and the next at 3.64", "energy_from_the_grain_eV": -0.647, "k_mesh": [4, 4, 2], "energy_eV": -730540.5126212873, "stress_GPa": [[0.659, -0.0, -0.0], [-0.0, -0.4052, -0.0148], [-0.0, -0.0148, -0.3219]], "total_site_moment_bohr_magnetons": 0.0, "start_made_by": "relaxation in the learned potential PET-OMat", "start_angstrom": {"symbols": ["Ag", "Ag", "Ag", "Ag", "Ag", "Ag", "Ag", "Ag", "Ag", "Ag", "Ag", "Ag", "Ag", "Ag", "Ag", "Ag", "Ag", "Ag", "Ag", "Ag", "Ag", "Ag", "Ag", "Ag", "Ag", "Ag", "Ag", "Ag", "Ag", "Ag", "Ag", "Ag", "Ag", "Ag", "Ag", "Ag", "Ag", "Ag", "Ag", "Ag", "Ag", "Ag", "Ag", "Ag", "Ag", "Ag", "Ag", "Ag", "Ag", "Ag", "Ag", "Ag", "Ag", "Ag", "Ag", "Ag", "Ag", "Ag", "Ag", "Ag", "Ag", "Ag", "Ag", "Ag", "Ag", "Ag", "Ag", "Ag", "Ag", "Ag", "Ag", "Ag", "Ag", "Ag", "Ag", "Ag", "Ag", "Ag", "Ag", "Ag", "Ag", "Ag", "Ag", "Ag", "Ag", "Ag", "Ag", "Ag", "Ag", "Ag", "Ag", "Ag", "Ag", "Ag", "Ag", "Ag", "O"], "cell": [[8.707596, 0.0, 0.0], [0.0, 8.707596, 0.0], [0.0, -0.87076, 22.539511]], "positions": [[0.721581, 5.177407, 16.990737], [2.169517, 0.862993, 18.208205], [0.721581, 3.199217, 18.860229], [2.171463, 5.668917, 19.405524], [0.721581, -0.658203, 20.129802], [2.168444, 1.754241, 20.904344], [0.721581, 4.203001, 21.53686], [2.173676, 6.634327, 22.152203], [0.721581, 1.195216, 0.39764], [2.177872, 3.601589, 1.063344], [0.721581, 6.069287, 1.661004], [2.161127, 8.482165, 2.401725], [0.721581, 2.155942, 3.18531], [2.179428, 4.648669, 3.721707], [0.721581, 6.990859, 4.356396], [2.162579, 2.677117, 5.602709], [2.173432, 7.529049, 16.390191], [0.721581, 1.283831, 15.787187], [2.172595, 3.656911, 15.069691], [0.721581, 6.088097, 14.323361], [2.172389, -0.182147, 13.692724], [0.721581, 2.225654, 13.03018], [2.17042, 4.641597, 12.305243], [0.721581, 7.062236, 11.622371], [2.172365, 0.768495, 10.966451], [0.721581, 3.18921, 10.292298], [2.173213, 5.608938, 9.564766], [0.721581, 8.009878, 8.894744], [2.173667, 1.746107, 8.273459], [0.721581, 4.179438, 7.541108], [2.17066, 6.540537, 6.78559], [0.721581, 0.308276, 6.20215], [3.624206, 5.177542, 16.990152], [5.075379, 0.863051, 18.204192], [3.622897, 3.192987, 18.851049], [5.075379, 5.669413, 19.40466], [3.623387, -0.659397, 20.114477], [5.075379, 1.752651, 20.897478], [3.622113, 4.20484, 21.511626], [5.075379, 6.634444, 22.148163], [3.617001, 1.197737, 0.375057], [5.075379, 3.611188, 1.043236], [3.614309, 6.057935, 1.645589], [5.075379, 8.429607, 2.306524], [3.599602, 2.173497, 3.157243], [5.075379, 4.658127, 3.710918], [3.608755, 6.987325, 4.351914], [5.075379, 2.715991, 5.635923], [5.075379, 7.528106, 16.389048], [3.623071, 1.28383, 15.78869], [5.075379, 3.655129, 15.069748], [3.624117, 6.086325, 14.322357], [5.075379, -0.182092, 13.69516], [3.623316, 2.225034, 13.030376], [5.075379, 4.640192, 12.308403], [3.623736, 7.063017, 11.627044], [5.075379, 0.767935, 10.970815], [3.62267, 3.196823, 10.298211], [5.075379, 5.611258, 9.570372], [3.624955, 8.007362, 8.895584], [5.075379, 1.74861, 8.288764], [3.62054, 4.177793, 7.536441], [5.075379, 6.52308, 6.785486], [3.593121, 0.300944, 6.24107], [6.526552, 5.177542, 16.990152], [7.981241, 0.862993, 18.208205], [6.527861, 3.192987, 18.851049], [7.979295, 5.668917, 19.405524], [6.527371, -0.659397, 20.114477], [7.982314, 1.754241, 20.904344], [6.528645, 4.20484, 21.511626], [7.977082, 6.634327, 22.152203], [6.533757, 1.197737, 0.375057], [7.972886, 3.601589, 1.063344], [6.536449, 6.057935, 1.645589], [7.989631, 8.482165, 2.401725], [6.551156, 2.173497, 3.157243], [7.97133, 4.648669, 3.721707], [6.542003, 6.987325, 4.351914], [7.988179, 2.677117, 5.602709], [7.977326, 7.529049, 16.390191], [6.527687, 1.28383, 15.78869], [7.978163, 3.656911, 15.069691], [6.526641, 6.086325, 14.322357], [7.978369, -0.182147, 13.692724], [6.527442, 2.225034, 13.030376], [7.980338, 4.641597, 12.305243], [6.527022, 7.063017, 11.627044], [7.978393, 0.768495, 10.966451], [6.528088, 3.196823, 10.298211], [7.977545, 5.608938, 9.564766], [6.525803, 8.007362, 8.895584], [7.977091, 1.746107, 8.273459], [6.530218, 4.177793, 7.536441], [7.980098, 6.540537, 6.78559], [6.557637, 0.300944, 6.24107], [5.075379, 0.630568, 4.399826]]}, "relaxed_by_dft_angstrom": {"symbols": ["Ag", "Ag", "Ag", "Ag", "Ag", "Ag", "Ag", "Ag", "Ag", "Ag", "Ag", "Ag", "Ag", "Ag", "Ag", "Ag", "Ag", "Ag", "Ag", "Ag", "Ag", "Ag", "Ag", "Ag", "Ag", "Ag", "Ag", "Ag", "Ag", "Ag", "Ag", "Ag", "Ag", "Ag", "Ag", "Ag", "Ag", "Ag", "Ag", "Ag", "Ag", "Ag", "Ag", "Ag", "Ag", "Ag", "Ag", "Ag", "Ag", "Ag", "Ag", "Ag", "Ag", "Ag", "Ag", "Ag", "Ag", "Ag", "Ag", "Ag", "Ag", "Ag", "Ag", "Ag", "Ag", "Ag", "Ag", "Ag", "Ag", "Ag", "Ag", "Ag", "Ag", "Ag", "Ag", "Ag", "Ag", "Ag", "Ag", "Ag", "Ag", "Ag", "Ag", "Ag", "Ag", "Ag", "Ag", "Ag", "Ag", "Ag", "Ag", "Ag", "Ag", "Ag", "Ag", "Ag", "O"], "cell": [[8.707596, 0.0, 0.0], [0.0, 8.707596, 0.0], [0.0, -0.87076, 22.539511]], "positions": [[0.721581, 5.181083, 16.992197], [2.170078, 0.867462, 18.213511], [0.721581, 3.203924, 18.8509], [2.171107, 5.675921, 19.401395], [0.721581, -0.665408, 20.118952], [2.16992, 1.753999, 20.902076], [0.721581, 4.199476, 21.532106], [2.173623, 6.632722, 22.153822], [0.721581, 1.190718, 0.3896], [2.17859, 3.59812, 1.067982], [0.721581, 6.064533, 1.659547], [2.160443, 8.482792, 2.404236], [0.721581, 2.140928, 3.18881], [2.176321, 4.642943, 3.729279], [0.721581, 6.986222, 4.349363], [2.164723, 2.676746, 5.60281], [2.173533, 7.532248, 16.408788], [0.721581, 1.293686, 15.796033], [2.173459, 3.655488, 15.079764], [0.721581, 6.094331, 14.329958], [2.171449, -0.180748, 13.700292], [0.721581, 2.226015, 13.02974], [2.168545, 4.640453, 12.311207], [0.721581, 7.060644, 11.623591], [2.173649, 0.764915, 10.964326], [0.721581, 3.186533, 10.285805], [2.173489, 5.604827, 9.56594], [0.721581, 8.008029, 8.886208], [2.173726, 1.743082, 8.266096], [0.721581, 4.188223, 7.524986], [2.171901, 6.53849, 6.777862], [0.721581, 0.307427, 6.180304], [3.626175, 5.181228, 16.993565], [5.075379, 0.86414, 18.208583], [3.623341, 3.196547, 18.844026], [5.075379, 5.675083, 19.407785], [3.62345, -0.66581, 20.108182], [5.075379, 1.751247, 20.895516], [3.622197, 4.204555, 21.510693], [5.075379, 6.634906, 22.153031], [3.619345, 1.193566, 0.378584], [5.075379, 3.60601, 1.05167], [3.615006, 6.059058, 1.652366], [5.075379, 8.423641, 2.313612], [3.590737, 2.171611, 3.160045], [5.075379, 4.657199, 3.7228], [3.606744, 6.980353, 4.351902], [5.075379, 2.727696, 5.643766], [5.075379, 7.532553, 16.397546], [3.622561, 1.288473, 15.79412], [5.075379, 3.651516, 15.080268], [3.623155, 6.090705, 14.327457], [5.075379, -0.17905, 13.697149], [3.622158, 2.227152, 13.0289], [5.075379, 4.640207, 12.316415], [3.62302, 7.062076, 11.627513], [5.075379, 0.765685, 10.966378], [3.623306, 3.195272, 10.293889], [5.075379, 5.60808, 9.5726], [3.625055, 8.003042, 8.883807], [5.075379, 1.743968, 8.280402], [3.619121, 4.182171, 7.529286], [5.075379, 6.520714, 6.778333], [3.595722, 0.299767, 6.227501], [6.524583, 5.181228, 16.993565], [7.98068, 0.867462, 18.213511], [6.527417, 3.196547, 18.844026], [7.979651, 5.675921, 19.401395], [6.527308, -0.66581, 20.108182], [7.980838, 1.753999, 20.902076], [6.528561, 4.204555, 21.510693], [7.977135, 6.632722, 22.153822], [6.531413, 1.193566, 0.378584], [7.972168, 3.59812, 1.067982], [6.535752, 6.059058, 1.652366], [7.990315, 8.482792, 2.404236], [6.560021, 2.171611, 3.160045], [7.974437, 4.642943, 3.729279], [6.544014, 6.980353, 4.351902], [7.986035, 2.676746, 5.60281], [7.977225, 7.532248, 16.408788], [6.528197, 1.288473, 15.79412], [7.977299, 3.655488, 15.079764], [6.527603, 6.090705, 14.327457], [7.979309, -0.180748, 13.700292], [6.5286, 2.227152, 13.0289], [7.982213, 4.640453, 12.311207], [6.527738, 7.062076, 11.627513], [7.977109, 0.764915, 10.964326], [6.527452, 3.195272, 10.293889], [7.977269, 5.604827, 9.56594], [6.525703, 8.003042, 8.883807], [7.977032, 1.743082, 8.266096], [6.531637, 4.182171, 7.529286], [7.978857, 6.53849, 6.777862], [6.555036, 0.299767, 6.227501], [5.075379, 0.674393, 4.3832]]}}, {"cell": "Σ9(221) tilt boundary with one O", "site": "interstitial, with like sites only 2.89 Å apart, 5 neighbours at 2.22–2.33 Å and the next at 3.05", "energy_from_the_grain_eV": -0.497, "k_mesh": [4, 4, 2], "energy_eV": -730540.3615741117, "stress_GPa": [[0.572, -0.0, -0.0], [-0.0, -0.6844, 0.0982], [-0.0, 0.0982, -0.3974]], "total_site_moment_bohr_magnetons": 0.0, "start_made_by": "relaxation in the learned potential PET-OMat", "start_angstrom": {"symbols": ["Ag", "Ag", "Ag", "Ag", "Ag", "Ag", "Ag", "Ag", "Ag", "Ag", "Ag", "Ag", "Ag", "Ag", "Ag", "Ag", "Ag", "Ag", "Ag", "Ag", "Ag", "Ag", "Ag", "Ag", "Ag", "Ag", "Ag", "Ag", "Ag", "Ag", "Ag", "Ag", "Ag", "Ag", "Ag", "Ag", "Ag", "Ag", "Ag", "Ag", "Ag", "Ag", "Ag", "Ag", "Ag", "Ag", "Ag", "Ag", "Ag", "Ag", "Ag", "Ag", "Ag", "Ag", "Ag", "Ag", "Ag", "Ag", "Ag", "Ag", "Ag", "Ag", "Ag", "Ag", "Ag", "Ag", "Ag", "Ag", "Ag", "Ag", "Ag", "Ag", "Ag", "Ag", "Ag", "Ag", "Ag", "Ag", "Ag", "Ag", "Ag", "Ag", "Ag", "Ag", "Ag", "Ag", "Ag", "Ag", "Ag", "Ag", "Ag", "Ag", "Ag", "Ag", "Ag", "Ag", "O"], "cell": [[8.707596, 0.0, 0.0], [0.0, 8.707596, 0.0], [0.0, -0.87076, 22.539511]], "positions": [[0.726198, 5.174938, 16.982164], [2.176386, 0.872663, 18.2054], [0.722483, 3.207977, 18.853918], [2.17523, 5.699678, 19.390154], [0.727109, -0.638197, 20.126537], [2.173852, 1.777347, 20.895108], [0.72299, 4.247493, 21.500662], [2.176519, 6.665268, 22.170156], [0.724655, 1.216153, 0.396079], [2.163102, 3.667199, 1.008085], [0.719715, 6.104632, 1.657093], [2.13815, 8.488928, 2.408187], [0.713175, 2.189562, 3.137674], [2.143852, 4.64434, 3.722713], [0.707935, 6.976406, 4.374366], [2.169239, 2.626305, 5.58099], [2.176474, 7.527114, 16.395601], [0.724381, 1.275811, 15.785775], [2.175684, 3.646507, 15.069107], [0.724565, 6.079174, 14.321651], [2.175691, -0.195412, 13.69514], [0.722674, 2.212439, 13.031716], [2.175397, 4.624313, 12.307965], [0.725328, 7.04172, 11.623929], [2.174927, 0.753981, 10.977078], [0.725356, 3.173687, 10.295368], [2.175806, 5.575041, 9.56438], [0.727393, 7.988681, 8.909885], [2.173104, 1.729793, 8.279841], [0.721711, 4.134523, 7.514966], [2.159449, 6.50295, 6.813726], [0.711214, 0.2777, 6.236953], [3.627478, 5.174058, 16.982887], [5.07857, 0.872663, 18.2054], [3.627478, 3.207548, 18.852397], [5.079726, 5.699678, 19.390154], [3.627478, -0.640823, 20.126436], [5.081104, 1.777347, 20.895108], [3.627478, 4.255833, 21.495607], [5.078436, 6.665268, 22.170156], [3.627478, 1.220103, 0.37495], [5.091854, 3.667199, 1.008085], [3.627478, 6.086108, 1.659901], [5.116805, 8.488928, 2.408187], [3.627478, 2.344419, 3.044991], [5.111103, 4.64434, 3.722713], [3.627478, 6.856579, 4.404286], [5.085717, 2.626305, 5.58099], [5.078482, 7.527114, 16.395601], [3.627478, 1.275773, 15.785753], [5.079271, 3.646507, 15.069107], [3.627478, 6.078043, 14.322582], [5.079264, -0.195412, 13.69514], [3.627478, 2.212441, 13.032733], [5.079559, 4.624313, 12.307965], [3.627478, 7.041819, 11.628804], [5.080029, 0.753981, 10.977078], [3.627478, 3.174718, 10.295435], [5.079149, 5.575041, 9.56438], [3.627478, 7.984162, 8.923987], [5.081852, 1.729793, 8.279841], [3.627478, 4.139739, 7.513561], [5.095506, 6.50295, 6.813726], [3.627478, 0.253332, 6.316519], [6.528757, 5.174938, 16.982164], [7.981276, 0.873143, 18.206887], [6.532472, 3.207977, 18.853918], [7.981276, 5.697989, 19.385675], [6.527846, -0.638197, 20.126537], [7.981276, 1.767932, 20.905409], [6.531965, 4.247493, 21.500662], [7.981276, 6.662756, 22.144943], [6.5303, 1.216153, 0.396079], [7.981276, 3.655364, 1.027531], [6.535241, 6.104632, 1.657093], [7.981276, 8.506724, 2.431572], [6.54178, 2.189562, 3.137674], [7.981276, 4.638035, 3.713025], [6.54702, 6.976406, 4.374366], [7.981276, 2.621739, 5.5704], [7.981276, 7.527324, 16.397126], [6.530574, 1.275811, 15.785775], [7.981276, 3.648718, 15.068605], [6.530391, 6.079174, 14.321651], [7.981276, -0.195755, 13.692216], [6.532281, 2.212439, 13.031716], [7.981276, 4.627021, 12.302181], [6.529627, 7.04172, 11.623929], [7.981276, 0.750226, 10.968277], [6.5296, 3.173687, 10.295368], [7.981276, 5.579843, 9.552717], [6.527563, 7.988681, 8.909885], [7.981276, 1.729843, 8.279287], [6.533244, 4.134523, 7.514966], [7.981276, 6.513274, 6.795703], [6.543742, 0.2777, 6.236953], [3.627478, 0.391018, 4.078349]]}, "relaxed_by_dft_angstrom": {"symbols": ["Ag", "Ag", "Ag", "Ag", "Ag", "Ag", "Ag", "Ag", "Ag", "Ag", "Ag", "Ag", "Ag", "Ag", "Ag", "Ag", "Ag", "Ag", "Ag", "Ag", "Ag", "Ag", "Ag", "Ag", "Ag", "Ag", "Ag", "Ag", "Ag", "Ag", "Ag", "Ag", "Ag", "Ag", "Ag", "Ag", "Ag", "Ag", "Ag", "Ag", "Ag", "Ag", "Ag", "Ag", "Ag", "Ag", "Ag", "Ag", "Ag", "Ag", "Ag", "Ag", "Ag", "Ag", "Ag", "Ag", "Ag", "Ag", "Ag", "Ag", "Ag", "Ag", "Ag", "Ag", "Ag", "Ag", "Ag", "Ag", "Ag", "Ag", "Ag", "Ag", "Ag", "Ag", "Ag", "Ag", "Ag", "Ag", "Ag", "Ag", "Ag", "Ag", "Ag", "Ag", "Ag", "Ag", "Ag", "Ag", "Ag", "Ag", "Ag", "Ag", "Ag", "Ag", "Ag", "Ag", "O"], "cell": [[8.707596, 0.0, 0.0], [0.0, 8.707596, 0.0], [0.0, -0.87076, 22.539511]], "positions": [[0.727433, 5.177884, 16.984678], [2.176775, 0.87503, 18.210455], [0.720003, 3.210517, 18.844433], [2.175304, 5.706395, 19.38896], [0.726761, -0.643829, 20.123764], [2.175192, 1.778428, 20.89303], [0.724804, 4.249197, 21.497173], [2.177507, 6.665948, 22.1773], [0.724354, 1.214545, 0.395585], [2.164826, 3.664076, 1.014545], [0.721352, 6.105919, 1.660636], [2.136375, 8.495114, 2.412896], [0.714001, 2.190506, 3.135652], [2.147493, 4.641556, 3.732983], [0.708038, 6.969167, 4.370111], [2.171499, 2.626089, 5.577811], [2.17636, 7.530336, 16.408193], [0.723966, 1.28087, 15.79237], [2.17471, 3.643028, 15.079148], [0.724415, 6.082644, 14.325377], [2.175925, -0.194434, 13.700128], [0.721596, 2.214437, 13.029952], [2.175062, 4.622962, 12.313667], [0.725429, 7.040543, 11.62235], [2.174345, 0.752408, 10.975613], [0.725101, 3.173421, 10.288313], [2.175742, 5.57043, 9.563668], [0.729016, 7.985972, 8.897472], [2.171051, 1.728018, 8.271898], [0.721868, 4.138155, 7.499711], [2.159827, 6.499348, 6.80549], [0.71178, 0.275411, 6.215837], [3.627478, 5.17552, 16.984473], [5.078181, 0.87503, 18.210455], [3.627478, 3.210976, 18.846139], [5.079651, 5.706395, 19.38896], [3.627478, -0.645277, 20.122682], [5.079763, 1.778428, 20.89303], [3.627478, 4.254911, 21.496789], [5.077448, 6.665948, 22.1773], [3.627478, 1.215507, 0.373322], [5.09013, 3.664076, 1.014545], [3.627478, 6.090099, 1.667877], [5.11858, 8.495114, 2.412896], [3.627478, 2.336918, 3.039975], [5.107463, 4.641556, 3.732983], [3.627478, 6.856129, 4.399554], [5.083457, 2.626089, 5.577811], [5.078595, 7.530336, 16.408193], [3.627478, 1.281334, 15.791385], [5.080246, 3.643028, 15.079148], [3.627478, 6.080253, 14.327333], [5.07903, -0.194434, 13.700128], [3.627478, 2.214377, 13.032084], [5.079894, 4.622962, 12.313667], [3.627478, 7.040076, 11.628423], [5.08061, 0.752408, 10.975613], [3.627478, 3.172272, 10.290246], [5.079214, 5.57043, 9.563668], [3.627478, 7.980498, 8.919453], [5.083905, 1.728018, 8.271898], [3.627478, 4.143736, 7.501282], [5.095129, 6.499348, 6.80549], [3.627478, 0.25125, 6.320437], [6.527523, 5.177884, 16.984678], [7.981276, 0.870829, 18.212362], [6.534953, 3.210517, 18.844433], [7.981276, 5.706535, 19.384555], [6.528194, -0.643829, 20.123764], [7.981276, 1.769881, 20.902136], [6.530151, 4.249197, 21.497173], [7.981276, 6.662824, 22.153585], [6.530601, 1.214545, 0.395585], [7.981276, 3.656988, 1.027947], [6.533604, 6.105919, 1.660636], [7.981276, 8.517494, 2.451493], [6.540954, 2.190506, 3.135652], [7.981276, 4.635753, 3.718421], [6.546918, 6.969167, 4.370111], [7.981276, 2.620121, 5.565567], [7.981276, 7.527175, 16.414142], [6.530989, 1.28087, 15.79237], [7.981276, 3.648267, 15.077243], [6.530541, 6.082644, 14.325377], [7.981276, -0.194685, 13.697764], [6.533359, 2.214437, 13.029952], [7.981276, 4.625534, 12.304847], [6.529527, 7.040543, 11.62235], [7.981276, 0.748263, 10.964029], [6.529854, 3.173421, 10.288313], [7.981276, 5.576327, 9.550818], [6.52594, 7.985972, 8.897472], [7.981276, 1.726358, 8.268843], [6.533088, 4.138155, 7.499711], [7.981276, 6.508082, 6.7895], [6.543176, 0.275411, 6.215837], [3.627478, 0.391963, 4.102366]]}}, {"cell": "Σ9(221) tilt boundary with one O", "site": "in place of one Ag, 1.0 Å from site 1, with like sites only 2.90 Å apart, 5 neighbours at 2.31–2.34 Å and the next at 3.09", "energy_from_the_grain_eV": -0.279, "k_mesh": [4, 4, 2], "energy_eV": -722936.1772716055, "stress_GPa": [[1.1689, -0.0, -0.0], [-0.0, 0.467, -0.2579], [-0.0, -0.2579, 0.6091]], "total_site_moment_bohr_magnetons": 0.0, "start_made_by": "relaxation in the learned potential PET-OMat", "start_angstrom": {"symbols": ["Ag", "Ag", "Ag", "Ag", "Ag", "Ag", "Ag", "Ag", "Ag", "Ag", "Ag", "Ag", "Ag", "Ag", "Ag", "O", "Ag", "Ag", "Ag", "Ag", "Ag", "Ag", "Ag", "Ag", "Ag", "Ag", "Ag", "Ag", "Ag", "Ag", "Ag", "Ag", "Ag", "Ag", "Ag", "Ag", "Ag", "Ag", "Ag", "Ag", "Ag", "Ag", "Ag", "Ag", "Ag", "Ag", "Ag", "Ag", "Ag", "Ag", "Ag", "Ag", "Ag", "Ag", "Ag", "Ag", "Ag", "Ag", "Ag", "Ag", "Ag", "Ag", "Ag", "Ag", "Ag", "Ag", "Ag", "Ag", "Ag", "Ag", "Ag", "Ag", "Ag", "Ag", "Ag", "Ag", "Ag", "Ag", "Ag", "Ag", "Ag", "Ag", "Ag", "Ag", "Ag", "Ag", "Ag", "Ag", "Ag", "Ag", "Ag", "Ag", "Ag", "Ag", "Ag", "Ag"], "cell": [[8.707596, 0.0, 0.0], [0.0, 8.707596, 0.0], [0.0, -0.87076, 22.539511]], "positions": [[0.724181, 5.178802, 16.993468], [2.173317, 0.83582, 18.225458], [0.72324, 3.176494, 18.873215], [2.173317, 5.646984, 19.424235], [0.723561, -0.679847, 20.161937], [2.173317, 1.722212, 20.945131], [0.726369, 4.173671, 21.54793], [2.173317, 6.60889, 22.188501], [0.725287, 1.157923, 0.453614], [2.173317, 3.592869, 1.141887], [0.739054, 6.025567, 1.677905], [2.173317, 8.422092, 2.471163], [0.707396, 2.125541, 3.21035], [2.173317, 4.268526, 4.939532], [0.762646, 6.814854, 4.374968], [2.173317, 1.943776, 4.980144], [2.173317, 7.539846, 16.363281], [0.723518, 1.310402, 15.791145], [2.173317, 3.682154, 15.041304], [0.724648, 6.112951, 14.299608], [2.173317, -0.136901, 13.668008], [0.724062, 2.268098, 12.991764], [2.173317, 4.683596, 12.26006], [0.723436, 7.127509, 11.596695], [2.173317, 0.837536, 10.906222], [0.728697, 3.246251, 10.221064], [2.173317, 5.689195, 9.54224], [0.729933, 8.116406, 8.834069], [2.173317, 1.838979, 8.115461], [0.727661, 4.25253, 7.48404], [2.173317, 6.634986, 6.808706], [0.732201, 0.382794, 6.031249], [3.622454, 5.178802, 16.993468], [5.072453, 0.832008, 18.220401], [3.623395, 3.176494, 18.873215], [5.074814, 5.642896, 19.41932], [3.623073, -0.679847, 20.161937], [5.081246, 1.713989, 20.923457], [3.620266, 4.173671, 21.54793], [5.075386, 6.603244, 22.176627], [3.621348, 1.157923, 0.453614], [5.064214, 3.554049, 1.065382], [3.607581, 6.025567, 1.677905], [5.062679, 8.421284, 2.484496], [3.639239, 2.125541, 3.21035], [5.057271, 4.598604, 3.662322], [3.583988, 6.814854, 4.374968], [5.083408, 2.749476, 5.612466], [5.074437, 7.536285, 16.36179], [3.623117, 1.310402, 15.791145], [5.07354, 3.682943, 15.04654], [3.621987, 6.112951, 14.299608], [5.074868, -0.138981, 13.679478], [3.622573, 2.268098, 12.991764], [5.069407, 4.682422, 12.267523], [3.623199, 7.127509, 11.596695], [5.0774, 0.827386, 10.93826], [3.617937, 3.246251, 10.221064], [5.07263, 5.685013, 9.546752], [3.616701, 8.116406, 8.834069], [5.073068, 1.797998, 8.222581], [3.618973, 4.25253, 7.48404], [5.066783, 6.656294, 6.794768], [3.614434, 0.382794, 6.031249], [6.527115, 5.184486, 16.990497], [7.981777, 0.832008, 18.220401], [6.527115, 3.174346, 18.849609], [7.979416, 5.642896, 19.41932], [6.527115, -0.688351, 20.147089], [7.972984, 1.713989, 20.923457], [6.527115, 4.16463, 21.533316], [7.978844, 6.603244, 22.176627], [6.527115, 1.132236, 0.444325], [7.990017, 3.554049, 1.065382], [6.527115, 6.040203, 1.656544], [7.991551, 8.421284, 2.484496], [6.527115, 2.103513, 3.206212], [7.996959, 4.598604, 3.662322], [6.527115, 6.912298, 4.378278], [7.970822, 2.749476, 5.612466], [7.979794, 7.536285, 16.36179], [6.527115, 1.311333, 15.796642], [7.980691, 3.682943, 15.04654], [6.527115, 6.107605, 14.300525], [7.979362, -0.138981, 13.679478], [6.527115, 2.268454, 13.009582], [7.984824, 4.682422, 12.267523], [6.527115, 7.117328, 11.612914], [7.976831, 0.827386, 10.93826], [6.527115, 3.24802, 10.258985], [7.981601, 5.685013, 9.546752], [6.527115, 8.084858, 8.871895], [7.981163, 1.797998, 8.222581], [6.527115, 4.272496, 7.514447], [7.987447, 6.656294, 6.794768], [6.527115, 0.364398, 6.11424]]}, "relaxed_by_dft_angstrom": {"symbols": ["Ag", "Ag", "Ag", "Ag", "Ag", "Ag", "Ag", "Ag", "Ag", "Ag", "Ag", "Ag", "Ag", "Ag", "Ag", "O", "Ag", "Ag", "Ag", "Ag", "Ag", "Ag", "Ag", "Ag", "Ag", "Ag", "Ag", "Ag", "Ag", "Ag", "Ag", "Ag", "Ag", "Ag", "Ag", "Ag", "Ag", "Ag", "Ag", "Ag", "Ag", "Ag", "Ag", "Ag", "Ag", "Ag", "Ag", "Ag", "Ag", "Ag", "Ag", "Ag", "Ag", "Ag", "Ag", "Ag", "Ag", "Ag", "Ag", "Ag", "Ag", "Ag", "Ag", "Ag", "Ag", "Ag", "Ag", "Ag", "Ag", "Ag", "Ag", "Ag", "Ag", "Ag", "Ag", "Ag", "Ag", "Ag", "Ag", "Ag", "Ag", "Ag", "Ag", "Ag", "Ag", "Ag", "Ag", "Ag", "Ag", "Ag", "Ag", "Ag", "Ag", "Ag", "Ag", "Ag"], "cell": [[8.707596, 0.0, 0.0], [0.0, 8.707596, 0.0], [0.0, -0.87076, 22.539511]], "positions": [[0.724747, 5.185772, 16.996715], [2.173317, 0.84128, 18.231233], [0.721959, 3.181052, 18.865842], [2.173317, 5.656449, 19.424201], [0.722457, -0.683551, 20.15586], [2.173317, 1.7236, 20.947162], [0.727249, 4.172164, 21.545973], [2.173317, 6.60935, 22.191865], [0.72707, 1.154514, 0.455707], [2.173317, 3.58807, 1.158698], [0.741664, 6.018254, 1.684052], [2.173317, 8.42039, 2.480273], [0.703369, 2.122582, 3.209405], [2.173317, 4.252868, 4.923628], [0.764312, 6.804788, 4.373012], [2.173317, 1.917456, 4.984855], [2.173317, 7.547249, 16.373129], [0.722533, 1.318073, 15.797745], [2.173317, 3.677531, 15.053911], [0.725843, 6.117024, 14.302689], [2.173317, -0.13456, 13.669501], [0.722967, 2.269542, 12.989761], [2.173317, 4.681388, 12.264975], [0.722439, 7.125577, 11.595377], [2.173317, 0.838024, 10.898552], [0.729927, 3.24693, 10.212486], [2.173317, 5.690448, 9.537298], [0.730052, 8.121364, 8.823223], [2.173317, 1.843931, 8.093546], [0.727427, 4.255469, 7.467322], [2.173317, 6.634406, 6.806279], [0.731027, 0.380579, 6.01147], [3.621888, 5.185772, 16.996715], [5.072931, 0.834629, 18.226937], [3.624675, 3.181052, 18.865842], [5.076334, 5.649109, 19.421911], [3.624177, -0.683551, 20.15586], [5.081296, 1.711808, 20.923868], [3.619386, 4.172164, 21.545973], [5.073426, 6.604045, 22.184331], [3.619565, 1.154514, 0.455707], [5.063428, 3.55045, 1.071268], [3.60497, 6.018254, 1.684052], [5.058681, 8.421288, 2.499463], [3.643265, 2.122582, 3.209405], [5.057966, 4.596172, 3.668211], [3.582323, 6.804788, 4.373012], [5.07943, 2.748513, 5.607508], [5.074523, 7.541842, 16.374028], [3.624102, 1.318073, 15.797745], [5.073204, 3.682667, 15.058586], [3.620792, 6.117024, 14.302689], [5.075758, -0.137582, 13.686647], [3.623667, 2.269542, 12.989761], [5.070423, 4.679573, 12.273462], [3.624195, 7.125577, 11.595377], [5.077487, 0.826206, 10.935235], [3.616707, 3.24693, 10.212486], [5.072042, 5.681098, 9.544578], [3.616583, 8.121364, 8.823223], [5.071605, 1.800383, 8.21427], [3.619207, 4.255469, 7.467322], [5.065057, 6.663008, 6.794027], [3.615607, 0.380579, 6.01147], [6.527115, 5.192514, 16.995931], [7.9813, 0.834629, 18.226937], [6.527115, 3.177998, 18.838638], [7.977897, 5.649109, 19.421911], [6.527115, -0.695716, 20.140558], [7.972935, 1.711808, 20.923868], [6.527115, 4.160045, 21.535209], [7.980805, 6.604045, 22.184331], [6.527115, 1.128125, 0.444542], [7.990802, 3.55045, 1.071268], [6.527115, 6.044615, 1.659865], [7.995549, 8.421288, 2.499463], [6.527115, 2.089031, 3.213492], [7.996264, 4.596172, 3.668211], [6.527115, 6.903581, 4.383282], [7.9748, 2.748513, 5.607508], [7.979708, 7.541842, 16.374028], [6.527115, 1.321708, 15.805205], [7.981027, 3.682667, 15.058586], [6.527115, 6.109693, 14.307214], [7.978473, -0.137582, 13.686647], [6.527115, 2.267946, 13.010964], [7.983807, 4.679573, 12.273462], [6.527115, 7.115902, 11.617903], [7.976743, 0.826206, 10.935235], [6.527115, 3.24863, 10.248173], [7.982188, 5.681098, 9.544578], [6.527115, 8.08643, 8.868638], [7.982626, 1.800383, 8.21427], [6.527115, 4.286151, 7.488174], [7.989174, 6.663008, 6.794027], [6.527115, 0.366913, 6.097968]]}}, {"cell": "clean Σ5(100) twist boundary", "dft_version": "0.2.0", "k_mesh": [4, 4, 2], "energy_eV": -760389.0121489483, "stress_GPa": [[1.06, -0.0286, 0.0035], [-0.0286, 1.1029, 0.0017], [0.0035, 0.0017, 0.3469]], "total_site_moment_bohr_magnetons": 0.0, "start_made_by": "relaxation in the learned potential PET-OMat", "start_angstrom": {"symbols": ["Ag", "Ag", "Ag", "Ag", "Ag", "Ag", "Ag", "Ag", "Ag", "Ag", "Ag", "Ag", "Ag", "Ag", "Ag", "Ag", "Ag", "Ag", "Ag", "Ag", "Ag", "Ag", "Ag", "Ag", "Ag", "Ag", "Ag", "Ag", "Ag", "Ag", "Ag", "Ag", "Ag", "Ag", "Ag", "Ag", "Ag", "Ag", "Ag", "Ag", "Ag", "Ag", "Ag", "Ag", "Ag", "Ag", "Ag", "Ag", "Ag", "Ag", "Ag", "Ag", "Ag", "Ag", "Ag", "Ag", "Ag", "Ag", "Ag", "Ag", "Ag", "Ag", "Ag", "Ag", "Ag", "Ag", "Ag", "Ag", "Ag", "Ag", "Ag", "Ag", "Ag", "Ag", "Ag", "Ag", "Ag", "Ag", "Ag", "Ag", "Ag", "Ag", "Ag", "Ag", "Ag", "Ag", "Ag", "Ag", "Ag", "Ag", "Ag", "Ag", "Ag", "Ag", "Ag", "Ag", "Ag", "Ag", "Ag", "Ag"], "cell": [[8.707596, -2.902532, 0.0], [2.902532, 8.707596, 0.0], [2.322026, 1.161013, 21.199068]], "positions": [[11.021211, 4.079211, 16.88076], [5.206446, 4.1582, 17.155065], [5.296016, 6.994522, 17.153913], [2.237293, 1.16633, 17.154943], [11.03289, 1.100667, 17.155405], [12.455213, 5.500447, 19.139728], [6.668747, 5.534104, 19.210138], [9.589259, 2.657854, 19.149111], [3.795747, 2.606174, 19.139265], [3.732892, 5.552141, 19.139755], [-0.008127, 0.016319, 0.010571], [8.709951, 0.014754, 0.010355], [8.705249, 2.922838, 0.026208], [5.210651, 4.075877, 21.194002], [2.883923, 5.822948, 0.010787], [1.460686, 1.498269, 2.080482], [10.183007, 1.446574, 2.080454], [10.120153, 4.392542, 2.080945], [4.32664, 4.340861, 2.071099], [7.247153, 1.464612, 2.010072], [2.894688, 2.919504, 4.33945], [2.883009, 5.898048, 4.064805], [11.678606, 5.832385, 4.065267], [8.619883, 0.004194, 4.066297], [8.709453, 2.840515, 4.065145], [4.288993, 7.327638, 14.664679], [9.570921, -0.274099, 14.938984], [9.044216, 3.734495, 14.664339], [11.366513, 2.102775, 14.664801], [4.868726, 3.152712, 14.665831], [9.279566, 1.719918, 12.680479], [2.859581, 2.92118, 12.670633], [11.018485, 4.080808, 12.609606], [4.670999, 5.236505, 12.680016], [12.765568, 6.440314, 12.679989], [11.311748, 2.048092, 10.610105], [4.931215, 3.218429, 10.609889], [4.352328, 7.274881, 10.625742], [9.563571, -0.276166, 10.594468], [8.984685, 3.780286, 10.610321], [4.636334, 5.278797, 8.539731], [1.150331, 0.558401, 8.540221], [9.2449, 1.762211, 8.540194], [2.897414, 2.917907, 8.610604], [11.056318, 4.077535, 8.549577], [9.626907, -0.328923, 6.555531], [9.047174, 3.846004, 6.554378], [2.549387, 4.89594, 6.555409], [4.871683, 3.26422, 6.555871], [4.344979, 7.272814, 6.281226], [5.216147, 1.176679, 16.88076], [11.01151, 7.060732, 17.155065], [8.198548, 1.189458, 17.153913], [8.042357, 4.068862, 17.154943], [8.130358, 6.905731, 17.155405], [6.650149, 2.597915, 19.139728], [9.571279, -0.27096, 19.210138], [6.686728, 8.462918, 19.149111], [9.600811, 5.508705, 19.139265], [6.635424, -0.252923, 19.139755], [5.796937, 2.918851, 0.010571], [5.807419, 5.819818, 0.010355], [2.900185, 0.020306, 0.026208], [11.015715, 6.978409, 21.194002], [5.786455, 0.017884, 0.010787], [7.26575, 4.400801, 2.080482], [7.280476, 7.251638, 2.080454], [4.315089, 1.49001, 2.080945], [7.229172, -1.464203, 2.071099], [4.344621, 7.269675, 2.010072], [8.699752, 5.822036, 4.33945], [5.785541, 0.092984, 4.064805], [5.873543, 2.929853, 4.065267], [5.717351, 5.809258, 4.066297], [2.904389, -0.062016, 4.065145], [7.191525, 1.522574, 14.664679], [6.668389, 5.530965, 14.938984], [3.239152, 0.831964, 14.664339], [8.463981, 7.907839, 14.664801], [10.673789, 6.055243, 14.665831], [6.377034, 7.524982, 12.680479], [8.664645, 5.823712, 12.670633], [5.213421, 1.178276, 12.609606], [7.573531, -0.568559, 12.680016], [6.960504, 3.537782, 12.679989], [5.506684, -0.85444, 10.610105], [10.736278, 6.120961, 10.609889], [7.25486, 1.469817, 10.625742], [6.661039, 5.528898, 10.594468], [3.179621, 0.877754, 10.610321], [7.538866, -0.526266, 8.539731], [6.955395, 3.460933, 8.540221], [6.342368, 7.567275, 8.540194], [8.702478, 5.820439, 8.610604], [5.251254, 1.175003, 8.549577], [6.724375, 5.476141, 6.555531], [3.24211, 0.943472, 6.554378], [5.451919, -0.909124, 6.555409], [10.676747, 6.166752, 6.555871], [7.247511, 1.46775, 6.281226]]}, "relaxed_by_dft_angstrom": {"symbols": ["Ag", "Ag", "Ag", "Ag", "Ag", "Ag", "Ag", "Ag", "Ag", "Ag", "Ag", "Ag", "Ag", "Ag", "Ag", "Ag", "Ag", "Ag", "Ag", "Ag", "Ag", "Ag", "Ag", "Ag", "Ag", "Ag", "Ag", "Ag", "Ag", "Ag", "Ag", "Ag", "Ag", "Ag", "Ag", "Ag", "Ag", "Ag", "Ag", "Ag", "Ag", "Ag", "Ag", "Ag", "Ag", "Ag", "Ag", "Ag", "Ag", "Ag", "Ag", "Ag", "Ag", "Ag", "Ag", "Ag", "Ag", "Ag", "Ag", "Ag", "Ag", "Ag", "Ag", "Ag", "Ag", "Ag", "Ag", "Ag", "Ag", "Ag", "Ag", "Ag", "Ag", "Ag", "Ag", "Ag", "Ag", "Ag", "Ag", "Ag", "Ag", "Ag", "Ag", "Ag", "Ag", "Ag", "Ag", "Ag", "Ag", "Ag", "Ag", "Ag", "Ag", "Ag", "Ag", "Ag", "Ag", "Ag", "Ag", "Ag"], "cell": [[8.707596, -2.902532, 0.0], [2.902532, 8.707596, 0.0], [2.322026, 1.161013, 21.199068]], "positions": [[11.021211, 4.079211, 16.88076], [5.206446, 4.1582, 17.155065], [5.296016, 6.994522, 17.153913], [2.237293, 1.16633, 17.154943], [11.03289, 1.100667, 17.155405], [12.455213, 5.500447, 19.139728], [6.668747, 5.534104, 19.210138], [9.58926, 2.657854, 19.149111], [3.795747, 2.606173, 19.139265], [3.732892, 5.552141, 19.139755], [-0.008127, 0.016319, 0.010571], [8.709951, 0.014754, 0.010355], [8.705249, 2.922838, 0.026208], [5.210651, 4.075877, 21.194002], [2.883923, 5.822948, 0.010787], [1.460686, 1.498269, 2.080482], [10.183007, 1.446574, 2.080455], [10.120153, 4.392542, 2.080945], [4.32664, 4.340861, 2.071099], [7.247153, 1.464611, 2.010072], [2.894688, 2.919504, 4.33945], [2.883009, 5.898048, 4.064805], [11.678607, 5.832385, 4.065267], [8.619883, 0.004194, 4.066297], [8.709453, 2.840515, 4.065145], [4.288993, 7.327638, 14.664679], [9.570921, -0.274099, 14.938984], [9.044217, 3.734495, 14.664339], [11.366513, 2.102775, 14.664801], [4.868726, 3.152711, 14.665831], [9.279566, 1.719918, 12.680479], [2.859581, 2.92118, 12.670633], [11.018485, 4.080808, 12.609606], [4.670999, 5.236505, 12.680016], [12.765568, 6.440314, 12.679989], [11.311748, 2.048092, 10.610105], [4.931215, 3.218429, 10.609889], [4.352328, 7.274881, 10.625742], [9.563571, -0.276166, 10.594468], [8.984685, 3.780286, 10.610321], [4.636334, 5.278797, 8.539731], [1.150331, 0.558401, 8.540221], [9.2449, 1.762211, 8.540194], [2.897414, 2.917907, 8.610604], [11.056318, 4.077535, 8.549577], [9.626907, -0.328923, 6.555531], [9.047174, 3.846004, 6.554379], [2.549387, 4.89594, 6.555409], [4.871683, 3.26422, 6.555871], [4.344979, 7.272814, 6.281226], [5.216147, 1.176679, 16.88076], [11.01151, 7.060732, 17.155065], [8.198548, 1.189458, 17.153913], [8.042357, 4.068862, 17.154943], [8.130358, 6.905731, 17.155405], [6.650149, 2.597915, 19.139728], [9.571279, -0.27096, 19.210138], [6.686728, 8.462918, 19.149111], [9.600811, 5.508705, 19.139265], [6.635424, -0.252923, 19.139755], [5.796937, 2.918851, 0.010571], [5.807419, 5.819818, 0.010355], [2.900185, 0.020306, 0.026208], [11.015715, 6.978409, 21.194002], [5.786455, 0.017884, 0.010787], [7.26575, 4.400801, 2.080482], [7.280475, 7.251638, 2.080455], [4.315089, 1.49001, 2.080945], [7.229172, -1.464203, 2.071099], [4.344621, 7.269675, 2.010072], [8.699752, 5.822036, 4.33945], [5.785541, 0.092984, 4.064805], [5.873543, 2.929853, 4.065267], [5.717351, 5.809258, 4.066297], [2.904389, -0.062017, 4.065145], [7.191525, 1.522574, 14.664679], [6.668389, 5.530965, 14.938984], [3.239153, 0.831963, 14.664339], [8.463981, 7.907839, 14.664801], [10.67379, 6.055243, 14.665831], [6.377034, 7.524982, 12.680479], [8.664645, 5.823712, 12.670633], [5.213421, 1.178276, 12.609606], [7.573531, -0.568559, 12.680016], [6.960504, 3.537782, 12.679989], [5.506684, -0.85444, 10.610105], [10.736279, 6.120961, 10.609889], [7.25486, 1.469817, 10.625742], [6.661039, 5.528898, 10.594468], [3.179621, 0.877754, 10.610321], [7.538866, -0.526267, 8.539731], [6.955395, 3.460933, 8.540221], [6.342368, 7.567275, 8.540194], [8.702478, 5.820439, 8.610604], [5.251254, 1.175003, 8.549577], [6.724375, 5.476141, 6.555531], [3.24211, 0.943472, 6.554379], [5.451919, -0.909124, 6.555409], [10.676747, 6.166752, 6.555871], [7.247511, 1.46775, 6.281226]]}}, {"cell": "Σ5(100) twist boundary with one O", "site": "interstitial, 6 neighbours at 2.28–2.41 Å and the next at 2.97", "energy_from_the_grain_eV": -0.659, "k_mesh": [4, 4, 2], "energy_eV": -760955.5670650776, "stress_GPa": [[0.7131, -0.04, -0.1147], [-0.04, 0.7026, -0.0725], [-0.1147, -0.0725, 0.0148]], "total_site_moment_bohr_magnetons": 0.0, "start_made_by": "relaxation in the learned potential PET-OMat", "start_angstrom": {"symbols": ["Ag", "Ag", "Ag", "Ag", "Ag", "Ag", "Ag", "Ag", "Ag", "Ag", "Ag", "Ag", "Ag", "Ag", "Ag", "Ag", "Ag", "Ag", "Ag", "Ag", "Ag", "Ag", "Ag", "Ag", "Ag", "Ag", "Ag", "Ag", "Ag", "Ag", "Ag", "Ag", "Ag", "Ag", "Ag", "Ag", "Ag", "Ag", "Ag", "Ag", "Ag", "Ag", "Ag", "Ag", "Ag", "Ag", "Ag", "Ag", "Ag", "Ag", "Ag", "Ag", "Ag", "Ag", "Ag", "Ag", "Ag", "Ag", "Ag", "Ag", "Ag", "Ag", "Ag", "Ag", "Ag", "Ag", "Ag", "Ag", "Ag", "Ag", "Ag", "Ag", "Ag", "Ag", "Ag", "Ag", "Ag", "Ag", "Ag", "Ag", "Ag", "Ag", "Ag", "Ag", "Ag", "Ag", "Ag", "Ag", "Ag", "Ag", "Ag", "Ag", "Ag", "Ag", "Ag", "Ag", "Ag", "Ag", "Ag", "Ag", "O"], "cell": [[8.707596, -2.902532, 0.0], [2.902532, 8.707596, 0.0], [2.322026, 1.161013, 21.199068]], "positions": [[11.02426, 4.042379, 16.910903], [5.267163, 4.167446, 17.164043], [5.351694, 7.01054, 17.155955], [2.429791, 1.232912, 17.291236], [11.106092, 1.144697, 17.172295], [12.516838, 5.532252, 19.162838], [6.71814, 5.565751, 19.224197], [9.643176, 2.692614, 19.166174], [3.876393, 2.650347, 19.182562], [3.79731, 5.59186, 19.153026], [0.048623, 0.05104, 0.017356], [8.767841, 0.053036, 0.027373], [8.761572, 2.955739, 0.04073], [5.270575, 4.107151, 21.212748], [2.941409, 5.852536, 0.031463], [1.514635, 1.520675, 2.084644], [10.239261, 1.477741, 2.087286], [10.177616, 4.425156, 2.095757], [4.381754, 4.365416, 2.085204], [7.294252, 1.500391, 2.021986], [2.918315, 2.927557, 4.341243], [2.938611, 5.918981, 4.072161], [11.731165, 5.871414, 4.091041], [8.670299, 0.040618, 4.053419], [8.76732, 2.860217, 4.070991], [4.266784, 7.192783, 14.627498], [9.512426, -0.143591, 14.843228], [8.962373, 3.644738, 14.66701], [11.296901, 2.070244, 14.634832], [4.820169, 3.155681, 14.682182], [9.208877, 1.693785, 12.643721], [2.813653, 2.895467, 12.643687], [10.951802, 4.057702, 12.603479], [4.626123, 5.207501, 12.667157], [12.699748, 6.398719, 12.65233], [11.257947, 2.026789, 10.60058], [4.876479, 3.197493, 10.595641], [4.294285, 7.245171, 10.619279], [9.505825, -0.30668, 10.587934], [8.927868, 3.752214, 10.597547], [4.582623, 5.256396, 8.529915], [1.096388, 0.53248, 8.540507], [9.196315, 1.732534, 8.541803], [2.844538, 2.901346, 8.605681], [11.008549, 4.052442, 8.54221], [9.580399, -0.35953, 6.557157], [8.9905, 3.829114, 6.573947], [2.489753, 4.879454, 6.536543], [4.823546, 3.235287, 6.555722], [4.326358, 7.258039, 6.282888], [5.292785, 1.192833, 16.895104], [11.047407, 7.099146, 17.195371], [8.262929, 1.267687, 17.125174], [8.102374, 4.142562, 17.180239], [8.187259, 6.955874, 17.168099], [6.720762, 2.635, 19.154164], [9.625464, -0.215392, 19.223265], [6.765698, 8.470465, 19.196671], [9.658067, 5.547305, 19.161969], [6.714121, -0.214127, 19.14131], [5.852647, 2.952766, 0.023801], [5.86949, 5.845955, 0.030724], [2.972753, 0.046737, 0.044484], [11.077516, 7.012638, 21.204031], [5.845342, 0.054522, 0.029071], [7.323101, 4.42548, 2.090484], [7.341052, 7.279352, 2.085667], [4.372113, 1.524009, 2.103625], [7.285583, -1.438291, 2.079295], [4.39229, 7.305095, 2.017942], [8.727861, 5.829599, 4.342666], [5.841397, 0.111797, 4.072311], [5.928382, 2.969914, 4.095084], [5.768498, 5.847693, 4.0535], [2.9611, -0.043169, 4.067032], [7.115682, 1.479305, 14.654496], [6.665753, 5.500588, 14.940395], [3.212874, 0.833066, 14.655484], [8.370312, 7.888351, 14.639082], [10.49672, 5.992895, 14.69108], [6.32096, 7.508107, 12.653795], [8.599197, 5.779947, 12.665794], [5.144632, 1.166835, 12.608381], [7.502092, -0.610759, 12.666077], [6.896923, 3.502392, 12.663531], [5.45103, -0.878827, 10.604108], [10.675405, 6.092824, 10.603762], [7.189664, 1.439021, 10.615361], [6.609767, 5.503626, 10.582749], [3.125815, 0.852712, 10.599698], [7.484363, -0.551933, 8.528646], [6.901831, 3.433964, 8.535319], [6.292622, 7.541099, 8.53512], [8.652567, 5.804513, 8.607534], [5.199705, 1.147613, 8.544752], [6.679171, 5.445625, 6.556842], [3.184353, 0.92802, 6.569578], [5.393143, -0.926259, 6.536282], [10.631166, 6.137031, 6.554461], [7.228345, 1.451575, 6.285311], [12.633109, 6.36993, 15.623533]]}, "relaxed_by_dft_angstrom": {"symbols": ["Ag", "Ag", "Ag", "Ag", "Ag", "Ag", "Ag", "Ag", "Ag", "Ag", "Ag", "Ag", "Ag", "Ag", "Ag", "Ag", "Ag", "Ag", "Ag", "Ag", "Ag", "Ag", "Ag", "Ag", "Ag", "Ag", "Ag", "Ag", "Ag", "Ag", "Ag", "Ag", "Ag", "Ag", "Ag", "Ag", "Ag", "Ag", "Ag", "Ag", "Ag", "Ag", "Ag", "Ag", "Ag", "Ag", "Ag", "Ag", "Ag", "Ag", "Ag", "Ag", "Ag", "Ag", "Ag", "Ag", "Ag", "Ag", "Ag", "Ag", "Ag", "Ag", "Ag", "Ag", "Ag", "Ag", "Ag", "Ag", "Ag", "Ag", "Ag", "Ag", "Ag", "Ag", "Ag", "Ag", "Ag", "Ag", "Ag", "Ag", "Ag", "Ag", "Ag", "Ag", "Ag", "Ag", "Ag", "Ag", "Ag", "Ag", "Ag", "Ag", "Ag", "Ag", "Ag", "Ag", "Ag", "Ag", "Ag", "Ag", "O"], "cell": [[8.707596, -2.902532, 0.0], [2.902532, 8.707596, 0.0], [2.322026, 1.161013, 21.199068]], "positions": [[11.02426, 4.042379, 16.910903], [5.267163, 4.167446, 17.164043], [5.351694, 7.01054, 17.155955], [2.429791, 1.232912, 17.291236], [11.106092, 1.144697, 17.172295], [12.516838, 5.532252, 19.162838], [6.71814, 5.565751, 19.224197], [9.643176, 2.692614, 19.166174], [3.876393, 2.650347, 19.182562], [3.79731, 5.59186, 19.153026], [0.048623, 0.05104, 0.017356], [8.767841, 0.053036, 0.027373], [8.761572, 2.955739, 0.04073], [5.270575, 4.107151, 21.212748], [2.941409, 5.852536, 0.031463], [1.514635, 1.520675, 2.084644], [10.239261, 1.477741, 2.087286], [10.177616, 4.425156, 2.095757], [4.381754, 4.365416, 2.085204], [7.294252, 1.500391, 2.021986], [2.918315, 2.927557, 4.341243], [2.938611, 5.918981, 4.072161], [11.731165, 5.871414, 4.091041], [8.670299, 0.040618, 4.053419], [8.76732, 2.860217, 4.070991], [4.266784, 7.192783, 14.627498], [9.512426, -0.143591, 14.843228], [8.962373, 3.644738, 14.66701], [11.296901, 2.070244, 14.634832], [4.820169, 3.155681, 14.682182], [9.208877, 1.693785, 12.643721], [2.813653, 2.895467, 12.643687], [10.951802, 4.057702, 12.603479], [4.626123, 5.207501, 12.667157], [12.699748, 6.398719, 12.65233], [11.257947, 2.026789, 10.60058], [4.876479, 3.197493, 10.595641], [4.294285, 7.245171, 10.619279], [9.505825, -0.30668, 10.587934], [8.927868, 3.752214, 10.597547], [4.582623, 5.256396, 8.529915], [1.096388, 0.53248, 8.540507], [9.196315, 1.732534, 8.541803], [2.844538, 2.901346, 8.605681], [11.008549, 4.052442, 8.54221], [9.580399, -0.35953, 6.557157], [8.9905, 3.829114, 6.573947], [2.489753, 4.879454, 6.536543], [4.823546, 3.235287, 6.555722], [4.326358, 7.258039, 6.282888], [5.292785, 1.192833, 16.895104], [11.047407, 7.099146, 17.195371], [8.262929, 1.267687, 17.125174], [8.102374, 4.142562, 17.180239], [8.187259, 6.955874, 17.168099], [6.720762, 2.635, 19.154164], [9.625464, -0.215392, 19.223265], [6.765698, 8.470465, 19.196671], [9.658067, 5.547305, 19.161969], [6.714121, -0.214127, 19.14131], [5.852647, 2.952766, 0.023801], [5.86949, 5.845955, 0.030724], [2.972753, 0.046737, 0.044484], [11.077516, 7.012638, 21.204031], [5.845342, 0.054522, 0.029071], [7.323101, 4.42548, 2.090484], [7.341052, 7.279352, 2.085667], [4.372113, 1.524009, 2.103625], [7.285583, -1.438291, 2.079295], [4.39229, 7.305095, 2.017942], [8.727861, 5.829599, 4.342666], [5.841397, 0.111797, 4.072311], [5.928382, 2.969914, 4.095084], [5.768498, 5.847693, 4.0535], [2.9611, -0.043169, 4.067032], [7.115682, 1.479305, 14.654496], [6.665753, 5.500588, 14.940395], [3.212874, 0.833066, 14.655484], [8.370312, 7.888351, 14.639082], [10.49672, 5.992895, 14.69108], [6.32096, 7.508107, 12.653795], [8.599197, 5.779947, 12.665794], [5.144632, 1.166835, 12.608381], [7.502092, -0.610759, 12.666077], [6.896923, 3.502392, 12.663531], [5.45103, -0.878827, 10.604108], [10.675405, 6.092824, 10.603762], [7.189664, 1.439021, 10.615361], [6.609767, 5.503626, 10.582749], [3.125815, 0.852712, 10.599698], [7.484363, -0.551933, 8.528646], [6.901831, 3.433964, 8.535319], [6.292622, 7.541099, 8.53512], [8.652567, 5.804513, 8.607534], [5.199705, 1.147613, 8.544752], [6.679171, 5.445625, 6.556842], [3.184353, 0.92802, 6.569578], [5.393143, -0.926259, 6.536282], [10.631166, 6.137031, 6.554461], [7.228345, 1.451575, 6.285311], [12.633109, 6.36993, 15.623533]]}}, {"cell": "Σ5(100) twist boundary with one O", "site": "interstitial, 6 neighbours at 2.26–2.40 Å and the next at 2.94", "energy_from_the_grain_eV": -0.621, "k_mesh": [4, 4, 2], "energy_eV": -760955.5270974253, "stress_GPa": [[0.4313, 0.007, -0.0621], [0.007, 0.41, 0.0161], [-0.0621, 0.0161, -0.0269]], "total_site_moment_bohr_magnetons": 0.0, "start_made_by": "relaxation in the learned potential PET-OMat", "start_angstrom": {"symbols": ["Ag", "Ag", "Ag", "Ag", "Ag", "Ag", "Ag", "Ag", "Ag", "Ag", "Ag", "Ag", "Ag", "Ag", "Ag", "Ag", "Ag", "Ag", "Ag", "Ag", "Ag", "Ag", "Ag", "Ag", "Ag", "Ag", "Ag", "Ag", "Ag", "Ag", "Ag", "Ag", "Ag", "Ag", "Ag", "Ag", "Ag", "Ag", "Ag", "Ag", "Ag", "Ag", "Ag", "Ag", "Ag", "Ag", "Ag", "Ag", "Ag", "Ag", "Ag", "Ag", "Ag", "Ag", "Ag", "Ag", "Ag", "Ag", "Ag", "Ag", "Ag", "Ag", "Ag", "Ag", "Ag", "Ag", "Ag", "Ag", "Ag", "Ag", "Ag", "Ag", "Ag", "Ag", "Ag", "Ag", "Ag", "Ag", "Ag", "Ag", "Ag", "Ag", "Ag", "Ag", "Ag", "Ag", "Ag", "Ag", "Ag", "Ag", "Ag", "Ag", "Ag", "Ag", "Ag", "Ag", "Ag", "Ag", "Ag", "Ag", "O"], "cell": [[8.707596, -2.902532, 0.0], [2.902532, 8.707596, 0.0], [2.322026, 1.161013, 21.199068]], "positions": [[11.015134, 4.090902, 16.85091], [5.184192, 4.17718, 17.122307], [5.281879, 7.007802, 17.130335], [2.222676, 1.180005, 17.12587], [11.014586, 1.117236, 17.126485], [12.433532, 5.51647, 19.10349], [6.656237, 5.540463, 19.175651], [9.570208, 2.675539, 19.109441], [3.777425, 2.625094, 19.100878], [3.713981, 5.564914, 19.113029], [-0.011081, 0.027272, -0.038435], [8.672206, 0.048632, -0.00314], [8.666733, 2.92078, -0.020018], [5.1809, 4.094048, 21.151735], [2.874936, 5.842577, -0.0466], [1.385301, 1.535708, 2.076787], [10.230638, 1.436043, 1.994202], [10.143628, 4.406101, 2.004854], [4.358891, 4.343174, 2.05069], [7.10701, 1.350514, 2.16297], [2.945722, 2.91991, 4.274365], [2.985464, 5.867752, 4.033959], [11.628683, 5.753519, 4.016625], [7.519144, -0.508092, 4.523684], [9.29132, 1.646423, 4.643717], [4.299847, 7.322435, 14.637688], [9.577133, -0.272597, 14.916867], [9.058355, 3.72205, 14.645419], [11.386935, 2.097258, 14.641053], [4.8898, 3.147875, 14.638754], [9.295857, 1.71354, 12.657452], [2.874885, 2.914867, 12.656813], [11.034319, 4.071453, 12.591788], [4.687877, 5.231976, 12.659255], [12.780032, 6.436025, 12.664727], [11.334454, 2.040934, 10.592557], [4.943112, 3.21479, 10.603181], [4.369058, 7.268264, 10.606592], [9.59132, -0.286487, 10.580244], [9.005048, 3.778947, 10.597756], [4.656489, 5.262181, 8.521955], [1.172026, 0.556269, 8.520543], [9.299192, 1.752383, 8.549804], [2.927575, 2.905883, 8.578548], [11.067167, 4.073581, 8.530261], [9.627897, -0.37113, 6.481594], [9.06987, 3.815351, 6.484637], [2.628922, 4.888338, 6.565701], [4.933504, 3.25595, 6.459502], [4.352927, 7.283192, 6.271703], [5.21129, 1.189851, 16.845749], [10.993477, 7.078317, 17.122698], [8.186639, 1.208833, 17.12532], [8.027055, 4.085482, 17.118281], [8.114506, 6.921359, 17.132555], [6.634314, 2.622982, 19.10816], [9.560243, -0.246772, 19.176769], [6.67388, 8.478915, 19.107728], [9.58002, 5.521666, 19.108909], [6.626628, -0.223591, 19.098376], [5.792726, 2.923118, -0.00427], [5.787688, 5.855155, -0.045383], [2.877539, 0.038303, -0.02814], [10.997925, 7.008031, 21.124987], [5.777154, 0.056317, -0.010207], [7.199979, 4.529878, 1.956985], [7.299446, 7.362644, 2.078307], [4.240351, 1.515576, 1.994794], [7.215586, -1.48782, 1.978652], [4.349, 7.285553, 1.959], [8.684684, 5.881268, 4.283751], [5.29317, 1.17987, 4.507865], [6.985669, 3.446761, 4.560056], [5.759739, 5.910366, 4.025945], [2.805779, -0.002118, 4.027118], [7.203643, 1.513218, 14.63159], [6.674592, 5.531975, 14.915738], [3.252083, 0.82653, 14.647109], [8.481604, 7.902647, 14.643009], [10.688971, 6.049826, 14.640417], [6.391588, 7.518877, 12.666773], [8.677798, 5.814073, 12.660498], [5.228887, 1.170819, 12.586959], [7.590129, -0.574334, 12.654916], [6.97867, 3.530216, 12.657814], [5.519792, -0.872541, 10.606501], [10.753554, 6.103789, 10.599169], [7.274198, 1.461109, 10.596851], [6.67717, 5.527858, 10.581366], [3.188186, 0.865681, 10.601864], [7.559484, -0.579018, 8.564065], [6.970086, 3.487695, 8.555945], [6.366162, 7.552948, 8.518447], [8.715173, 5.814212, 8.578502], [5.232156, 1.158752, 8.579858], [6.736137, 5.507699, 6.544348], [3.238048, 0.932275, 6.551372], [5.458615, -0.888301, 6.475483], [10.685058, 6.120747, 6.546784], [7.246718, 1.442553, 6.585896], [8.593739, 2.935762, 2.918383]]}, "relaxed_by_dft_angstrom": {"symbols": ["Ag", "Ag", "Ag", "Ag", "Ag", "Ag", "Ag", "Ag", "Ag", "Ag", "Ag", "Ag", "Ag", "Ag", "Ag", "Ag", "Ag", "Ag", "Ag", "Ag", "Ag", "Ag", "Ag", "Ag", "Ag", "Ag", "Ag", "Ag", "Ag", "Ag", "Ag", "Ag", "Ag", "Ag", "Ag", "Ag", "Ag", "Ag", "Ag", "Ag", "Ag", "Ag", "Ag", "Ag", "Ag", "Ag", "Ag", "Ag", "Ag", "Ag", "Ag", "Ag", "Ag", "Ag", "Ag", "Ag", "Ag", "Ag", "Ag", "Ag", "Ag", "Ag", "Ag", "Ag", "Ag", "Ag", "Ag", "Ag", "Ag", "Ag", "Ag", "Ag", "Ag", "Ag", "Ag", "Ag", "Ag", "Ag", "Ag", "Ag", "Ag", "Ag", "Ag", "Ag", "Ag", "Ag", "Ag", "Ag", "Ag", "Ag", "Ag", "Ag", "Ag", "Ag", "Ag", "Ag", "Ag", "Ag", "Ag", "Ag", "O"], "cell": [[8.707596, -2.902532, 0.0], [2.902532, 8.707596, 0.0], [2.322026, 1.161013, 21.199068]], "positions": [[11.015134, 4.090902, 16.85091], [5.184192, 4.17718, 17.122307], [5.281879, 7.007802, 17.130335], [2.222676, 1.180005, 17.12587], [11.014586, 1.117236, 17.126485], [12.433532, 5.51647, 19.10349], [6.656237, 5.540463, 19.175651], [9.570208, 2.675539, 19.109441], [3.777425, 2.625094, 19.100878], [3.713981, 5.564914, 19.113029], [-0.011081, 0.027272, -0.038435], [8.672206, 0.048632, -0.00314], [8.666733, 2.92078, -0.020018], [5.1809, 4.094048, 21.151735], [2.874936, 5.842577, -0.0466], [1.385301, 1.535708, 2.076787], [10.230638, 1.436043, 1.994202], [10.143628, 4.406101, 2.004854], [4.358891, 4.343174, 2.05069], [7.10701, 1.350514, 2.16297], [2.945722, 2.91991, 4.274365], [2.985464, 5.867752, 4.033959], [11.628683, 5.753519, 4.016625], [7.519144, -0.508092, 4.523684], [9.29132, 1.646423, 4.643717], [4.299847, 7.322435, 14.637688], [9.577133, -0.272597, 14.916867], [9.058355, 3.72205, 14.645419], [11.386935, 2.097258, 14.641053], [4.8898, 3.147875, 14.638754], [9.295857, 1.71354, 12.657452], [2.874885, 2.914867, 12.656813], [11.034319, 4.071453, 12.591788], [4.687877, 5.231976, 12.659255], [12.780032, 6.436025, 12.664727], [11.334454, 2.040934, 10.592557], [4.943112, 3.21479, 10.603181], [4.369058, 7.268264, 10.606592], [9.59132, -0.286487, 10.580244], [9.005048, 3.778947, 10.597756], [4.656489, 5.262181, 8.521955], [1.172026, 0.556269, 8.520543], [9.299192, 1.752383, 8.549804], [2.927575, 2.905883, 8.578548], [11.067167, 4.073581, 8.530261], [9.627897, -0.37113, 6.481594], [9.06987, 3.815351, 6.484637], [2.628922, 4.888338, 6.565701], [4.933504, 3.25595, 6.459502], [4.352927, 7.283192, 6.271703], [5.21129, 1.189851, 16.845749], [10.993477, 7.078317, 17.122698], [8.186639, 1.208833, 17.12532], [8.027055, 4.085482, 17.118281], [8.114506, 6.921359, 17.132555], [6.634314, 2.622982, 19.10816], [9.560243, -0.246772, 19.176769], [6.67388, 8.478915, 19.107728], [9.58002, 5.521666, 19.108909], [6.626628, -0.223591, 19.098376], [5.792726, 2.923118, -0.00427], [5.787688, 5.855155, -0.045383], [2.877539, 0.038303, -0.02814], [10.997925, 7.008031, 21.124987], [5.777154, 0.056317, -0.010207], [7.199979, 4.529878, 1.956985], [7.299446, 7.362644, 2.078307], [4.240351, 1.515576, 1.994794], [7.215586, -1.48782, 1.978652], [4.349, 7.285553, 1.959], [8.684684, 5.881268, 4.283751], [5.29317, 1.17987, 4.507865], [6.985669, 3.446761, 4.560056], [5.759739, 5.910366, 4.025945], [2.805779, -0.002118, 4.027118], [7.203643, 1.513218, 14.63159], [6.674592, 5.531975, 14.915738], [3.252083, 0.82653, 14.647109], [8.481604, 7.902647, 14.643009], [10.688971, 6.049826, 14.640417], [6.391588, 7.518877, 12.666773], [8.677798, 5.814073, 12.660498], [5.228887, 1.170819, 12.586959], [7.590129, -0.574334, 12.654916], [6.97867, 3.530216, 12.657814], [5.519792, -0.872541, 10.606501], [10.753554, 6.103789, 10.599169], [7.274198, 1.461109, 10.596851], [6.67717, 5.527858, 10.581366], [3.188186, 0.865681, 10.601864], [7.559484, -0.579018, 8.564065], [6.970086, 3.487695, 8.555945], [6.366162, 7.552948, 8.518447], [8.715173, 5.814212, 8.578502], [5.232156, 1.158752, 8.579858], [6.736137, 5.507699, 6.544348], [3.238048, 0.932275, 6.551372], [5.458615, -0.888301, 6.475483], [10.685058, 6.120747, 6.546784], [7.246718, 1.442553, 6.585896], [8.593739, 2.935762, 2.918383]]}}, {"cell": "Σ5(100) twist boundary with one O", "site": "in place of one Ag, with the grains slid, 5 neighbours at 2.26–2.44 Å and the next at 2.75", "energy_from_the_grain_eV": -0.276, "k_mesh": [4, 4, 2], "energy_eV": -753351.2363020412, "stress_GPa": [[1.5891, -0.0108, -0.1564], [-0.0108, 1.4709, -0.0397], [-0.1564, -0.0397, 0.8682]], "total_site_moment_bohr_magnetons": 0.0, "start_made_by": "relaxation in the learned potential PET-OMat", "start_angstrom": {"symbols": ["Ag", "Ag", "O", "Ag", "Ag", "Ag", "Ag", "Ag", "Ag", "Ag", "Ag", "Ag", "Ag", "Ag", "Ag", "Ag", "Ag", "Ag", "Ag", "Ag", "Ag", "Ag", "Ag", "Ag", "Ag", "Ag", "Ag", "Ag", "Ag", "Ag", "Ag", "Ag", "Ag", "Ag", "Ag", "Ag", "Ag", "Ag", "Ag", "Ag", "Ag", "Ag", "Ag", "Ag", "Ag", "Ag", "Ag", "Ag", "Ag", "Ag", "Ag", "Ag", "Ag", "Ag", "Ag", "Ag", "Ag", "Ag", "Ag", "Ag", "Ag", "Ag", "Ag", "Ag", "Ag", "Ag", "Ag", "Ag", "Ag", "Ag", "Ag", "Ag", "Ag", "Ag", "Ag", "Ag", "Ag", "Ag", "Ag", "Ag", "Ag", "Ag", "Ag", "Ag", "Ag", "Ag", "Ag", "Ag", "Ag", "Ag", "Ag", "Ag", "Ag", "Ag", "Ag", "Ag", "Ag", "Ag", "Ag", "Ag"], "cell": [[8.707596, -2.902532, 0.0], [2.902532, 8.707596, 0.0], [2.322026, 1.161013, 21.199068]], "positions": [[10.916098, 3.928058, 16.972996], [4.929156, 5.300926, 16.775001], [4.851641, 7.555464, 17.423026], [1.849852, 1.067105, 16.941326], [10.880062, 0.998458, 17.11825], [12.099479, 5.335238, 19.145878], [6.34514, 5.301543, 19.192728], [9.27891, 2.482514, 19.064205], [3.508482, 2.424841, 19.083291], [3.444176, 5.333088, 19.190593], [-0.332981, -0.176783, 0.004562], [8.379922, -0.187323, -0.01483], [8.349954, 2.726816, -0.00653], [4.883353, 3.880043, 21.200797], [2.55732, 5.628927, 0.013865], [1.092796, 1.299097, 2.094419], [9.803001, 1.230952, 2.081892], [9.776324, 4.18854, 2.012407], [4.015775, 4.172571, 2.074153], [6.94459, 1.246094, 2.036077], [2.628921, 2.766752, 4.186299], [2.480527, 5.663042, 4.024093], [11.301422, 5.543725, 4.044713], [8.265286, -0.24603, 4.271524], [8.352263, 2.738821, 4.06623], [4.704867, 7.460548, 14.922845], [9.766453, -0.121344, 14.814451], [9.309186, 3.946837, 14.703731], [11.626288, 2.224231, 14.73629], [5.218046, 3.302954, 14.892856], [9.610912, 1.898451, 12.688894], [3.21591, 3.091135, 12.722413], [11.381425, 4.216182, 12.675965], [4.957485, 5.399101, 12.734133], [13.111476, 6.549616, 12.70567], [11.646809, 2.202468, 10.630606], [5.252196, 3.370631, 10.63371], [4.69387, 7.435278, 10.640936], [9.913122, -0.120898, 10.638615], [9.330663, 3.946175, 10.646961], [4.983506, 5.431087, 8.608925], [1.529443, 0.737268, 8.550526], [9.603338, 1.945508, 8.551218], [3.230589, 3.041093, 8.592815], [11.356022, 4.241036, 8.564825], [9.902997, -0.097971, 6.564048], [9.43263, 3.979602, 6.36386], [2.977413, 5.030758, 6.590087], [5.27919, 3.455207, 6.596315], [4.597173, 7.396267, 6.439215], [5.060637, 1.107158, 16.993684], [10.532734, 6.844766, 17.184967], [7.940353, 0.907857, 17.161216], [7.54298, 3.814707, 16.929197], [7.650446, 6.800829, 17.136082], [6.375811, 2.44857, 19.133654], [9.302313, -0.472572, 19.159221], [6.315486, 8.282264, 19.108701], [9.191132, 5.289541, 19.071474], [6.283714, -0.429004, 19.152626], [5.483129, 2.714279, 0.009809], [5.457115, 5.623869, -0.022856], [2.545508, -0.177621, -0.017834], [10.673232, 6.781122, 21.150049], [5.481711, -0.183394, -0.01809], [6.892278, 4.204383, 2.083246], [6.909481, 7.033812, 2.052753], [3.980199, 1.269634, 2.010661], [6.912647, -1.631669, 2.056968], [4.040596, 7.057313, 2.037584], [8.430501, 5.670079, 4.178918], [5.381538, -0.152148, 4.023181], [5.499161, 2.631981, 4.044329], [5.37089, 5.559507, 4.267358], [2.552554, -0.17484, 4.062019], [7.522436, 1.729817, 14.650036], [6.984817, 5.628644, 14.730619], [3.507236, 1.046054, 14.696433], [8.841372, 8.023078, 14.877888], [11.105257, 6.171087, 14.660461], [6.713627, 7.695072, 12.751316], [9.025326, 6.000956, 12.697559], [5.523392, 1.326804, 12.696455], [7.858765, -0.407688, 12.690426], [7.261575, 3.678178, 12.653923], [5.827794, -0.69538, 10.633497], [11.077755, 6.268912, 10.635751], [7.57497, 1.632285, 10.636691], [6.998086, 5.700186, 10.635742], [3.520477, 1.03549, 10.653109], [7.887013, -0.375994, 8.6172], [7.331355, 3.645281, 8.553617], [6.701866, 7.752545, 8.540481], [9.036511, 5.947996, 8.599344], [5.547137, 1.340008, 8.563135], [7.004942, 5.709588, 6.561185], [3.628488, 1.074557, 6.358122], [5.888122, -0.77097, 6.591183], [11.08431, 6.355107, 6.600824], [7.506799, 1.596508, 6.447063]]}, "relaxed_by_dft_angstrom": {"symbols": ["Ag", "Ag", "O", "Ag", "Ag", "Ag", "Ag", "Ag", "Ag", "Ag", "Ag", "Ag", "Ag", "Ag", "Ag", "Ag", "Ag", "Ag", "Ag", "Ag", "Ag", "Ag", "Ag", "Ag", "Ag", "Ag", "Ag", "Ag", "Ag", "Ag", "Ag", "Ag", "Ag", "Ag", "Ag", "Ag", "Ag", "Ag", "Ag", "Ag", "Ag", "Ag", "Ag", "Ag", "Ag", "Ag", "Ag", "Ag", "Ag", "Ag", "Ag", "Ag", "Ag", "Ag", "Ag", "Ag", "Ag", "Ag", "Ag", "Ag", "Ag", "Ag", "Ag", "Ag", "Ag", "Ag", "Ag", "Ag", "Ag", "Ag", "Ag", "Ag", "Ag", "Ag", "Ag", "Ag", "Ag", "Ag", "Ag", "Ag", "Ag", "Ag", "Ag", "Ag", "Ag", "Ag", "Ag", "Ag", "Ag", "Ag", "Ag", "Ag", "Ag", "Ag", "Ag", "Ag", "Ag", "Ag", "Ag", "Ag"], "cell": [[8.707596, -2.902532, 0.0], [2.902532, 8.707596, 0.0], [2.322026, 1.161013, 21.199068]], "positions": [[10.915403, 3.92845, 16.978445], [4.92891, 5.309354, 16.788268], [4.824885, 7.590784, 17.368092], [1.856969, 1.100467, 16.939803], [10.88812, 1.007132, 17.118787], [12.104846, 5.327215, 19.142658], [6.345709, 5.293291, 19.202067], [9.282165, 2.482722, 19.065477], [3.506736, 2.420111, 19.080202], [3.446349, 5.322482, 19.201865], [-0.327504, -0.184713, 0.002438], [8.374911, -0.190859, -0.007257], [8.353358, 2.729974, -0.00565], [4.879431, 3.874075, 21.207716], [2.557194, 5.627273, 0.016717], [1.095438, 1.295768, 2.101525], [9.800851, 1.23356, 2.084053], [9.777051, 4.193264, 2.014999], [4.012629, 4.166567, 2.077151], [6.941833, 1.247722, 2.039564], [2.620507, 2.762868, 4.188384], [2.480641, 5.662674, 4.027741], [11.304437, 5.549454, 4.046024], [8.27125, -0.243793, 4.274685], [8.349649, 2.738053, 4.063428], [4.713689, 7.466261, 14.930108], [9.772015, -0.111408, 14.809581], [9.311958, 3.950295, 14.71459], [11.631301, 2.232437, 14.735374], [5.212411, 3.306177, 14.909819], [9.608699, 1.903682, 12.687244], [3.217438, 3.092333, 12.722661], [11.383872, 4.215976, 12.674927], [4.960139, 5.400339, 12.732029], [13.115905, 6.548016, 12.700358], [11.644613, 2.198323, 10.630541], [5.251547, 3.371281, 10.632453], [4.695203, 7.435369, 10.637832], [9.9139, -0.121001, 10.638764], [9.33253, 3.945349, 10.643839], [4.982688, 5.430137, 8.610316], [1.526858, 0.739632, 8.55269], [9.601924, 1.941397, 8.552326], [3.233599, 3.041672, 8.592948], [11.355701, 4.238428, 8.568879], [9.90374, -0.100182, 6.565473], [9.429568, 3.972296, 6.361933], [2.976484, 5.031631, 6.587896], [5.28359, 3.452055, 6.594834], [4.601177, 7.400245, 6.437517], [5.060079, 1.119837, 16.992111], [10.529681, 6.843323, 17.178028], [7.943959, 0.908485, 17.161137], [7.525485, 3.805531, 16.92579], [7.643535, 6.792846, 17.134342], [6.373238, 2.448387, 19.14205], [9.29818, -0.477812, 19.164146], [6.301245, 8.268563, 19.093723], [9.193879, 5.289747, 19.06411], [6.274197, -0.430621, 19.150097], [5.490212, 2.711796, 0.016807], [5.454076, 5.618875, -0.023809], [2.54071, -0.183472, -0.014761], [10.671935, 6.781562, 21.149225], [5.478738, -0.184648, -0.016651], [6.891534, 4.205523, 2.089644], [6.913823, 7.031876, 2.049844], [3.981049, 1.264991, 2.010296], [6.916788, -1.631851, 2.056807], [4.043869, 7.049405, 2.044096], [8.428931, 5.670358, 4.182203], [5.389293, -0.156153, 4.02182], [5.493124, 2.631571, 4.0476], [5.376387, 5.555196, 4.272808], [2.560648, -0.184029, 4.059793], [7.523244, 1.730304, 14.64939], [6.986038, 5.628027, 14.72764], [3.510609, 1.048109, 14.695348], [8.834957, 8.02234, 14.879926], [11.106159, 6.177145, 14.654153], [6.712998, 7.695643, 12.751593], [9.026403, 5.9964, 12.693651], [5.524581, 1.331782, 12.693665], [7.859298, -0.406365, 12.686249], [7.263181, 3.676907, 12.651076], [5.825742, -0.696912, 10.633872], [11.078366, 6.269372, 10.634267], [7.572912, 1.631038, 10.636761], [6.99997, 5.700655, 10.634652], [3.523841, 1.036833, 10.648365], [7.884203, -0.377051, 8.619339], [7.329816, 3.644948, 8.559514], [6.701511, 7.752358, 8.538506], [9.03873, 5.94949, 8.59902], [5.548932, 1.339205, 8.560642], [7.01117, 5.707254, 6.563126], [3.626997, 1.074319, 6.353736], [5.886771, -0.764402, 6.5886], [11.081172, 6.350594, 6.598037], [7.51354, 1.600331, 6.443352]]}}], "run_times": ["r²SCAN equation of state in the DFT code (1 atoms): 14 s on 16 vCPUs (Intel Xeon).", "vibrations with the learned potential PET-OMat (108 atoms): 63 s on 16 vCPUs (Intel Xeon).", "search for sites, and vibrations, with the learned potential PET-OMat, 4 runs (88 to 108 atoms): 265 to 425 s each on 16 vCPUs (AMD EPYC).", "r²SCAN relaxation, 17 runs (88 to 109 atoms): 119 to 1,278 s each on 16 vCPUs (AMD EPYC, Intel Xeon).", "r²SCAN relaxation (108 atoms): 421 s on 60 vCPUs (Intel Xeon).", "search for the boundary's structure with the learned potential PET-OMat, 3 runs (88 to 100 atoms): 48 to 56 s each on 16 vCPUs (Intel Xeon)."]}